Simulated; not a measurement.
{"material": "H in Al at 800 K", "family": "solutes at the grain boundaries of a chip's metals", "design": {"metal": "Al", "solute": "H", "kelvin": 800}, "subject": "A solute's segregation to high-angle grain boundaries of a metal", "method": "The DFT code: r²SCAN with PAW at 420 eV and Gaussian smearing of 0.2 eV, extrapolated to none, with spin where the host is Ni, and a starting spin on solutes that may keep one. One solute lies in a cube of 108 atoms, or at one of three high-angle boundaries in a periodic bicrystal of 88 to 100. The learned potential PET-OMat (or PET-MAD, for O and F in Ni) picks up to four sites at each, and DFT relaxes them. The boundaries' widths, the harmonic vibrations and the thermal expansion come from such a potential. White and Coghlan's isotherm combines the sites. Each energy is corrected, from DFT's stress, for the strain that the cell would release if the grain could swell or the boundary widen. The boundary's stiffness is the potential's.", "check_against_measurements": {"summary": "Fourteen pairs, eleven in Cu or Ni and one each in Al, Pt and Nb, were compared with tracer diffusion, Auger spectra, microanalysis and boundary energies (among them Divinski and co-workers' on Ag, Bi, Ge and Ni in Cu), whose methods can differ by 0.3 eV, and by 0.9 for Fe in Cu. The change between two solutes, which was tested only in Cu and Ni, was 0.28 eV off, against 0.46 for predicting no change (in Cu alone, 0.27 against 0.34), with 17 of 18 large changes in the right direction, and our values were on average 0.2 eV too strong, and up to 0.5, or 0.7 for Co in Nb, a metal that isn't offered because one of our boundaries in it is unsound. The measured values were about 0.6 of ours, so the error grows with the strength, and none stronger than −1.1 eV was checked outside Fe. In Fe, which isn't offered, ten pairs did worse than predicting no change (0.55 against 0.35). Six more pairs, whose measurements are probably only bounds, came out 0.2 to 0.7 eV stronger than those, and nothing checks a solute in Ag, the deepest site or the added volume. The clean boundaries' energies, which the reports print, failed a check against hot metals (0.92 J/m² in Cu, against 0.63).", "properties": {"free energy of segregation to the boundaries": {"bar": "missed, with an error in a change of 0.28 eV on the fourteen pairs that we picked after seeing the measurements and before calculating, which is just at the bar and beats the 0.46 of predicting no change, and of 0.47 eV, with 12 of 18 large changes in the right direction, under the rules as first written, where predicting no change gives 0.39", "least_change_taken_as_resolved": "0.55 eV"}}, "failed": {"a clean boundary's energy": "an error in a change of 0.60 in the logarithm, against a bar of 0.30 and 0.50 for predicting no change"}}, "limits": "Three ordered boundaries stand for a polycrystal's. The sites fill independently, so solutes neither attract nor repel one another, beyond their own images 7 to 10 Å away. Whether the solute would dissolve or precipitate isn't tested. A site is set aside if the boundary rebuilds around it and stays so without the solute. In the small cell one grain can slide about 1 Å towards a solute. Such sites are kept, and their number is rough. A solute with no preference comes out near −0.05 eV, since the sites that are counted can make several monolayers. A solute with spin starts from one state in each cell, and no lower one is sought. In test cells of non-magnetic metals, of which only Cu's had a grain boundary, other starts lowered none by more than 0.13 eV, except Co in Au (0.7 eV).", "values": [{"property": "volume that one dissolved atom adds", "value": 4.234, "unit": "Å³"}, {"property": "free energy of segregation to the boundaries", "value": -0.174, "unit": "eV"}, {"property": "segregation energy at the deepest site that was calculated", "value": -0.359, "unit": "eV"}], "free_energy_of_segregation_eV_by_kelvin": {"400": -0.269, "500": -0.242, "600": -0.218, "700": -0.195, "800": -0.174, "900": -0.154}, "report": "Al is fcc here, with a = 3.993 Å and a bulk modulus of 92 GPa.\nIn the grain, H (interstitial, 4 neighbours at 1.84 Å and the next at 3.31) changes the volume by +4.23 Å³, or +27% of one Al atom's. The learned potential PET-OMat relaxed that cell, and r²SCAN relaxed it further.\nAnother site there (interstitial, 6 neighbours at 2.02–2.04 Å and the next at 3.44) is 0.10 eV higher.\nAnother site there (in place of one Al, 3 neighbours at 1.84 Å and the next at 3.19) is 0.31 eV higher.\nThe energy to move one H from the grain to each site, without vibrations, so that a negative one attracts it. The learned potential PET-OMat picked and first relaxed these sites, and r²SCAN in the DFT code relaxed them further wherever its forces asked for that. A site's number names a place in that clean boundary, and is the same for every solute in this metal. Its count can take in other sites that are nearly alike.\n  Σ5(210) tilt, clean 0.66 J/m² at 0 K:\n    -0.36 eV, counted as 5.6 sites/nm² (interstitial, 3 neighbours at 1.77–1.93 Å and the next at 2.73)\n    -0.34 eV, counted as 5.6 sites/nm² (interstitial, 3 neighbours at 1.83 Å and the next at 3.06)\n    -0.34 eV, counted as 5.6 sites/nm² (interstitial, 3 neighbours at 1.86–1.99 Å and the next at 2.62), with an unstable mode in the potential\n    -0.14 eV, counted as 5.6 sites/nm² (in place of one Al, 1.4 Å from site 1, with like sites only 2.54 Å apart, 2 neighbours at 1.73–1.80 Å and the next at 2.72)\n  Σ9(221) tilt, clean 0.61 J/m² at 0 K:\n    -0.34 eV, counted as 8.4 sites/nm² (interstitial, with like sites only 2.81 Å apart, 3 neighbours at 1.82–1.85 Å and the next at 2.67)\n    -0.31 eV, counted as 8.4 sites/nm² (interstitial, with like sites only 2.81 Å apart, 3 neighbours at 1.80–1.88 Å and the next at 2.64)\n    -0.17 eV, counted as 8.4 sites/nm² (interstitial, with like sites only 2.81 Å apart, 3 neighbours at 1.89–1.91 Å and the next at 2.53)\n    +0.13 eV, counted as 8.4 sites/nm² (in place of one Al, with the grains slid, 2 neighbours at 1.75 Å and the next at 2.97)\n  Σ5(100) twist, clean 0.49 J/m² at 0 K:\n    -0.35 eV, counted as 5.0 sites/nm² (interstitial, 4 neighbours at 1.92 Å and the next at 3.29)\n    -0.14 eV, counted as 10.0 sites/nm² (interstitial, with like sites only 2.71 Å apart, 4 neighbours at 1.86–1.91 Å and the next at 3.20)\n    -0.06 eV, counted as 10.0 sites/nm² (interstitial, with like sites only 2.04 Å apart, 4 neighbours at 1.84–1.87 Å and the next at 3.22)\n    -0.01 eV, counted as 7.5 sites/nm² (in place of one Al, 1.3 Å from site 1, with like sites only 2.62 Å apart, 2 neighbours at 1.79–1.80 Å and the next at 2.29), with an unstable mode in the potential\nTo the three boundaries together, at 800 K and a quarter of a monolayer, the free energy of segregation is -0.17 eV. It would be -0.28 without the vibrations and thermal expansion, which are the learned potential's, on the structures that it relaxed.", "cells": [{"cell": "clean grain", "dft_version": "0.2.0", "k_mesh": [8, 8, 8], "energy_eV": -58364.29508489518, "stress_GPa": [[-0.036, 0.0, -0.0], [0.0, -0.036, 0.0], [-0.0, 0.0, -0.036]], "total_site_moment_bohr_magnetons": 0.0, "start_made_by": "the ideal lattice", "start_angstrom": {"symbols": ["Al", "Al", "Al", "Al", "Al", "Al", "Al", "Al", "Al", "Al", "Al", "Al", "Al", "Al", "Al", "Al", "Al", "Al", "Al", "Al", "Al", "Al", "Al", "Al", "Al", "Al", "Al", "Al", "Al", "Al", "Al", "Al", "Al", "Al", "Al", "Al", "Al", "Al", "Al", "Al", "Al", "Al", "Al", "Al", "Al", "Al", "Al", "Al", "Al", "Al", "Al", "Al", "Al", "Al", "Al", "Al", "Al", "Al", "Al", "Al", "Al", "Al", "Al", "Al", "Al", "Al", "Al", "Al", "Al", "Al", "Al", "Al", "Al", "Al", "Al", "Al", "Al", "Al", "Al", "Al", "Al", "Al", "Al", "Al", "Al", "Al", "Al", "Al", "Al", "Al", "Al", "Al", "Al", "Al", "Al", "Al", "Al", "Al", "Al", "Al", "Al", "Al", "Al", "Al", "Al", "Al", "Al", "Al"], "cell": [[11.9796, 0.0, 0.0], [0.0, 11.9796, 0.0], [0.0, 0.0, 11.9796]], "positions": [[0.0, 0.0, 0.0], [0.0, 1.9966, 1.9966], [1.9966, 0.0, 1.9966], [1.9966, 1.9966, 0.0], [0.0, 0.0, 3.9932], [0.0, 1.9966, 5.9898], [1.9966, 0.0, 5.9898], [1.9966, 1.9966, 3.9932], [0.0, 0.0, 7.9864], [0.0, 1.9966, 9.983], [1.9966, 0.0, 9.983], [1.9966, 1.9966, 7.9864], [0.0, 3.9932, 0.0], [0.0, 5.9898, 1.9966], [1.9966, 3.9932, 1.9966], [1.9966, 5.9898, 0.0], [0.0, 3.9932, 3.9932], [0.0, 5.9898, 5.9898], [1.9966, 3.9932, 5.9898], [1.9966, 5.9898, 3.9932], [0.0, 3.9932, 7.9864], [0.0, 5.9898, 9.983], [1.9966, 3.9932, 9.983], [1.9966, 5.9898, 7.9864], [0.0, 7.9864, 0.0], [0.0, 9.983, 1.9966], [1.9966, 7.9864, 1.9966], [1.9966, 9.983, 0.0], [0.0, 7.9864, 3.9932], [0.0, 9.983, 5.9898], [1.9966, 7.9864, 5.9898], [1.9966, 9.983, 3.9932], [0.0, 7.9864, 7.9864], [0.0, 9.983, 9.983], [1.9966, 7.9864, 9.983], [1.9966, 9.983, 7.9864], [3.9932, 0.0, 0.0], [3.9932, 1.9966, 1.9966], [5.9898, 0.0, 1.9966], [5.9898, 1.9966, 0.0], [3.9932, 0.0, 3.9932], [3.9932, 1.9966, 5.9898], [5.9898, 0.0, 5.9898], [5.9898, 1.9966, 3.9932], [3.9932, 0.0, 7.9864], [3.9932, 1.9966, 9.983], [5.9898, 0.0, 9.983], [5.9898, 1.9966, 7.9864], [3.9932, 3.9932, 0.0], [3.9932, 5.9898, 1.9966], [5.9898, 3.9932, 1.9966], [5.9898, 5.9898, 0.0], [3.9932, 3.9932, 3.9932], [3.9932, 5.9898, 5.9898], [5.9898, 3.9932, 5.9898], [5.9898, 5.9898, 3.9932], [3.9932, 3.9932, 7.9864], [3.9932, 5.9898, 9.983], [5.9898, 3.9932, 9.983], [5.9898, 5.9898, 7.9864], [3.9932, 7.9864, 0.0], [3.9932, 9.983, 1.9966], [5.9898, 7.9864, 1.9966], [5.9898, 9.983, 0.0], [3.9932, 7.9864, 3.9932], [3.9932, 9.983, 5.9898], [5.9898, 7.9864, 5.9898], [5.9898, 9.983, 3.9932], [3.9932, 7.9864, 7.9864], [3.9932, 9.983, 9.983], [5.9898, 7.9864, 9.983], [5.9898, 9.983, 7.9864], [7.9864, 0.0, 0.0], [7.9864, 1.9966, 1.9966], [9.983, 0.0, 1.9966], [9.983, 1.9966, 0.0], [7.9864, 0.0, 3.9932], [7.9864, 1.9966, 5.9898], [9.983, 0.0, 5.9898], [9.983, 1.9966, 3.9932], [7.9864, 0.0, 7.9864], [7.9864, 1.9966, 9.983], [9.983, 0.0, 9.983], [9.983, 1.9966, 7.9864], [7.9864, 3.9932, 0.0], [7.9864, 5.9898, 1.9966], [9.983, 3.9932, 1.9966], [9.983, 5.9898, 0.0], [7.9864, 3.9932, 3.9932], [7.9864, 5.9898, 5.9898], [9.983, 3.9932, 5.9898], [9.983, 5.9898, 3.9932], [7.9864, 3.9932, 7.9864], [7.9864, 5.9898, 9.983], [9.983, 3.9932, 9.983], [9.983, 5.9898, 7.9864], [7.9864, 7.9864, 0.0], [7.9864, 9.983, 1.9966], [9.983, 7.9864, 1.9966], [9.983, 9.983, 0.0], [7.9864, 7.9864, 3.9932], [7.9864, 9.983, 5.9898], [9.983, 7.9864, 5.9898], [9.983, 9.983, 3.9932], [7.9864, 7.9864, 7.9864], [7.9864, 9.983, 9.983], [9.983, 7.9864, 9.983], [9.983, 9.983, 7.9864]]}, "relaxed_by_dft_angstrom": {"symbols": ["Al", "Al", "Al", "Al", "Al", "Al", "Al", "Al", "Al", "Al", "Al", "Al", "Al", "Al", "Al", "Al", "Al", "Al", "Al", "Al", "Al", "Al", "Al", "Al", "Al", "Al", "Al", "Al", "Al", "Al", "Al", "Al", "Al", "Al", "Al", "Al", "Al", "Al", "Al", "Al", "Al", "Al", "Al", "Al", "Al", "Al", "Al", "Al", "Al", "Al", "Al", "Al", "Al", "Al", "Al", "Al", "Al", "Al", "Al", "Al", "Al", "Al", "Al", "Al", "Al", "Al", "Al", "Al", "Al", "Al", "Al", "Al", "Al", "Al", "Al", "Al", "Al", "Al", "Al", "Al", "Al", "Al", "Al", "Al", "Al", "Al", "Al", "Al", "Al", "Al", "Al", "Al", "Al", "Al", "Al", "Al", "Al", "Al", "Al", "Al", "Al", "Al", "Al", "Al", "Al", "Al", "Al", "Al"], "cell": [[11.9796, 0.0, 0.0], [0.0, 11.9796, 0.0], [0.0, 0.0, 11.9796]], "positions": [[0.0, 0.0, -0.0], [0.0, 1.9966, 1.9966], [1.9966, 0.0, 1.9966], [1.9966, 1.9966, -0.0], [0.0, 0.0, 3.9932], [0.0, 1.9966, 5.9898], [1.9966, 0.0, 5.9898], [1.9966, 1.9966, 3.9932], [0.0, 0.0, 7.9864], [0.0, 1.9966, 9.983], [1.9966, 0.0, 9.983], [1.9966, 1.9966, 7.9864], [0.0, 3.9932, -0.0], [0.0, 5.9898, 1.9966], [1.9966, 3.9932, 1.9966], [1.9966, 5.9898, -0.0], [0.0, 3.9932, 3.9932], [0.0, 5.9898, 5.9898], [1.9966, 3.9932, 5.9898], [1.9966, 5.9898, 3.9932], [0.0, 3.9932, 7.9864], [0.0, 5.9898, 9.983], [1.9966, 3.9932, 9.983], [1.9966, 5.9898, 7.9864], [0.0, 7.9864, -0.0], [0.0, 9.983, 1.9966], [1.9966, 7.9864, 1.9966], [1.9966, 9.983, -0.0], [0.0, 7.9864, 3.9932], [0.0, 9.983, 5.9898], [1.9966, 7.9864, 5.9898], [1.9966, 9.983, 3.9932], [0.0, 7.9864, 7.9864], [0.0, 9.983, 9.983], [1.9966, 7.9864, 9.983], [1.9966, 9.983, 7.9864], [3.9932, 0.0, -0.0], [3.9932, 1.9966, 1.9966], [5.9898, 0.0, 1.9966], [5.9898, 1.9966, -0.0], [3.9932, 0.0, 3.9932], [3.9932, 1.9966, 5.9898], [5.9898, 0.0, 5.9898], [5.9898, 1.9966, 3.9932], [3.9932, 0.0, 7.9864], [3.9932, 1.9966, 9.983], [5.9898, 0.0, 9.983], [5.9898, 1.9966, 7.9864], [3.9932, 3.9932, -0.0], [3.9932, 5.9898, 1.9966], [5.9898, 3.9932, 1.9966], [5.9898, 5.9898, -0.0], [3.9932, 3.9932, 3.9932], [3.9932, 5.9898, 5.9898], [5.9898, 3.9932, 5.9898], [5.9898, 5.9898, 3.9932], [3.9932, 3.9932, 7.9864], [3.9932, 5.9898, 9.983], [5.9898, 3.9932, 9.983], [5.9898, 5.9898, 7.9864], [3.9932, 7.9864, -0.0], [3.9932, 9.983, 1.9966], [5.9898, 7.9864, 1.9966], [5.9898, 9.983, -0.0], [3.9932, 7.9864, 3.9932], [3.9932, 9.983, 5.9898], [5.9898, 7.9864, 5.9898], [5.9898, 9.983, 3.9932], [3.9932, 7.9864, 7.9864], [3.9932, 9.983, 9.983], [5.9898, 7.9864, 9.983], [5.9898, 9.983, 7.9864], [7.9864, 0.0, -0.0], [7.9864, 1.9966, 1.9966], [9.983, 0.0, 1.9966], [9.983, 1.9966, -0.0], [7.9864, 0.0, 3.9932], [7.9864, 1.9966, 5.9898], [9.983, 0.0, 5.9898], [9.983, 1.9966, 3.9932], [7.9864, 0.0, 7.9864], [7.9864, 1.9966, 9.983], [9.983, 0.0, 9.983], [9.983, 1.9966, 7.9864], [7.9864, 3.9932, -0.0], [7.9864, 5.9898, 1.9966], [9.983, 3.9932, 1.9966], [9.983, 5.9898, -0.0], [7.9864, 3.9932, 3.9932], [7.9864, 5.9898, 5.9898], [9.983, 3.9932, 5.9898], [9.983, 5.9898, 3.9932], [7.9864, 3.9932, 7.9864], [7.9864, 5.9898, 9.983], [9.983, 3.9932, 9.983], [9.983, 5.9898, 7.9864], [7.9864, 7.9864, -0.0], [7.9864, 9.983, 1.9966], [9.983, 7.9864, 1.9966], [9.983, 9.983, -0.0], [7.9864, 7.9864, 3.9932], [7.9864, 9.983, 5.9898], [9.983, 7.9864, 5.9898], [9.983, 9.983, 3.9932], [7.9864, 7.9864, 7.9864], [7.9864, 9.983, 9.983], [9.983, 7.9864, 9.983], [9.983, 9.983, 7.9864]]}}, {"cell": "grain with one H", "site": "interstitial, 4 neighbours at 1.84 Å and the next at 3.31", "energy_from_the_grain_eV": 0.0, "k_mesh": [8, 8, 8], "energy_eV": -58379.42074123451, "stress_GPa": [[-0.2621, 0.0, -0.0], [0.0, -0.2621, -0.0], [-0.0, -0.0, -0.2621]], "total_site_moment_bohr_magnetons": 0.0, "start_made_by": "relaxation in the learned potential PET-OMat", "start_angstrom": {"symbols": ["Al", "Al", "Al", "Al", "Al", "Al", "Al", "Al", "Al", "Al", "Al", "Al", "Al", "Al", "Al", "Al", "Al", "Al", "Al", "Al", "Al", "Al", "Al", "Al", "Al", "Al", "Al", "Al", "Al", "Al", "Al", "Al", "Al", "Al", "Al", "Al", "Al", "Al", "Al", "Al", "Al", "Al", "Al", "Al", "Al", "Al", "Al", "Al", "Al", "Al", "Al", "Al", "Al", "Al", "Al", "Al", "Al", "Al", "Al", "Al", "Al", "Al", "Al", "Al", "Al", "Al", "Al", "Al", "Al", "Al", "Al", "Al", "Al", "Al", "Al", "Al", "Al", "Al", "Al", "Al", "Al", "Al", "Al", "Al", "Al", "Al", "Al", "Al", "Al", "Al", "Al", "Al", "Al", "Al", "Al", "Al", "Al", "Al", "Al", "Al", "Al", "Al", "Al", "Al", "Al", "Al", "Al", "Al", "H"], "cell": [[11.9796, 0.0, 0.0], [0.0, 11.9796, 0.0], [0.0, 0.0, 11.9796]], "positions": [[-0.075313, -0.073841, -0.071209], [-0.075313, 2.076103, 2.078735], [2.074631, -0.073841, 2.078735], [2.074631, 2.076103, -0.071209], [0.007572, 0.009044, 3.985551], [0.001608, 1.999182, 5.995895], [1.99771, 0.00308, 5.995895], [1.991746, 1.993218, 3.985551], [0.001608, 0.00308, 7.991231], [0.007572, 1.993218, 10.001575], [1.991746, 0.009044, 10.001575], [1.99771, 1.999182, 7.991231], [0.007572, 3.982919, 0.011676], [0.001608, 5.993263, 2.001814], [1.991746, 3.982919, 1.99585], [1.99771, 5.993263, 0.005712], [-0.00956, 4.025013, 4.027646], [0.001029, 5.998028, 6.00066], [1.997725, 3.993387, 5.991443], [1.997725, 5.988811, 3.996019], [0.001593, 3.993387, 7.995683], [0.001593, 5.988811, 9.991107], [2.008877, 4.025013, 9.959481], [1.998289, 5.998028, 7.986466], [0.001608, 7.988599, 0.005712], [0.007572, 9.998943, 1.99585], [1.99771, 7.988599, 2.001814], [1.991746, 9.998943, 0.011676], [0.001593, 7.993051, 3.996019], [0.001593, 9.988475, 5.991443], [1.998289, 7.983834, 6.00066], [2.008877, 9.956848, 4.027646], [0.001029, 7.983834, 7.986466], [-0.00956, 9.956848, 9.959481], [1.997725, 7.993051, 9.991107], [1.997725, 9.988475, 7.995683], [3.981447, 0.009044, 0.011676], [3.981447, 1.993218, 1.99585], [5.991791, 0.00308, 2.001814], [5.991791, 1.999182, 0.005712], [4.023541, -0.008088, 4.027646], [3.991915, 1.999197, 5.991443], [5.996556, 0.002501, 6.00066], [5.987339, 1.999197, 3.996019], [3.991915, 0.003065, 7.995683], [4.023541, 2.01035, 9.959481], [5.987339, 0.003065, 9.991107], [5.996556, 1.999761, 7.986466], [4.023541, 4.025013, -0.005456], [3.991915, 5.988811, 2.001829], [5.987339, 3.993387, 2.001829], [5.996556, 5.998028, 0.005133], [3.988562, 3.990035, 3.992667], [3.994168, 5.990828, 5.99346], [5.989356, 3.99564, 5.99346], [5.989356, 5.990828, 3.998272], [3.999499, 4.000971, 7.98106], [3.999499, 6.003434, 9.983523], [6.001962, 4.000971, 9.983523], [5.992486, 5.993958, 7.990536], [3.991915, 7.993051, 0.005697], [4.023541, 9.956848, 2.012982], [5.996556, 7.983834, 2.002393], [5.987339, 9.988475, 0.005697], [3.999499, 7.978428, 4.003604], [3.999499, 9.980891, 6.006066], [5.992486, 7.987904, 5.99659], [6.001962, 9.980891, 4.003604], [3.994168, 7.991034, 7.993666], [3.988562, 9.991827, 9.994459], [5.989356, 7.991034, 9.988854], [5.989356, 9.986222, 7.993666], [7.987127, 0.00308, 0.005712], [7.987127, 1.999182, 2.001814], [9.997471, 0.009044, 1.99585], [9.997471, 1.993218, 0.011676], [7.991579, 0.003065, 3.996019], [7.982362, 1.999761, 6.00066], [9.987003, 0.003065, 5.991443], [9.955376, 2.01035, 4.027646], [7.982362, 0.002501, 7.986466], [7.991579, 1.999197, 9.991107], [9.955376, -0.008088, 9.959481], [9.987003, 1.999197, 7.995683], [7.991579, 3.993387, 0.005697], [7.982362, 5.998028, 2.002393], [9.955376, 4.025013, 2.012982], [9.987003, 5.988811, 0.005697], [7.976956, 4.000971, 4.003604], [7.986432, 5.993958, 5.99659], [9.979418, 4.000971, 6.006066], [9.979418, 6.003434, 4.003604], [7.989562, 3.99564, 7.993666], [7.989562, 5.990828, 9.988854], [9.990355, 3.990035, 9.994459], [9.98475, 5.990828, 7.993666], [7.982362, 7.983834, 0.005133], [7.991579, 9.988475, 2.001829], [9.987003, 7.993051, 2.001829], [9.955376, 9.956848, -0.005456], [7.989562, 7.991034, 3.998272], [7.989562, 9.986222, 5.99346], [9.98475, 7.991034, 5.99346], [9.990355, 9.991827, 3.992667], [7.986432, 7.987904, 7.990536], [7.976956, 9.980891, 9.983523], [9.979418, 7.978428, 9.983523], [9.979418, 9.980891, 7.98106], [0.999659, 1.001131, 1.003763]]}, "relaxed_by_dft_angstrom": {"symbols": ["Al", "Al", "Al", "Al", "Al", "Al", "Al", "Al", "Al", "Al", "Al", "Al", "Al", "Al", "Al", "Al", "Al", "Al", "Al", "Al", "Al", "Al", "Al", "Al", "Al", "Al", "Al", "Al", "Al", "Al", "Al", "Al", "Al", "Al", "Al", "Al", "Al", "Al", "Al", "Al", "Al", "Al", "Al", "Al", "Al", "Al", "Al", "Al", "Al", "Al", "Al", "Al", "Al", "Al", "Al", "Al", "Al", "Al", "Al", "Al", "Al", "Al", "Al", "Al", "Al", "Al", "Al", "Al", "Al", "Al", "Al", "Al", "Al", "Al", "Al", "Al", "Al", "Al", "Al", "Al", "Al", "Al", "Al", "Al", "Al", "Al", "Al", "Al", "Al", "Al", "Al", "Al", "Al", "Al", "Al", "Al", "Al", "Al", "Al", "Al", "Al", "Al", "Al", "Al", "Al", "Al", "Al", "Al", "H"], "cell": [[11.9796, 0.0, 0.0], [0.0, 11.9796, 0.0], [0.0, 0.0, 11.9796]], "positions": [[-0.064364, -0.062892, -0.06026], [-0.064364, 2.065154, 2.067786], [2.063682, -0.062892, 2.067786], [2.063682, 2.065154, -0.06026], [0.004489, 0.005961, 3.994609], [0.001083, 1.999707, 5.995512], [1.998235, 0.002555, 5.995512], [1.994829, 1.996301, 3.994609], [0.001083, 0.002555, 7.991614], [0.004489, 1.996301, 9.992517], [1.994829, 0.005961, 9.992517], [1.998235, 1.999707, 7.991614], [0.004489, 3.991977, 0.008593], [0.001083, 5.99288, 2.002339], [1.994829, 3.991977, 1.998933], [1.998235, 5.99288, 0.005187], [-0.004188, 4.014956, 4.017588], [0.000828, 5.996101, 5.998733], [1.99883, 3.996211, 5.995852], [1.99883, 5.99322, 3.998843], [0.000487, 3.996211, 7.991274], [0.000487, 5.99322, 9.988283], [2.003506, 4.014956, 9.969538], [1.99849, 5.996101, 7.988393], [0.001083, 7.988982, 0.005187], [0.004489, 9.989885, 1.998933], [1.998235, 7.988982, 2.002339], [1.994829, 9.989885, 0.008593], [0.000487, 7.988642, 3.998843], [0.000487, 9.985651, 5.995852], [1.99849, 7.985761, 5.998733], [2.003506, 9.966906, 4.017588], [0.000828, 7.985761, 7.988393], [-0.004188, 9.966906, 9.969538], [1.99883, 7.988642, 9.988283], [1.99883, 9.985651, 7.991274], [3.990505, 0.005961, 0.008593], [3.990505, 1.996301, 1.998933], [5.991408, 0.002555, 2.002339], [5.991408, 1.999707, 0.005187], [4.013484, -0.002716, 4.017588], [3.994739, 2.000302, 5.995852], [5.994629, 0.0023, 5.998733], [5.991748, 2.000302, 3.998843], [3.994739, 0.001959, 7.991274], [4.013484, 2.004978, 9.969538], [5.991748, 0.001959, 9.988283], [5.994629, 1.999962, 7.988393], [4.013484, 4.014956, -8.4e-05], [3.994739, 5.99322, 2.002935], [5.991748, 3.996211, 2.002935], [5.994629, 5.996101, 0.004932], [3.989956, 3.991428, 3.994061], [3.993852, 5.992034, 5.994666], [5.990562, 3.995324, 5.994666], [5.990562, 5.992034, 3.997956], [3.998573, 4.000045, 7.987494], [3.998573, 5.997, 9.984449], [5.995528, 4.000045, 9.984449], [5.991784, 5.993256, 7.991238], [3.994739, 7.988642, 0.004592], [4.013484, 9.966906, 2.00761], [5.994629, 7.985761, 2.002594], [5.991748, 9.985651, 0.004592], [3.998573, 7.984861, 4.002677], [3.998573, 9.981817, 5.999633], [5.991784, 7.988605, 5.995889], [5.995528, 9.981817, 4.002677], [3.993852, 7.989828, 7.99246], [3.989956, 9.990433, 9.993066], [5.990562, 7.989828, 9.98917], [5.990562, 9.986538, 7.99246], [7.98751, 0.002555, 0.005187], [7.98751, 1.999707, 2.002339], [9.988413, 0.005961, 1.998933], [9.988413, 1.996301, 0.008593], [7.98717, 0.001959, 3.998843], [7.984289, 1.999962, 5.998733], [9.984179, 0.001959, 5.995852], [9.965434, 2.004978, 4.017588], [7.984289, 0.0023, 7.988393], [7.98717, 2.000302, 9.988283], [9.965434, -0.002716, 9.969538], [9.984179, 2.000302, 7.991274], [7.98717, 3.996211, 0.004592], [7.984289, 5.996101, 2.002594], [9.965434, 4.014956, 2.00761], [9.984179, 5.99322, 0.004592], [7.983389, 4.000045, 4.002677], [7.987133, 5.993256, 5.995889], [9.980345, 4.000045, 5.999633], [9.980345, 5.997, 4.002677], [7.988356, 3.995324, 7.99246], [7.988356, 5.992034, 9.98917], [9.988961, 3.991428, 9.993066], [9.985066, 5.992034, 7.99246], [7.984289, 7.985761, 0.004932], [7.98717, 9.985651, 2.002935], [9.984179, 7.988642, 2.002935], [9.965434, 9.966906, -8.4e-05], [7.988356, 7.989828, 3.997956], [7.988356, 9.986538, 5.994666], [9.985066, 7.989828, 5.994666], [9.988961, 9.990433, 3.994061], [7.987133, 7.988605, 7.991238], [7.983389, 9.981817, 9.984449], [9.980345, 7.984861, 9.984449], [9.980345, 9.981817, 7.987494], [0.999659, 1.001131, 1.003763]]}}, {"cell": "grain with one H", "site": "interstitial, 6 neighbours at 2.02–2.04 Å and the next at 3.44", "energy_from_the_grain_eV": 0.095, "k_mesh": [8, 8, 8], "energy_eV": -58379.3274979053, "stress_GPa": [[-0.1772, -0.0, -0.0001], [-0.0, -0.177, -0.0], [-0.0001, -0.0, -0.1772]], "total_site_moment_bohr_magnetons": 0.0, "start_made_by": "relaxation in the learned potential PET-OMat", "start_angstrom": {"symbols": ["Al", "Al", "Al", "Al", "Al", "Al", "Al", "Al", "Al", "Al", "Al", "Al", "Al", "Al", "Al", "Al", "Al", "Al", "Al", "Al", "Al", "Al", "Al", "Al", "Al", "Al", "Al", "Al", "Al", "Al", "Al", "Al", "Al", "Al", "Al", "Al", "Al", "Al", "Al", "Al", "Al", "Al", "Al", "Al", "Al", "Al", "Al", "Al", "Al", "Al", "Al", "Al", "Al", "Al", "Al", "Al", "Al", "Al", "Al", "Al", "Al", "Al", "Al", "Al", "Al", "Al", "Al", "Al", "Al", "Al", "Al", "Al", "Al", "Al", "Al", "Al", "Al", "Al", "Al", "Al", "Al", "Al", "Al", "Al", "Al", "Al", "Al", "Al", "Al", "Al", "Al", "Al", "Al", "Al", "Al", "Al", "Al", "Al", "Al", "Al", "Al", "Al", "Al", "Al", "Al", "Al", "Al", "Al", "H"], "cell": [[11.9796, 0.0, 0.0], [0.0, 11.9796, 0.0], [0.0, 0.0, 11.9796]], "positions": [[-0.036962, 0.002831, 0.003225], [0.011929, 1.988451, 1.99076], [1.995505, 0.002831, 2.049606], [1.995597, 2.040827, 0.003104], [-0.007826, 0.002831, 4.008937], [-0.00178, 2.002016, 5.995459], [1.997973, 0.002831, 5.993661], [1.997062, 2.00756, 4.008422], [-0.00578, 0.002831, 7.982262], [0.010978, 1.989284, 9.998086], [1.995717, 0.002831, 9.950145], [1.99735, 2.0057, 7.982765], [-0.006632, 4.005533, 0.004694], [-0.001751, 5.992631, 2.003854], [1.996961, 4.004635, 2.008346], [1.997916, 5.992631, 0.005423], [-0.00012, 3.993907, 3.995708], [-0.001391, 5.992631, 5.994765], [1.997219, 3.999694, 5.994993], [1.997098, 5.992631, 4.001605], [-7.1e-05, 3.994326, 7.993017], [-0.00156, 5.992631, 9.985547], [1.997187, 4.005533, 9.980475], [1.997451, 5.992631, 7.987779], [-0.006632, 7.979729, 0.004694], [0.011929, 9.99681, 1.99076], [1.996961, 7.980627, 2.008346], [1.995597, 9.944435, 0.003104], [-0.00012, 7.991355, 3.995708], [-0.00178, 9.983245, 5.995459], [1.997219, 7.985568, 5.994993], [1.997062, 9.977702, 4.008422], [-7.1e-05, 7.990935, 7.993017], [0.010978, 9.995977, 9.998086], [1.997187, 7.979729, 9.980475], [1.99735, 9.979562, 7.982765], [4.042099, 0.002831, 0.003012], [3.982603, 1.988399, 1.99011], [5.99989, 0.002831, 2.008973], [6.000915, 2.00756, 0.004569], [4.001465, 0.002831, 4.007398], [3.996731, 2.002158, 5.995253], [5.993976, 0.002831, 5.994651], [5.987699, 2.000025, 3.995206], [4.000265, 0.002831, 7.983101], [3.983253, 1.988451, 9.999036], [6.00143, 0.002831, 9.979281], [5.98849, 2.000221, 7.993182], [4.000839, 4.004635, 0.004468], [3.996493, 5.992631, 2.004001], [5.987993, 3.993875, 2.001656], [5.994098, 5.992631, 0.004606], [3.994148, 3.993875, 3.9955], [3.996051, 5.992631, 5.994713], [5.990511, 3.996335, 5.994304], [5.990652, 5.992631, 3.998159], [3.994507, 3.994103, 7.99316], [3.996346, 5.992631, 9.985356], [5.988201, 3.993907, 9.986987], [5.990729, 5.992631, 7.990889], [4.000839, 7.980627, 0.004468], [3.982603, 9.996862, 1.99011], [5.987993, 7.991386, 2.001656], [6.000915, 9.977702, 0.004569], [3.994148, 7.991386, 3.9955], [3.996731, 9.983103, 5.995253], [5.990511, 7.988927, 5.994304], [5.987699, 9.985237, 3.995206], [3.994507, 7.991158, 7.99316], [3.983253, 9.99681, 9.999036], [5.988201, 7.991355, 9.986987], [5.98849, 9.985041, 7.993182], [7.986154, 0.002831, 0.00548], [7.987746, 2.002158, 2.004238], [9.975594, 0.002831, 2.007772], [9.975258, 2.0057, 0.004858], [7.987143, 0.002831, 4.001483], [7.986987, 2.00161, 5.994495], [9.979851, 0.002831, 5.994967], [9.985675, 2.000221, 3.995997], [7.98746, 0.002831, 7.987358], [7.987952, 2.002016, 9.985327], [9.974755, 0.002831, 9.981327], [9.985498, 2.000287, 7.993005], [7.987486, 3.999694, 0.004726], [7.987206, 5.992631, 2.003558], [9.985653, 3.994103, 2.002014], [9.980272, 5.992631, 0.004958], [7.986797, 3.996335, 3.998018], [7.987194, 5.992631, 5.994701], [9.983409, 3.996141, 5.994358], [9.983382, 5.992631, 3.998237], [7.986851, 3.996141, 7.990916], [7.987258, 5.992631, 9.985716], [9.985509, 3.994326, 9.987036], [9.983533, 5.992631, 7.99104], [7.987486, 7.985568, 0.004726], [7.987746, 9.983103, 2.004238], [9.985653, 7.991158, 2.002014], [9.975258, 9.979562, 0.004858], [7.986797, 7.988927, 3.998018], [7.986987, 9.983652, 5.994495], [9.983409, 7.98912, 5.994358], [9.985675, 9.985041, 3.995997], [7.986851, 7.98912, 7.990916], [7.987952, 9.983245, 9.985327], [9.985509, 7.990935, 9.987036], [9.985498, 9.984975, 7.993005], [2.063944, 0.002831, 0.071452]]}, "relaxed_by_dft_angstrom": {"symbols": ["Al", "Al", "Al", "Al", "Al", "Al", "Al", "Al", "Al", "Al", "Al", "Al", "Al", "Al", "Al", "Al", "Al", "Al", "Al", "Al", "Al", "Al", "Al", "Al", "Al", "Al", "Al", "Al", "Al", "Al", "Al", "Al", "Al", "Al", "Al", "Al", "Al", "Al", "Al", "Al", "Al", "Al", "Al", "Al", "Al", "Al", "Al", "Al", "Al", "Al", "Al", "Al", "Al", "Al", "Al", "Al", "Al", "Al", "Al", "Al", "Al", "Al", "Al", "Al", "Al", "Al", "Al", "Al", "Al", "Al", "Al", "Al", "Al", "Al", "Al", "Al", "Al", "Al", "Al", "Al", "Al", "Al", "Al", "Al", "Al", "Al", "Al", "Al", "Al", "Al", "Al", "Al", "Al", "Al", "Al", "Al", "Al", "Al", "Al", "Al", "Al", "Al", "Al", "Al", "Al", "Al", "Al", "Al", "H"], "cell": [[11.9796, 0.0, 0.0], [0.0, 11.9796, 0.0], [0.0, 0.0, 11.9796]], "positions": [[-0.028902, 0.002831, 0.0085], [0.005546, 1.995761, 1.998871], [2.001086, 0.002831, 2.037884], [2.000922, 2.03431, 0.008429], [-0.001889, 0.002831, 4.003089], [0.002318, 1.998009, 5.995628], [1.996851, 0.002831, 5.99573], [1.997729, 2.002912, 4.004197], [-0.001643, 0.002831, 7.988566], [0.007178, 1.993844, 9.994285], [2.000993, 0.002831, 9.958206], [1.997472, 2.002293, 7.987848], [-0.001842, 3.999865, 0.005089], [0.002241, 5.992631, 2.000318], [1.99773, 4.00175, 2.005515], [1.996907, 5.992631, 0.004414], [-6.5e-05, 3.996334, 3.998617], [-0.002262, 5.992631, 5.994732], [1.997185, 3.998591, 5.995764], [1.997264, 5.992631, 4.001446], [-0.000192, 3.995714, 7.991736], [0.002486, 5.992631, 9.989593], [1.997581, 3.999865, 9.985265], [1.997064, 5.992631, 7.989515], [-0.001842, 7.985396, 0.005089], [0.005546, 9.989501, 1.998871], [1.99773, 7.983512, 2.005515], [2.000922, 9.950952, 0.008429], [-6.5e-05, 7.988927, 3.998617], [0.002318, 9.987253, 5.995628], [1.997185, 7.986671, 5.995764], [1.997729, 9.98235, 4.004197], [-0.000192, 7.989548, 7.991736], [0.007178, 9.991418, 9.994285], [1.997581, 7.985396, 9.985265], [1.997472, 9.982969, 7.987848], [4.030377, 0.002831, 0.008593], [3.992397, 1.996281, 1.999904], [5.998135, 0.002831, 2.006092], [5.996689, 2.002912, 0.005237], [3.998584, 0.002831, 4.005642], [3.992835, 1.998265, 5.995594], [5.994003, 0.002831, 5.995874], [5.991644, 2.000352, 3.999151], [3.997434, 0.002831, 7.986929], [3.991364, 1.995761, 9.992653], [5.995582, 0.002831, 9.985219], [5.990842, 2.000249, 7.99131], [3.998007, 4.00175, 0.005237], [3.992961, 5.992631, 2.000468], [5.99127, 3.996502, 2.002432], [5.993939, 5.992631, 0.004771], [3.994925, 3.996502, 3.998778], [3.99589, 5.992631, 5.994803], [5.990035, 3.995916, 5.994697], [5.990215, 5.992631, 3.997722], [3.994712, 3.995884, 7.991568], [3.992811, 5.992631, 9.989348], [5.99111, 3.996334, 9.987043], [5.989671, 5.992631, 7.991267], [3.998007, 7.983512, 0.005237], [3.992397, 9.988981, 1.999904], [5.99127, 7.98876, 2.002432], [5.996689, 9.98235, 0.005237], [3.994925, 7.98876, 3.998778], [3.992835, 9.986997, 5.995594], [5.990035, 7.989346, 5.994697], [5.991644, 9.98491, 3.999151], [3.994712, 7.989377, 7.991568], [3.991364, 9.989501, 9.992653], [5.99111, 7.988927, 9.987043], [5.990842, 9.985012, 7.99131], [7.988223, 0.002831, 0.004358], [7.988087, 1.998265, 2.000342], [9.979422, 0.002831, 2.004941], [9.98034, 2.002293, 0.004979], [7.988367, 0.002831, 4.00151], [7.987348, 2.001913, 5.994856], [9.982136, 0.002831, 5.995748], [9.983803, 2.000249, 3.998349], [7.988241, 0.002831, 7.989643], [7.988121, 1.998009, 9.989425], [9.981058, 0.002831, 9.985465], [9.984351, 2.000239, 7.991858], [7.988257, 3.998591, 0.004692], [7.987296, 5.992631, 2.003397], [9.98406, 3.995884, 2.002219], [9.982008, 5.992631, 0.004572], [7.987189, 3.995916, 3.997543], [7.987018, 5.992631, 5.994525], [9.983951, 3.9955, 5.994634], [9.98376, 5.992631, 3.997178], [7.987127, 3.9955, 7.991458], [7.987225, 5.992631, 9.984845], [9.984229, 3.995714, 9.986915], [9.984179, 5.992631, 7.991686], [7.988257, 7.986671, 0.004692], [7.988087, 9.986997, 2.000342], [9.98406, 7.989377, 2.002219], [9.98034, 9.982969, 0.004979], [7.987189, 7.989346, 3.997543], [7.987348, 9.983348, 5.994856], [9.983951, 7.989762, 5.994634], [9.983803, 9.985012, 3.998349], [7.987127, 7.989762, 7.991458], [7.988121, 9.987253, 9.989425], [9.984229, 7.989548, 9.986915], [9.984351, 9.985023, 7.991858], [1.989167, 0.002831, -0.003326]]}}, {"cell": "grain with one H", "site": "in place of one Al, 3 neighbours at 1.84 Å and the next at 3.19", "energy_from_the_grain_eV": 0.309, "k_mesh": [8, 8, 8], "energy_eV": -57838.70412539566, "stress_GPa": [[0.055, -0.0352, -0.0352], [-0.0352, 0.055, 0.0352], [-0.0352, 0.0352, 0.055]], "total_site_moment_bohr_magnetons": 0.0, "start_made_by": "relaxation in the learned potential PET-OMat", "start_angstrom": {"symbols": ["H", "Al", "Al", "Al", "Al", "Al", "Al", "Al", "Al", "Al", "Al", "Al", "Al", "Al", "Al", "Al", "Al", "Al", "Al", "Al", "Al", "Al", "Al", "Al", "Al", "Al", "Al", "Al", "Al", "Al", "Al", "Al", "Al", "Al", "Al", "Al", "Al", "Al", "Al", "Al", "Al", "Al", "Al", "Al", "Al", "Al", "Al", "Al", "Al", "Al", "Al", "Al", "Al", "Al", "Al", "Al", "Al", "Al", "Al", "Al", "Al", "Al", "Al", "Al", "Al", "Al", "Al", "Al", "Al", "Al", "Al", "Al", "Al", "Al", "Al", "Al", "Al", "Al", "Al", "Al", "Al", "Al", "Al", "Al", "Al", "Al", "Al", "Al", "Al", "Al", "Al", "Al", "Al", "Al", "Al", "Al", "Al", "Al", "Al", "Al", "Al", "Al", "Al", "Al", "Al", "Al", "Al", "Al"], "cell": [[11.9796, 0.0, 0.0], [0.0, 11.9796, 0.0], [0.0, 0.0, 11.9796]], "positions": [[0.904185, -0.900541, -0.89727], [-0.002838, 1.978184, 1.981456], [1.973571, 0.009379, 1.996555], [1.973571, 1.993283, 0.01265], [-0.006055, 0.009699, 4.004992], [-0.006245, 2.004018, 6.002393], [1.986187, 0.011684, 6.010078], [1.990315, 2.008519, 4.006392], [-0.009619, 0.013263, 8.018218], [-0.005735, 1.993283, 10.012944], [2.004131, 0.06643, 9.982385], [2.000299, 2.028296, 7.981581], [-0.006055, 4.001721, 0.01297], [-0.006245, 5.999122, 2.00729], [1.990315, 4.00312, 2.01179], [1.986187, 6.006807, 0.014955], [-0.006773, 3.992112, 3.995384], [-0.007911, 5.997542, 6.000814], [1.985599, 4.008913, 6.001407], [1.985599, 5.998136, 4.012184], [-0.007117, 3.996621, 8.006906], [-0.00804, 6.006807, 10.000329], [1.990047, 4.013126, 9.996468], [1.985221, 6.009173, 8.007087], [-0.009619, 8.014946, 0.016535], [-0.005735, 10.009673, 1.996555], [2.000299, 7.978309, 2.031567], [2.004131, 9.979113, 0.069702], [-0.007117, 8.003635, 3.999892], [-0.00804, 9.997057, 6.010078], [1.985221, 8.003816, 6.012445], [1.990047, 9.993196, 4.016397], [-0.017893, 7.987158, 7.990429], [-0.062786, 9.979113, 9.982385], [1.971702, 8.025979, 10.014814], [1.971702, 10.011542, 8.029251], [3.968298, 0.013263, 0.016535], [3.99066, 2.008405, 2.011676], [5.984122, 0.009889, 2.00729], [5.984122, 2.004018, 0.01316], [3.979609, 0.010761, 3.999892], [3.988823, 2.009192, 5.994858], [5.985701, 0.011555, 6.000814], [5.986373, 2.002626, 4.002868], [3.996086, 0.021536, 7.990429], [4.004934, 2.028296, 9.986217], [5.976437, 0.011684, 10.000329], [5.991658, 2.009192, 7.997692], [3.979609, 3.996621, 0.014032], [3.988823, 5.991586, 2.012464], [5.986373, 3.999596, 2.005897], [5.985701, 5.997542, 0.014826], [3.988701, 4.006133, 4.009405], [3.983672, 6.004371, 6.007642], [5.985026, 4.002743, 6.001489], [5.985026, 5.998218, 4.006014], [3.99155, 4.016288, 7.994966], [3.979428, 6.009173, 10.001294], [5.985108, 4.008913, 10.000916], [5.978873, 6.004371, 8.002844], [3.996086, 7.987158, 0.024808], [4.004934, 9.982945, 2.031567], [5.991658, 7.994421, 2.012464], [5.976437, 9.997057, 0.014955], [3.99155, 7.991694, 4.019559], [3.979428, 9.998023, 6.012445], [5.978873, 7.999572, 6.007642], [5.985108, 9.997645, 4.012184], [3.973558, 8.009685, 8.012957], [3.957265, 10.011542, 10.014814], [5.97407, 8.003816, 10.001294], [5.97407, 9.998023, 8.007087], [7.981523, 0.009699, 0.01297], [7.983243, 2.004618, 2.00789], [10.00506, 0.006482, 1.981456], [10.00506, 1.978184, 0.009753], [7.991132, 0.010417, 3.995384], [7.983648, 2.002626, 6.000143], [9.979226, 0.009889, 6.002393], [9.978626, 2.004618, 4.003272], [7.986623, 0.010761, 8.006906], [7.980124, 2.008519, 9.996201], [9.989961, 0.009379, 10.012944], [9.974839, 2.008405, 7.995856], [7.991132, 3.992112, 0.013689], [7.983648, 5.996871, 2.005897], [9.978626, 4.000001, 2.00789], [9.979226, 5.999122, 0.01316], [7.9805, 4.002744, 4.006015], [7.980501, 5.998218, 6.001489], [9.980618, 3.999596, 6.000143], [9.980618, 5.996871, 4.002868], [7.977111, 4.006133, 7.997815], [7.974331, 5.998136, 10.000916], [9.974725, 4.00312, 9.996201], [9.974052, 5.991586, 7.997692], [7.986623, 8.003635, 0.014032], [7.980124, 9.992929, 2.01179], [9.974839, 7.992584, 2.011676], [9.989961, 10.009673, 0.01265], [7.977111, 7.994543, 4.009405], [7.974331, 9.997645, 6.001407], [9.974052, 7.994421, 5.994858], [9.974725, 9.992929, 4.006392], [7.966956, 7.991694, 7.994966], [7.970118, 9.993196, 9.996468], [9.954948, 7.978309, 9.986217], [9.954948, 9.982945, 7.981581]]}, "relaxed_by_dft_angstrom": {"symbols": ["H", "Al", "Al", "Al", "Al", "Al", "Al", "Al", "Al", "Al", "Al", "Al", "Al", "Al", "Al", "Al", "Al", "Al", "Al", "Al", "Al", "Al", "Al", "Al", "Al", "Al", "Al", "Al", "Al", "Al", "Al", "Al", "Al", "Al", "Al", "Al", "Al", "Al", "Al", "Al", "Al", "Al", "Al", "Al", "Al", "Al", "Al", "Al", "Al", "Al", "Al", "Al", "Al", "Al", "Al", "Al", "Al", "Al", "Al", "Al", "Al", "Al", "Al", "Al", "Al", "Al", "Al", "Al", "Al", "Al", "Al", "Al", "Al", "Al", "Al", "Al", "Al", "Al", "Al", "Al", "Al", "Al", "Al", "Al", "Al", "Al", "Al", "Al", "Al", "Al", "Al", "Al", "Al", "Al", "Al", "Al", "Al", "Al", "Al", "Al", "Al", "Al", "Al", "Al", "Al", "Al", "Al", "Al"], "cell": [[11.9796, 0.0, 0.0], [0.0, 11.9796, 0.0], [0.0, 0.0, 11.9796]], "positions": [[0.875518, -0.871874, -0.868603], [-0.003654, 1.97394, 1.977211], [1.966551, 0.010979, 1.993351], [1.966551, 1.990079, 0.01425], [-0.007413, 0.011057, 4.009476], [-0.007064, 2.007449, 6.006279], [1.988251, 0.011528, 6.007774], [1.988795, 2.006887, 4.007444], [-0.006811, 0.010455, 8.006556], [-0.007335, 1.990079, 10.019964], [1.998193, 0.051861, 9.988323], [1.994672, 2.019305, 7.991029], [-0.007413, 4.006204, 0.014328], [-0.007064, 6.003007, 2.010721], [1.988795, 4.004173, 2.010158], [1.988251, 6.004502, 0.0148], [-0.006103, 3.990851, 3.994123], [-0.008125, 5.998168, 6.001439], [1.986128, 4.006608, 6.004171], [1.986128, 6.0009, 4.009879], [-0.007672, 3.996485, 8.008526], [-0.007884, 6.004502, 9.998264], [1.989802, 4.00971, 9.996713], [1.987749, 6.001627, 8.00179], [-0.006811, 8.003284, 0.013726], [-0.007335, 10.016692, 1.993351], [1.994672, 7.987758, 2.022577], [1.998193, 9.985051, 0.055132], [-0.007672, 8.005255, 3.999756], [-0.007884, 9.994993, 6.007774], [1.987749, 7.998518, 6.004899], [1.989802, 9.993442, 4.012982], [-0.014489, 7.992043, 7.995314], [-0.048217, 9.985051, 9.988323], [1.980266, 8.01198, 10.006249], [1.980266, 10.002978, 8.015251], [3.97996, 0.010455, 0.013726], [3.98463, 2.006772, 2.010043], [5.980237, 0.010708, 2.010721], [5.980237, 2.007449, 0.01398], [3.977989, 0.011316, 3.999756], [3.987513, 2.009163, 5.999138], [5.985076, 0.011769, 6.001439], [5.984774, 2.003211, 4.004375], [3.991201, 0.018133, 7.995314], [3.995486, 2.019305, 9.991844], [5.978742, 0.011528, 9.998264], [5.987378, 2.009163, 7.999002], [3.977989, 3.996485, 0.014587], [3.987513, 5.995866, 2.012434], [5.984774, 4.001104, 2.006482], [5.985076, 5.998168, 0.015041], [3.985315, 4.006058, 4.009329], [3.985855, 6.002166, 6.005437], [5.983456, 4.002827, 6.003059], [5.983456, 5.999788, 4.006099], [3.990438, 4.008119, 7.996077], [3.984726, 6.001627, 9.998766], [5.982344, 4.006608, 10.000388], [5.981078, 6.002166, 8.000661], [3.991201, 7.992043, 0.021404], [3.995486, 9.988572, 2.022577], [5.987378, 7.995731, 2.012434], [5.978742, 9.994993, 0.0148], [3.990438, 7.992806, 4.01139], [3.984726, 9.995495, 6.004899], [5.981078, 7.997389, 6.005437], [5.982344, 9.997116, 4.009879], [3.97636, 8.006884, 8.010155], [3.971264, 10.002978, 10.006249], [5.981617, 7.998518, 9.998766], [5.981617, 9.995495, 8.00179], [7.97704, 0.011057, 0.014328], [7.983264, 2.005232, 2.008503], [10.009304, 0.007298, 1.977211], [10.009304, 1.97394, 0.01057], [7.992393, 0.009747, 3.994123], [7.98214, 2.003211, 6.001742], [9.975795, 0.010708, 6.006279], [9.978012, 2.005232, 4.003251], [7.986759, 0.011316, 8.008526], [7.979071, 2.006887, 9.997721], [9.993165, 0.010979, 10.019964], [9.976472, 2.006772, 8.001885], [7.992393, 3.990851, 0.013018], [7.98214, 5.99847, 2.006482], [9.978012, 3.99998, 2.008503], [9.975795, 6.003007, 0.01398], [7.978201, 4.005043, 4.008314], [7.980417, 5.999788, 6.003059], [9.980033, 4.001104, 6.001742], [9.980033, 5.99847, 4.004375], [7.977186, 4.006058, 8.001201], [7.976636, 6.0009, 10.000388], [9.976357, 4.004173, 9.997721], [9.974081, 5.995866, 7.999002], [7.986759, 8.005255, 0.014587], [7.979071, 9.994449, 2.010158], [9.976472, 7.998613, 2.010043], [9.993165, 10.016692, 0.01425], [7.977186, 7.997929, 4.009329], [7.976636, 9.997116, 6.004171], [9.974081, 7.995731, 5.999138], [9.976357, 9.994449, 4.007444], [7.975125, 7.992806, 7.996077], [7.973534, 9.993442, 9.996713], [9.963939, 7.987758, 9.991844], [9.963939, 9.988572, 7.991029]]}}, {"cell": "clean Σ5(210) tilt boundary", "dft_version": "0.2.0", "k_mesh": [6, 6, 3], "energy_eV": -47550.19484533505, "stress_GPa": [[1.1474, -0.0081, -0.0305], [-0.0081, 1.0438, -0.0202], [-0.0305, -0.0202, -0.1638]], "total_site_moment_bohr_magnetons": 0.0, "start_made_by": "relaxation in the learned potential PET-OMat", "start_angstrom": {"symbols": ["Al", "Al", "Al", "Al", "Al", "Al", "Al", "Al", "Al", "Al", "Al", "Al", "Al", "Al", "Al", "Al", "Al", "Al", "Al", "Al", "Al", "Al", "Al", "Al", "Al", "Al", "Al", "Al", "Al", "Al", "Al", "Al", "Al", "Al", "Al", "Al", "Al", "Al", "Al", "Al", "Al", "Al", "Al", "Al", "Al", "Al", "Al", "Al", "Al", "Al", "Al", "Al", "Al", "Al", "Al", "Al", "Al", "Al", "Al", "Al", "Al", "Al", "Al", "Al", "Al", "Al", "Al", "Al", "Al", "Al", "Al", "Al", "Al", "Al", "Al", "Al", "Al", "Al", "Al", "Al", "Al", "Al", "Al", "Al", "Al", "Al", "Al", "Al"], "cell": [[7.9864, 0.0, 0.0], [0.0, 8.929067, 0.0], [1.963323, -0.967316, 20.647925]], "positions": [[3.969121, 7.983656, 16.327994], [3.970422, 5.319845, 17.03033], [1.972177, 7.093885, 17.963649], [1.97211, 4.444408, 18.904418], [3.968736, 6.201106, 19.753597], [9.958331, -0.945847, 20.659217], [2.005004, 1.803582, 0.916911], [4.00163, 3.560279, 1.76609], [4.001562, 0.910802, 2.706859], [2.003317, 2.684842, 3.640178], [2.004619, 0.021032, 4.342514], [1.979569, 6.159783, 15.052795], [3.98274, 8.010216, 13.777139], [1.985715, 0.882248, 13.066823], [1.986866, 7.1207, 12.142896], [3.984285, 0.014464, 11.191094], [7.97837, 6.23461, 10.335254], [1.989455, 7.990224, 9.479414], [3.986874, 0.883988, 8.527612], [3.988024, 7.122439, 7.603685], [1.990999, -0.005528, 6.893369], [3.99417, 1.844905, 5.617713], [5.965721, 3.519122, 16.327994], [5.967022, 0.855312, 17.03033], [3.968777, 2.629352, 17.963649], [3.96871, -0.020125, 18.904418], [5.965336, 1.736572, 19.753597], [3.968531, 3.518686, 20.659217], [4.001604, 6.268115, 0.916911], [5.99823, 8.024813, 1.76609], [5.998162, 5.375336, 2.706859], [3.999917, 7.149376, 3.640178], [4.001219, 4.485565, 4.342514], [3.976169, 1.695249, 15.052795], [5.97934, 3.545683, 13.777139], [3.982315, 5.346782, 13.066823], [3.983466, 2.656167, 12.142896], [5.980885, 4.478997, 11.191094], [1.98857, 1.770077, 10.335254], [3.986055, 3.52569, 9.479414], [5.983474, 5.348521, 8.527612], [5.984624, 2.657906, 7.603685], [3.987599, 4.459005, 6.893369], [5.99077, 6.309438, 5.617713], [7.962321, 7.983656, 16.327994], [7.963622, 5.319845, 17.03033], [5.965377, 7.093885, 17.963649], [5.96531, 4.444408, 18.904418], [7.961936, 6.201106, 19.753597], [5.965131, -0.945847, 20.659217], [5.998204, 1.803582, 0.916911], [7.99483, 3.560279, 1.76609], [7.994762, 0.910802, 2.706859], [5.996517, 2.684842, 3.640178], [5.997819, 0.021032, 4.342514], [5.972769, 6.159783, 15.052795], [7.97594, 8.010216, 13.777139], [5.978915, 0.882248, 13.066823], [5.980066, 7.1207, 12.142896], [7.977485, 0.014464, 11.191094], [3.98517, 6.23461, 10.335254], [5.982655, 7.990224, 9.479414], [7.980074, 0.883988, 8.527612], [7.981224, 7.122439, 7.603685], [5.984199, -0.005528, 6.893369], [7.98737, 1.844905, 5.617713], [1.972521, 3.519122, 16.327994], [1.973822, 0.855312, 17.03033], [7.961977, 2.629352, 17.963649], [7.96191, -0.020125, 18.904418], [1.972136, 1.736572, 19.753597], [7.961731, 3.518686, 20.659217], [7.994804, 6.268115, 0.916911], [2.00503, 8.024813, 1.76609], [2.004962, 5.375336, 2.706859], [7.993117, 7.149376, 3.640178], [7.994419, 4.485565, 4.342514], [7.969369, 1.695249, 15.052795], [1.98614, 3.545683, 13.777139], [7.975515, 5.346782, 13.066823], [7.976666, 2.656167, 12.142896], [1.987685, 4.478997, 11.191094], [5.98177, 1.770077, 10.335254], [7.979255, 3.52569, 9.479414], [1.990274, 5.348521, 8.527612], [1.991424, 2.657906, 7.603685], [7.980799, 4.459005, 6.893369], [1.99757, 6.309438, 5.617713]]}, "relaxed_by_dft_angstrom": {"symbols": ["Al", "Al", "Al", "Al", "Al", "Al", "Al", "Al", "Al", "Al", "Al", "Al", "Al", "Al", "Al", "Al", "Al", "Al", "Al", "Al", "Al", "Al", "Al", "Al", "Al", "Al", "Al", "Al", "Al", "Al", "Al", "Al", "Al", "Al", "Al", "Al", "Al", "Al", "Al", "Al", "Al", "Al", "Al", "Al", "Al", "Al", "Al", "Al", "Al", "Al", "Al", "Al", "Al", "Al", "Al", "Al", "Al", "Al", "Al", "Al", "Al", "Al", "Al", "Al", "Al", "Al", "Al", "Al", "Al", "Al", "Al", "Al", "Al", "Al", "Al", "Al", "Al", "Al", "Al", "Al", "Al", "Al", "Al", "Al", "Al", "Al", "Al", "Al"], "cell": [[7.9864, 0.0, 0.0], [0.0, 8.929067, 0.0], [1.963323, -0.967316, 20.647925]], "positions": [[3.97259, 7.97898, 16.325213], [3.972203, 5.308927, 17.015453], [1.974022, 7.07277, 17.953382], [1.972997, 4.421212, 18.898987], [3.969067, 6.188509, 19.753048], [9.958331, -0.945848, 20.659217], [2.004673, 1.816178, 0.91746], [4.000743, 3.583476, 1.771521], [3.999718, 0.931918, 2.717126], [2.001537, 2.695761, 3.655055], [2.00115, 0.025707, 4.345295], [1.978063, 6.17674, 15.056726], [3.980667, 8.007582, 13.782592], [1.9841, 0.87279, 13.089037], [1.985766, 7.104908, 12.143829], [3.983712, 0.001213, 11.19996], [7.97837, 6.234611, 10.335254], [1.990027, 8.003474, 9.470548], [3.987973, 0.89978, 8.526679], [3.98964, 7.131898, 7.581471], [1.993072, -0.002894, 6.887916], [3.995676, 1.827947, 5.613782], [5.96919, 3.514447, 16.325213], [5.968803, 0.844393, 17.015453], [3.970622, 2.608236, 17.953382], [3.969597, -0.043322, 18.898987], [5.965667, 1.723976, 19.753048], [3.968531, 3.518686, 20.659217], [4.001273, 6.280712, 0.91746], [5.997343, 8.04801, 1.771521], [5.996318, 5.396451, 2.717126], [3.998137, 7.160294, 3.655055], [3.99775, 4.490241, 4.345295], [3.974663, 1.712207, 15.056726], [5.977267, 3.543048, 13.782592], [3.9807, 5.337323, 13.089037], [3.982366, 2.640374, 12.143829], [5.980312, 4.465747, 11.19996], [1.98857, 1.770077, 10.335254], [3.986627, 3.538941, 9.470548], [5.984573, 5.364313, 8.526679], [5.98624, 2.667364, 7.581471], [3.989672, 4.461639, 6.887916], [5.992276, 6.292481, 5.613782], [7.96579, 7.97898, 16.325213], [7.965403, 5.308927, 17.015453], [5.967222, 7.07277, 17.953382], [5.966197, 4.421212, 18.898987], [7.962267, 6.188509, 19.753048], [5.965131, -0.945848, 20.659217], [5.997873, 1.816178, 0.91746], [7.993943, 3.583476, 1.771521], [7.992918, 0.931918, 2.717126], [5.994737, 2.695761, 3.655055], [5.99435, 0.025707, 4.345295], [5.971263, 6.17674, 15.056726], [7.973867, 8.007582, 13.782592], [5.9773, 0.87279, 13.089037], [5.978966, 7.104908, 12.143829], [7.976912, 0.001213, 11.19996], [3.98517, 6.234611, 10.335254], [5.983227, 8.003474, 9.470548], [7.981173, 0.89978, 8.526679], [7.98284, 7.131898, 7.581471], [5.986272, -0.002894, 6.887916], [7.988876, 1.827947, 5.613782], [1.97599, 3.514447, 16.325213], [1.975603, 0.844393, 17.015453], [7.963822, 2.608236, 17.953382], [7.962797, -0.043322, 18.898987], [1.972467, 1.723976, 19.753048], [7.961731, 3.518686, 20.659217], [7.994473, 6.280712, 0.91746], [2.004143, 8.04801, 1.771521], [2.003118, 5.396451, 2.717126], [7.991337, 7.160294, 3.655055], [7.99095, 4.490241, 4.345295], [7.967863, 1.712207, 15.056726], [1.984067, 3.543048, 13.782592], [7.9739, 5.337323, 13.089037], [7.975566, 2.640374, 12.143829], [1.987112, 4.465747, 11.19996], [5.98177, 1.770077, 10.335254], [7.979827, 3.538941, 9.470548], [1.991373, 5.364313, 8.526679], [1.99304, 2.667364, 7.581471], [7.982872, 4.461639, 6.887916], [1.999076, 6.292481, 5.613782]]}}, {"cell": "Σ5(210) tilt boundary with one H", "site": "interstitial, 3 neighbours at 1.77–1.93 Å and the next at 2.73", "energy_from_the_grain_eV": -0.359, "k_mesh": [6, 6, 3], "energy_eV": -47565.67985151976, "stress_GPa": [[0.9786, -0.0267, 0.1194], [-0.0267, 0.8687, 0.0184], [0.1194, 0.0184, -0.4236]], "total_site_moment_bohr_magnetons": 0.0, "start_made_by": "relaxation in the learned potential PET-OMat", "start_angstrom": {"symbols": ["Al", "Al", "Al", "Al", "Al", "Al", "Al", "Al", "Al", "Al", "Al", "Al", "Al", "Al", "Al", "Al", "Al", "Al", "Al", "Al", "Al", "Al", "Al", "Al", "Al", "Al", "Al", "Al", "Al", "Al", "Al", "Al", "Al", "Al", "Al", "Al", "Al", "Al", "Al", "Al", "Al", "Al", "Al", "Al", "Al", "Al", "Al", "Al", "Al", "Al", "Al", "Al", "Al", "Al", "Al", "Al", "Al", "Al", "Al", "Al", "Al", "Al", "Al", "Al", "Al", "Al", "Al", "Al", "Al", "Al", "Al", "Al", "Al", "Al", "Al", "Al", "Al", "Al", "Al", "Al", "Al", "Al", "Al", "Al", "Al", "Al", "Al", "Al", "H"], "cell": [[7.9864, 0.0, 0.0], [0.0, 8.929067, 0.0], [1.963323, -0.967316, 20.647925]], "positions": [[4.000037, 7.974505, 16.346744], [3.996188, 5.303506, 17.03203], [2.004944, 7.067365, 17.971199], [2.005796, 4.417461, 18.91252], [4.005487, 6.185287, 19.764814], [9.996374, -0.946718, 20.670689], [2.045065, 1.814599, 0.930846], [4.040386, 3.579861, 1.780041], [4.053358, 0.933328, 2.724923], [2.038054, 2.705208, 3.668987], [2.065941, 0.047242, 4.340298], [1.983575, 6.177004, 15.077942], [3.951777, 8.012158, 13.805951], [1.964262, 0.874691, 13.102075], [1.964245, 7.107623, 12.158556], [3.953898, 0.004943, 11.224206], [7.947245, 6.224728, 10.401674], [1.960555, 8.009223, 9.466354], [3.97798, 0.913121, 8.551843], [3.964624, 7.138698, 7.588003], [1.983518, 0.017099, 6.890667], [4.030835, 1.832287, 5.630613], [5.996853, 3.510388, 16.347829], [5.993567, 0.839368, 17.031158], [4.001084, 2.60366, 17.970472], [4.004048, -0.046159, 18.914594], [6.00197, 1.720619, 19.765531], [4.007194, 3.517152, 20.67067], [4.043412, 6.278714, 0.927365], [6.039587, 8.048719, 1.78519], [6.041018, 5.391918, 2.722885], [4.034132, 7.152807, 3.657515], [4.063462, 4.464062, 4.353542], [3.976386, 1.710039, 15.079211], [5.958875, 3.540123, 13.808782], [3.962043, 5.340909, 13.114401], [3.963052, 2.64171, 12.167079], [5.95223, 4.461675, 11.238005], [1.967515, 1.771087, 10.35127], [3.967253, 3.544841, 9.496651], [5.94708, 5.354406, 8.58025], [5.987572, 2.670236, 7.606497], [3.994757, 4.457984, 6.907531], [5.981745, 6.294455, 5.635991], [7.993711, 7.975043, 16.347632], [7.991067, 5.303764, 17.03042], [5.99844, 7.067816, 17.969797], [6.00108, 4.418298, 18.91523], [7.998911, 6.186258, 19.767825], [6.003987, -0.947603, 20.671636], [6.042011, 1.816627, 0.927419], [8.037338, 3.585364, 1.789805], [8.036404, 0.934387, 2.731079], [6.046058, 2.684954, 3.666199], [6.040671, 0.011328, 4.370825], [5.973889, 6.175749, 15.081654], [7.959505, 8.010486, 13.806676], [5.958659, 0.87191, 13.115047], [5.951551, 7.106723, 12.184283], [7.954231, 0.000934, 11.22002], [3.949081, 6.239131, 10.356902], [5.937909, 8.004505, 9.517148], [7.970526, 0.904587, 8.546531], [7.906169, 7.118213, 7.703051], [5.971914, 0.00103, 6.920647], [8.019993, 1.83101, 5.633862], [2.003595, 3.509001, 16.342516], [2.001291, 0.839759, 17.035896], [7.995043, 2.603742, 17.969521], [7.996093, -0.04603, 18.914471], [2.009129, 1.722761, 19.770418], [8.000735, 3.515835, 20.671537], [8.037704, 6.278047, 0.927674], [2.046541, 8.048981, 1.77663], [2.05121, 5.392745, 2.727158], [8.037166, 7.165523, 3.64529], [8.02589, 4.507968, 4.369874], [7.973639, 1.710737, 15.077767], [1.966422, 3.54203, 13.801841], [7.958547, 5.335643, 13.124142], [7.955097, 2.638424, 12.165689], [1.969093, 4.467379, 11.221923], [5.96223, 1.770237, 10.359266], [7.963999, 3.542113, 9.499717], [1.965552, 5.370067, 8.538095], [1.996339, 2.678251, 7.604547], [7.957936, 4.461585, 6.918041], [2.091015, 6.175571, 5.578374], [0.910885, 7.455532, 6.298899]]}, "relaxed_by_dft_angstrom": {"symbols": ["Al", "Al", "Al", "Al", "Al", "Al", "Al", "Al", "Al", "Al", "Al", "Al", "Al", "Al", "Al", "Al", "Al", "Al", "Al", "Al", "Al", "Al", "Al", "Al", "Al", "Al", "Al", "Al", "Al", "Al", "Al", "Al", "Al", "Al", "Al", "Al", "Al", "Al", "Al", "Al", "Al", "Al", "Al", "Al", "Al", "Al", "Al", "Al", "Al", "Al", "Al", "Al", "Al", "Al", "Al", "Al", "Al", "Al", "Al", "Al", "Al", "Al", "Al", "Al", "Al", "Al", "Al", "Al", "Al", "Al", "Al", "Al", "Al", "Al", "Al", "Al", "Al", "Al", "Al", "Al", "Al", "Al", "Al", "Al", "Al", "Al", "Al", "Al", "H"], "cell": [[7.9864, 0.0, 0.0], [0.0, 8.929067, 0.0], [1.963323, -0.967316, 20.647925]], "positions": [[4.000801, 7.97115, 16.346104], [3.997652, 5.302933, 17.03186], [2.00283, 7.070242, 17.968406], [2.003577, 4.422091, 18.912523], [4.003359, 6.188718, 19.763939], [9.995184, -0.947941, 20.671159], [2.044063, 1.811113, 0.925754], [4.040887, 3.572848, 1.782144], [4.054044, 0.931237, 2.727911], [2.037406, 2.706751, 3.656059], [2.068324, 0.052989, 4.340434], [1.984819, 6.172646, 15.074906], [3.965802, 8.010363, 13.805534], [1.972295, 0.875037, 13.106622], [1.96953, 7.113595, 12.170928], [3.960212, 0.006158, 11.224138], [7.951271, 6.226353, 10.39879], [1.966682, 8.002597, 9.486324], [3.971686, 0.899571, 8.552113], [3.957069, 7.126828, 7.596495], [1.971474, 0.008549, 6.894529], [4.020952, 1.84075, 5.631796], [5.99591, 3.503915, 16.349152], [5.994216, 0.838316, 17.040772], [3.997869, 2.6074, 17.968873], [4.000755, -0.040729, 18.914461], [6.001115, 1.725305, 19.766182], [4.003677, 3.514784, 20.670108], [4.042759, 6.274007, 0.927232], [6.036629, 8.044785, 1.780738], [6.040814, 5.389872, 2.724516], [4.045171, 7.161251, 3.654233], [4.053086, 4.482104, 4.352628], [3.985246, 1.702351, 15.07719], [5.965172, 3.542148, 13.809323], [3.972231, 5.343007, 13.106848], [3.970886, 2.643081, 12.171161], [5.955389, 4.46674, 11.232145], [1.970276, 1.771366, 10.364308], [3.969894, 3.532658, 9.500273], [5.944433, 5.346923, 8.56826], [5.982258, 2.665531, 7.610087], [3.984493, 4.446612, 6.906097], [5.985684, 6.295899, 5.633647], [7.98926, 7.969364, 16.346117], [7.989582, 5.303941, 17.036754], [5.995738, 7.070105, 17.973568], [5.998541, 4.42248, 18.916612], [7.998706, 6.190821, 19.76751], [6.00161, -0.946803, 20.671011], [6.040733, 1.811872, 0.929611], [8.032559, 3.582, 1.789467], [8.037585, 0.933941, 2.725951], [6.044124, 2.692863, 3.673553], [6.051014, 0.019013, 4.368275], [5.979492, 6.164806, 15.079679], [7.959275, 8.012221, 13.804507], [5.965428, 0.876842, 13.098148], [5.956857, 7.109748, 12.180959], [7.959943, 0.008435, 11.221865], [3.955861, 6.236542, 10.357135], [5.942704, 7.999497, 9.515607], [7.963646, 0.895488, 8.555179], [7.906249, 7.107024, 7.723231], [5.959547, -0.004383, 6.915366], [8.014733, 1.842118, 5.633691], [1.998487, 3.507647, 16.342075], [2.001385, 0.839209, 17.031686], [7.994679, 2.605226, 17.973474], [7.996971, -0.042723, 18.914356], [2.007426, 1.724852, 19.767292], [7.998966, 3.516475, 20.675768], [8.03431, 6.275244, 0.919994], [2.049298, 8.045746, 1.774747], [2.052157, 5.390164, 2.716903], [8.038244, 7.165377, 3.613887], [8.033753, 4.516175, 4.371087], [7.974059, 1.703725, 15.075217], [1.976239, 3.542419, 13.800699], [7.965773, 5.341079, 13.11809], [7.960514, 2.647761, 12.174479], [1.971603, 4.470515, 11.225725], [5.962412, 1.768814, 10.35775], [7.957404, 3.535372, 9.506519], [1.969862, 5.349166, 8.552017], [1.988874, 2.661889, 7.622479], [7.967656, 4.455091, 6.921703], [2.08453, 6.232673, 5.573452], [0.871563, 7.47661, 6.276473]]}}, {"cell": "Σ5(210) tilt boundary with one H", "site": "interstitial, 3 neighbours at 1.83 Å and the next at 3.06", "energy_from_the_grain_eV": -0.344, "k_mesh": [6, 6, 3], "energy_eV": -47565.66295650849, "stress_GPa": [[1.0059, -0.1076, 0.0022], [-0.1076, 0.8466, 0.0028], [0.0022, 0.0028, -0.4679]], "total_site_moment_bohr_magnetons": 0.0, "start_made_by": "relaxation in the learned potential PET-OMat", "start_angstrom": {"symbols": ["Al", "Al", "Al", "Al", "Al", "Al", "Al", "Al", "Al", "Al", "Al", "Al", "Al", "Al", "Al", "Al", "Al", "Al", "Al", "Al", "Al", "Al", "Al", "Al", "Al", "Al", "Al", "Al", "Al", "Al", "Al", "Al", "Al", "Al", "Al", "Al", "Al", "Al", "Al", "Al", "Al", "Al", "Al", "Al", "Al", "Al", "Al", "Al", "Al", "Al", "Al", "Al", "Al", "Al", "Al", "Al", "Al", "Al", "Al", "Al", "Al", "Al", "Al", "Al", "Al", "Al", "Al", "Al", "Al", "Al", "Al", "Al", "Al", "Al", "Al", "Al", "Al", "Al", "Al", "Al", "Al", "Al", "Al", "Al", "Al", "Al", "Al", "Al", "H"], "cell": [[7.9864, 0.0, 0.0], [0.0, 8.929067, 0.0], [1.963323, -0.967316, 20.647925]], "positions": [[3.951713, 7.959332, 16.324273], [3.965158, 5.302581, 17.011179], [1.959421, 7.078471, 17.954518], [1.971677, 4.429349, 18.905592], [3.96219, 6.195298, 19.74825], [9.949899, -0.937163, 20.657822], [2.000105, 1.823096, 0.914436], [3.994607, 3.590477, 1.77196], [3.99311, 0.938961, 2.715165], [1.995801, 2.701558, 3.651112], [1.993161, 0.031745, 4.339977], [1.956573, 6.16937, 15.054298], [3.962715, 7.983743, 13.770224], [1.965213, 0.873279, 13.058435], [1.973441, 7.10922, 12.130972], [3.976714, 0.000147, 11.187562], [7.976513, 6.245934, 10.313083], [1.984611, 8.011169, 9.458994], [3.986127, 0.907925, 8.517638], [3.984303, 7.139461, 7.572839], [1.991542, 0.006564, 6.880424], [3.989447, 1.834479, 5.607072], [6.00043, 3.554104, 16.337701], [5.936955, 0.869913, 17.011984], [3.966475, 2.616331, 17.954581], [3.958451, -0.04251, 18.898184], [5.956566, 1.732857, 19.75281], [3.963807, 3.525917, 20.659236], [3.99443, 6.290604, 0.919866], [5.990595, 8.055847, 1.772845], [5.988912, 5.404253, 2.719707], [3.991088, 7.167981, 3.653417], [3.988421, 4.497186, 4.341556], [3.834816, 1.576787, 15.060628], [6.016859, 3.585165, 13.751535], [3.973918, 5.326314, 13.085023], [3.983122, 2.646335, 12.129729], [5.985209, 4.476958, 11.171525], [1.988053, 1.774318, 10.315612], [3.985238, 3.544815, 9.457439], [5.98098, 5.375398, 8.511549], [5.982545, 2.676299, 7.565495], [3.985465, 4.470475, 6.880495], [5.984524, 6.29989, 5.60768], [7.938338, 7.9965, 16.323718], [7.967456, 5.332615, 17.037251], [5.952974, 7.082007, 17.952877], [5.969153, 4.432776, 18.913306], [7.958056, 6.202026, 19.762263], [5.957344, -0.93681, 20.659253], [5.990669, 1.824212, 0.920291], [7.990127, 3.589488, 1.76959], [7.986145, 0.938657, 2.71453], [5.988168, 2.702746, 3.655679], [5.987168, 0.033127, 4.342417], [5.978716, 6.192887, 15.051843], [7.953928, 8.026446, 13.778064], [5.949017, 0.893813, 13.082254], [5.970248, 7.111294, 12.13641], [7.962765, 0.005224, 11.185123], [3.980757, 6.24122, 10.328833], [5.978345, 8.010414, 9.458908], [7.976705, 0.908917, 8.511389], [7.979032, 7.143085, 7.565151], [5.979852, 0.005336, 6.882058], [7.983705, 1.833589, 5.605435], [1.943531, 3.515218, 16.326376], [1.948334, 0.845551, 17.03073], [7.966529, 2.617767, 17.984522], [7.945861, -0.035942, 18.901612], [1.969289, 1.729636, 19.756841], [7.959602, 3.529282, 20.673131], [7.98962, 6.289398, 0.919532], [1.996928, 8.05594, 1.767104], [1.996994, 5.404263, 2.713954], [7.984318, 7.166877, 3.65369], [7.985328, 4.495716, 4.338427], [7.908634, 1.746635, 15.049466], [1.95532, 3.538777, 13.769503], [7.982621, 5.360569, 13.058108], [7.983647, 2.646624, 12.098867], [1.988647, 4.471881, 11.18113], [5.977022, 1.777473, 10.322748], [7.981331, 3.54741, 9.443752], [1.988923, 5.373895, 8.514119], [1.990684, 2.676676, 7.566633], [7.979472, 4.473066, 6.876431], [1.993326, 6.299415, 5.607109], [4.732584, 3.124358, 15.031491]]}, "relaxed_by_dft_angstrom": {"symbols": ["Al", "Al", "Al", "Al", "Al", "Al", "Al", "Al", "Al", "Al", "Al", "Al", "Al", "Al", "Al", "Al", "Al", "Al", "Al", "Al", "Al", "Al", "Al", "Al", "Al", "Al", "Al", "Al", "Al", "Al", "Al", "Al", "Al", "Al", "Al", "Al", "Al", "Al", "Al", "Al", "Al", "Al", "Al", "Al", "Al", "Al", "Al", "Al", "Al", "Al", "Al", "Al", "Al", "Al", "Al", "Al", "Al", "Al", "Al", "Al", "Al", "Al", "Al", "Al", "Al", "Al", "Al", "Al", "Al", "Al", "Al", "Al", "Al", "Al", "Al", "Al", "Al", "Al", "Al", "Al", "Al", "Al", "Al", "Al", "Al", "Al", "Al", "Al", "H"], "cell": [[7.9864, 0.0, 0.0], [0.0, 8.929067, 0.0], [1.963323, -0.967316, 20.647925]], "positions": [[3.950811, 7.950447, 16.32497], [3.960555, 5.309005, 17.04361], [1.953664, 7.082052, 17.959828], [1.966203, 4.431381, 18.906867], [3.957733, 6.198335, 19.760729], [9.948042, -0.93679, 20.659295], [1.995832, 1.819645, 0.91967], [3.992569, 3.586722, 1.771242], [3.994982, 0.940108, 2.714805], [1.995616, 2.70782, 3.648358], [1.99854, 0.042912, 4.338518], [1.967385, 6.160572, 15.050518], [3.967448, 7.984511, 13.769885], [1.963299, 0.878239, 13.060072], [1.972057, 7.118341, 12.129277], [3.975395, 0.00481, 11.183224], [7.97399, 6.245067, 10.315005], [1.982245, 8.007901, 9.461902], [3.981237, 0.901332, 8.511439], [3.981541, 7.136194, 7.572669], [1.985745, 0.003603, 6.879325], [3.989185, 1.843257, 5.606066], [5.995999, 3.544807, 16.342416], [5.940839, 0.856064, 17.02051], [3.96306, 2.611893, 17.965807], [3.954758, -0.037888, 18.901792], [5.954416, 1.733433, 19.758887], [3.959082, 3.523856, 20.660962], [3.990867, 6.284432, 0.922419], [5.98698, 8.051841, 1.770508], [5.9885, 5.405759, 2.714084], [3.992827, 7.173847, 3.65435], [3.992369, 4.504558, 4.339591], [3.851502, 1.576071, 15.061971], [6.016245, 3.582818, 13.749533], [3.975859, 5.343726, 13.043433], [3.981336, 2.646717, 12.119976], [5.984405, 4.480141, 11.167387], [1.982597, 1.774587, 10.32197], [3.980644, 3.540053, 9.459654], [5.976176, 5.367807, 8.506593], [5.981486, 2.672289, 7.574997], [3.98148, 4.466205, 6.880567], [5.986304, 6.311956, 5.604494], [7.937448, 7.981105, 16.320648], [7.966145, 5.321627, 17.034382], [5.955108, 7.08391, 17.961901], [5.965397, 4.437181, 18.915242], [7.954049, 6.202577, 19.761688], [5.954998, -0.938915, 20.662936], [5.989863, 1.819485, 0.92025], [7.986332, 3.587843, 1.768966], [7.98712, 0.940219, 2.712195], [5.989996, 2.707717, 3.651413], [5.991769, 0.039448, 4.340478], [5.969524, 6.179137, 15.049376], [7.953636, 8.018972, 13.775505], [5.953594, 0.890213, 13.067154], [5.97404, 7.117767, 12.127676], [7.964864, 0.013721, 11.185675], [3.978465, 6.240278, 10.314516], [5.974956, 8.005214, 9.458375], [7.974691, 0.901521, 8.512488], [7.97545, 7.135074, 7.578837], [5.981973, 0.005184, 6.88179], [7.983185, 1.847648, 5.607399], [1.952342, 3.511198, 16.324747], [1.945687, 0.840794, 17.033349], [7.963491, 2.619788, 17.979419], [7.946349, -0.031038, 18.900254], [1.961826, 1.733249, 19.755606], [7.954806, 3.525845, 20.668883], [7.985927, 6.285559, 0.917866], [1.99519, 8.052283, 1.770983], [1.996426, 5.404845, 2.713906], [7.98613, 7.172211, 3.647859], [7.98708, 4.505841, 4.336482], [7.931699, 1.735142, 15.049437], [1.96987, 3.546, 13.771161], [7.984728, 5.357621, 13.053901], [7.983487, 2.655718, 12.109421], [1.984132, 4.476597, 11.177661], [5.975517, 1.77634, 10.316232], [7.977935, 3.542299, 9.449896], [1.985573, 5.368786, 8.514248], [1.986055, 2.669371, 7.579773], [7.979076, 4.470666, 6.876637], [1.991444, 6.30954, 5.607969], [4.788934, 3.144271, 15.03259]]}}, {"cell": "Σ5(210) tilt boundary with one H", "site": "interstitial, 3 neighbours at 1.86–1.99 Å and the next at 2.62", "energy_from_the_grain_eV": -0.337, "k_mesh": [6, 6, 3], "energy_eV": -47565.66059780218, "stress_GPa": [[1.0198, -0.0357, -0.0121], [-0.0357, 0.8906, -0.0119], [-0.0121, -0.0119, -0.2308]], "total_site_moment_bohr_magnetons": 0.0, "start_made_by": "relaxation in the learned potential PET-OMat", "start_angstrom": {"symbols": ["Al", "Al", "Al", "Al", "Al", "Al", "Al", "Al", "Al", "Al", "Al", "Al", "Al", "Al", "Al", "Al", "Al", "Al", "Al", "Al", "Al", "Al", "Al", "Al", "Al", "Al", "Al", "Al", "Al", "Al", "Al", "Al", "Al", "Al", "Al", "Al", "Al", "Al", "Al", "Al", "Al", "Al", "Al", "Al", "Al", "Al", "Al", "Al", "Al", "Al", "Al", "Al", "Al", "Al", "Al", "Al", "Al", "Al", "Al", "Al", "Al", "Al", "Al", "Al", "Al", "Al", "Al", "Al", "Al", "Al", "Al", "Al", "Al", "Al", "Al", "Al", "Al", "Al", "Al", "Al", "Al", "Al", "Al", "Al", "Al", "Al", "Al", "Al", "H"], "cell": [[7.9864, 0.0, 0.0], [0.0, 8.929067, 0.0], [1.963323, -0.967316, 20.647925]], "positions": [[3.961841, 7.97238, 16.329967], [3.963428, 5.302396, 17.019357], [1.96402, 7.066438, 17.957244], [1.965372, 4.416034, 18.902139], [3.95947, 6.183851, 19.755733], [9.947654, -0.955054, 20.662115], [2.004094, 1.812128, 0.913807], [3.996084, 3.57931, 1.772573], [3.99305, 0.913005, 2.739706], [1.99689, 2.676268, 3.641735], [1.971738, 0.010308, 4.351299], [1.969181, 6.177692, 15.06499], [3.98186, 8.013454, 13.787791], [1.980472, 0.877115, 13.099615], [1.981936, 7.113796, 12.155107], [3.982543, 0.008132, 11.201549], [7.969646, 6.241312, 10.34], [1.990403, 8.005822, 9.479849], [3.989128, 0.89305, 8.516978], [3.983468, 7.134459, 7.537216], [1.971868, -0.004702, 6.899078], [3.994019, 1.800309, 5.619478], [5.959936, 3.510114, 16.330353], [5.959168, 0.839467, 17.020594], [3.960957, 2.601885, 17.954836], [3.960875, -0.049658, 18.90036], [5.957484, 1.718728, 19.754346], [3.959468, 3.513284, 20.65651], [3.995065, 6.273309, 0.923726], [5.975869, 8.041593, 1.790688], [5.972903, 5.402482, 2.748562], [3.989184, 7.150272, 3.717428], [3.974525, 4.455222, 4.349896], [3.968282, 1.713369, 15.062955], [5.974566, 3.55147, 13.787234], [3.978508, 5.345679, 13.089955], [3.980368, 2.645419, 12.152461], [5.980871, 4.473554, 11.202003], [1.9926, 1.778148, 10.348785], [3.987075, 3.543973, 9.480819], [5.968264, 5.384156, 8.508885], [5.991229, 2.686524, 7.60332], [3.973066, 4.437915, 6.900867], [6.061292, 6.191437, 5.619447], [7.953175, 7.972914, 16.333495], [7.954566, 5.304076, 17.025733], [5.956328, 7.067009, 17.961386], [5.957975, 4.41644, 18.905155], [7.954594, 6.184654, 19.762445], [5.957165, -0.949859, 20.666754], [5.985125, 1.811193, 0.920006], [7.984849, 3.584601, 1.766821], [7.992248, 0.92683, 2.695445], [5.994153, 2.699949, 3.6417], [6.029003, 0.068966, 4.350377], [5.964656, 6.177635, 15.063516], [7.966757, 8.011798, 13.791295], [5.974292, 0.879802, 13.090897], [5.9785, 7.113697, 12.141654], [7.972003, 0.003851, 11.207797], [3.983808, 6.23767, 10.34057], [5.969952, 8.00979, 9.459594], [7.988069, 0.910447, 8.55851], [7.957006, 7.136781, 7.595854], [6.027553, 0.057278, 6.895222], [8.012655, 1.839608, 5.620595], [1.962574, 3.509692, 16.333277], [1.965246, 0.838055, 17.017949], [7.953827, 2.602484, 17.960822], [7.954353, -0.049092, 18.90376], [1.964759, 1.715963, 19.754881], [7.955207, 3.515347, 20.665092], [7.978669, 6.273947, 0.921369], [2.00055, 8.038262, 1.775366], [1.999147, 5.39423, 2.714438], [7.96185, 7.149012, 3.64389], [8.000053, 4.461584, 4.343533], [7.958484, 1.710432, 15.063979], [1.982836, 3.54962, 13.791687], [7.971785, 5.343469, 13.09596], [7.975106, 2.64445, 12.153808], [1.983405, 4.472207, 11.21246], [5.977024, 1.77768, 10.340698], [7.977916, 3.55206, 9.484629], [1.991878, 5.376525, 8.541972], [1.994854, 2.661864, 7.601897], [7.998134, 4.447802, 6.902546], [1.906407, 6.274692, 5.621261], [4.491899, 7.139155, 5.646165]]}, "relaxed_by_dft_angstrom": {"symbols": ["Al", "Al", "Al", "Al", "Al", "Al", "Al", "Al", "Al", "Al", "Al", "Al", "Al", "Al", "Al", "Al", "Al", "Al", "Al", "Al", "Al", "Al", "Al", "Al", "Al", "Al", "Al", "Al", "Al", "Al", "Al", "Al", "Al", "Al", "Al", "Al", "Al", "Al", "Al", "Al", "Al", "Al", "Al", "Al", "Al", "Al", "Al", "Al", "Al", "Al", "Al", "Al", "Al", "Al", "Al", "Al", "Al", "Al", "Al", "Al", "Al", "Al", "Al", "Al", "Al", "Al", "Al", "Al", "Al", "Al", "Al", "Al", "Al", "Al", "Al", "Al", "Al", "Al", "Al", "Al", "Al", "Al", "Al", "Al", "Al", "Al", "Al", "Al", "H"], "cell": [[7.9864, 0.0, 0.0], [0.0, 8.929067, 0.0], [1.963323, -0.967316, 20.647925]], "positions": [[3.961341, 7.968133, 16.331429], [3.96176, 5.302533, 17.029133], [1.964236, 7.067818, 17.961193], [1.965442, 4.419902, 18.908919], [3.959668, 6.187432, 19.760561], [9.94955, -0.956192, 20.662451], [2.003133, 1.805786, 0.919834], [3.991569, 3.56792, 1.771834], [3.998406, 0.908478, 2.731436], [2.000079, 2.686066, 3.650137], [1.986215, 0.024565, 4.351655], [1.971523, 6.166048, 15.059586], [3.977058, 8.0136, 13.786888], [1.980999, 0.882092, 13.086912], [1.9824, 7.117741, 12.149411], [3.982978, 0.009254, 11.198688], [7.972042, 6.239617, 10.336195], [1.990022, 8.000381, 9.477558], [3.990893, 0.886111, 8.520551], [3.987848, 7.122166, 7.571167], [1.97837, 0.000713, 6.896693], [3.996672, 1.836826, 5.617364], [5.956728, 3.505464, 16.332017], [5.960014, 0.837311, 17.019454], [3.96155, 2.603889, 17.961961], [3.963637, -0.045458, 18.904409], [5.957354, 1.721434, 19.754622], [3.959928, 3.514407, 20.666163], [3.992181, 6.271429, 0.92283], [5.987233, 8.036561, 1.78459], [5.982906, 5.39095, 2.728356], [3.997117, 7.150021, 3.680702], [3.991005, 4.457568, 4.346727], [3.968629, 1.708225, 15.060991], [5.974911, 3.552936, 13.787329], [3.977072, 5.347992, 13.082949], [3.980336, 2.64944, 12.156403], [5.977859, 4.475971, 11.203478], [1.99248, 1.774893, 10.345037], [3.981565, 3.536531, 9.484235], [5.9752, 5.365582, 8.521352], [5.99032, 2.672806, 7.616238], [3.984228, 4.430312, 6.897362], [6.025639, 6.270644, 5.620225], [7.957339, 7.968032, 16.330276], [7.956038, 5.302572, 17.027339], [5.957439, 7.069256, 17.960906], [5.957223, 4.420822, 18.907638], [7.952722, 6.186712, 19.760307], [5.95736, -0.95434, 20.670162], [5.988334, 1.803708, 0.915829], [7.989608, 3.57167, 1.771649], [7.99771, 0.920688, 2.703343], [5.994687, 2.696145, 3.634872], [6.033128, 0.070598, 4.347764], [5.965914, 6.170746, 15.063675], [7.970827, 8.011454, 13.787015], [5.974398, 0.882016, 13.091457], [5.976586, 7.116761, 12.150267], [7.972855, 0.007618, 11.205442], [3.982287, 6.240695, 10.339289], [5.977147, 8.0034, 9.469737], [7.988097, 0.895932, 8.549773], [7.966115, 7.128291, 7.602322], [6.026634, 0.048762, 6.897777], [8.009356, 1.852135, 5.620197], [1.965614, 3.505944, 16.334184], [1.966158, 0.838203, 17.02531], [7.953785, 2.606149, 17.960648], [7.95254, -0.045448, 18.902138], [1.965165, 1.718654, 19.758303], [7.953324, 3.512174, 20.665094], [7.983801, 6.269253, 0.926282], [1.999025, 8.033241, 1.778788], [2.002277, 5.392026, 2.726067], [7.974352, 7.151539, 3.646092], [7.991886, 4.47661, 4.344977], [7.962803, 1.702998, 15.057491], [1.980951, 3.550146, 13.788985], [7.972842, 5.345934, 13.084936], [7.974022, 2.650022, 12.151574], [1.983775, 4.477333, 11.204341], [5.977706, 1.774509, 10.349201], [7.978117, 3.540384, 9.483478], [1.992391, 5.366787, 8.527324], [1.992139, 2.661564, 7.604447], [7.985866, 4.452292, 6.896867], [1.922944, 6.276229, 5.621179], [4.386734, 7.154302, 5.635847]]}}, {"cell": "Σ5(210) tilt boundary with one H", "site": "in place of one Al, 1.4 Å from site 1, with like sites only 2.54 Å apart, 2 neighbours at 1.73–1.80 Å and the next at 2.72", "energy_from_the_grain_eV": -0.138, "k_mesh": [6, 6, 3], "energy_eV": -47025.02425002317, "stress_GPa": [[1.4371, -0.0053, 0.0302], [-0.0053, 1.3301, 0.063], [0.0302, 0.063, 0.6053]], "total_site_moment_bohr_magnetons": 0.0, "start_made_by": "relaxation in the learned potential PET-OMat", "start_angstrom": {"symbols": ["Al", "Al", "Al", "Al", "Al", "Al", "Al", "Al", "Al", "Al", "Al", "Al", "Al", "Al", "Al", "Al", "Al", "Al", "Al", "Al", "Al", "Al", "Al", "Al", "Al", "Al", "Al", "Al", "Al", "Al", "Al", "Al", "Al", "Al", "Al", "Al", "Al", "Al", "Al", "Al", "Al", "Al", "Al", "Al", "Al", "Al", "Al", "Al", "Al", "Al", "Al", "Al", "Al", "Al", "H", "Al", "Al", "Al", "Al", "Al", "Al", "Al", "Al", "Al", "Al", "Al", "Al", "Al", "Al", "Al", "Al", "Al", "Al", "Al", "Al", "Al", "Al", "Al", "Al", "Al", "Al", "Al", "Al", "Al", "Al", "Al", "Al", "Al"], "cell": [[7.9864, 0.0, 0.0], [0.0, 8.929067, 0.0], [1.963323, -0.967316, 20.647925]], "positions": [[3.966734, 7.987443, 16.330153], [3.965789, 5.320961, 17.023504], [1.967015, 7.091436, 17.976148], [1.968566, 4.445002, 18.916577], [3.96947, 6.207027, 19.765207], [9.956056, -0.920898, 20.694113], [2.011472, 1.830041, 0.962817], [4.007498, 3.613208, 1.794409], [4.072108, 0.934839, 2.8276], [1.994556, 2.720564, 3.627159], [2.010704, 0.026356, 4.335329], [1.957024, 6.170204, 15.052484], [3.970778, 7.991297, 13.772163], [1.959622, 0.850319, 13.061778], [1.960839, 7.08439, 12.137583], [3.959694, -0.021436, 11.164102], [7.945801, 6.217931, 10.289487], [1.955771, 7.980345, 9.447887], [4.006735, 0.841908, 8.448554], [3.983255, 7.11022, 7.515181], [1.968858, -0.025042, 6.877557], [3.916674, 1.85263, 5.584598], [5.963144, 3.527088, 16.325751], [5.961875, 0.859731, 17.032688], [3.967182, 2.628904, 17.97494], [3.969422, -0.023642, 18.925062], [5.967451, 1.744428, 19.781512], [3.969627, 3.547127, 20.692], [4.017692, 6.314519, 0.976423], [6.002988, 8.10286, 1.912245], [5.999126, 5.413044, 2.763013], [4.150497, 7.269542, 3.858756], [3.964515, 4.529273, 4.344618], [3.959446, 1.702932, 15.051441], [5.955187, 3.523586, 13.769646], [3.962413, 5.322743, 13.069413], [3.953304, 2.619512, 12.117103], [5.956535, 4.441573, 11.178419], [1.959797, 1.727109, 10.284489], [3.969588, 3.504584, 9.44493], [5.962148, 5.310661, 8.498123], [5.961813, 2.585512, 7.452521], [3.954749, 4.421192, 6.883737], [5.994367, 6.0772, 5.659553], [7.959249, 7.989546, 16.327751], [7.957847, 5.324982, 17.04073], [5.966586, 7.092892, 17.980082], [5.966928, 4.447114, 18.924193], [7.962124, 6.221223, 19.81203], [5.975764, -0.917976, 20.702125], [5.998539, 1.839203, 0.975473], [7.992279, 3.620695, 1.787171], [7.954434, 0.942255, 2.778826], [5.98808, 2.691949, 3.75096], [7.048845, 0.373421, 5.221647], [5.959593, 6.169863, 15.051277], [7.935294, 7.992916, 13.767179], [5.952989, 0.862198, 13.045433], [5.953715, 7.098624, 12.080857], [7.944126, -0.020148, 11.149823], [3.96229, 6.213338, 10.30534], [5.949595, 7.987408, 9.348619], [7.877235, 0.845611, 8.406557], [7.91598, 7.122829, 7.498245], [5.881527, -0.093308, 6.406443], [8.030319, 1.83558, 5.583092], [1.969001, 3.525157, 16.323703], [1.969608, 0.858405, 17.031859], [7.959426, 2.627044, 17.967874], [7.962182, -0.021264, 18.922933], [1.971601, 1.743733, 19.779543], [7.961605, 3.544674, 20.674267], [7.988053, 6.312228, 0.959173], [2.022693, 8.077931, 1.783189], [2.014604, 5.503995, 2.756985], [7.910315, 7.230181, 3.759545], [8.021646, 4.510003, 4.345465], [7.949272, 1.69952, 15.047344], [1.954942, 3.523256, 13.768947], [7.945342, 5.325396, 13.058432], [7.950156, 2.616013, 12.10733], [1.96016, 4.442463, 11.17433], [5.953296, 1.739147, 10.26655], [7.946424, 3.497847, 9.439273], [1.969401, 5.366602, 8.511975], [1.976861, 2.634207, 7.590719], [7.990786, 4.421778, 6.886873], [1.981975, 6.298866, 5.606112]]}, "relaxed_by_dft_angstrom": {"symbols": ["Al", "Al", "Al", "Al", "Al", "Al", "Al", "Al", "Al", "Al", "Al", "Al", "Al", "Al", "Al", "Al", "Al", "Al", "Al", "Al", "Al", "Al", "Al", "Al", "Al", "Al", "Al", "Al", "Al", "Al", "Al", "Al", "Al", "Al", "Al", "Al", "Al", "Al", "Al", "Al", "Al", "Al", "Al", "Al", "Al", "Al", "Al", "Al", "Al", "Al", "Al", "Al", "Al", "Al", "H", "Al", "Al", "Al", "Al", "Al", "Al", "Al", "Al", "Al", "Al", "Al", "Al", "Al", "Al", "Al", "Al", "Al", "Al", "Al", "Al", "Al", "Al", "Al", "Al", "Al", "Al", "Al", "Al", "Al", "Al", "Al", "Al", "Al"], "cell": [[7.9864, 0.0, 0.0], [0.0, 8.929067, 0.0], [1.963323, -0.967316, 20.647925]], "positions": [[3.966929, 7.990446, 16.327236], [3.969163, 5.324632, 17.026594], [1.970244, 7.095867, 17.974551], [1.969058, 4.45176, 18.91468], [3.970518, 6.211724, 19.769222], [9.953439, -0.919676, 20.689961], [2.008292, 1.82405, 0.964396], [4.000072, 3.597821, 1.78987], [4.062253, 0.93643, 2.809349], [1.993308, 2.724391, 3.637233], [2.008788, 0.042543, 4.333084], [1.966047, 6.164963, 15.051839], [3.967344, 7.983551, 13.769808], [1.965177, 0.849056, 13.058622], [1.962563, 7.082472, 12.125347], [3.96017, -0.025058, 11.160978], [7.948799, 6.212003, 10.302234], [1.95829, 7.976157, 9.445249], [3.993627, 0.846276, 8.4515], [3.980878, 7.111232, 7.525393], [1.959226, -0.032882, 6.872704], [3.929988, 1.872052, 5.594125], [5.967169, 3.526802, 16.324095], [5.963488, 0.860558, 17.028338], [3.968762, 2.63436, 17.972752], [3.968635, -0.020408, 18.925304], [5.963791, 1.74835, 19.771863], [3.969036, 3.545259, 20.689074], [4.01339, 6.304697, 0.962846], [5.996637, 8.092023, 1.901026], [5.997587, 5.401494, 2.743136], [4.090125, 7.237778, 3.766819], [3.972671, 4.53183, 4.340429], [3.963917, 1.699259, 15.047365], [5.954307, 3.514536, 13.768178], [3.964525, 5.320685, 13.062027], [3.954423, 2.614213, 12.12005], [5.955249, 4.438789, 11.177414], [1.963982, 1.727307, 10.292198], [3.963057, 3.496501, 9.445702], [5.959138, 5.317593, 8.50266], [5.963242, 2.609359, 7.516778], [3.957122, 4.427344, 6.881885], [5.987798, 6.133295, 5.642307], [7.960707, 7.989294, 16.32035], [7.961051, 5.328733, 17.039529], [5.966433, 7.097134, 17.975426], [5.967897, 4.453284, 18.918283], [7.96231, 6.226185, 19.809076], [5.974829, -0.918188, 20.699037], [5.998657, 1.839526, 0.954793], [7.996347, 3.60817, 1.782752], [7.947696, 0.941121, 2.763607], [5.987922, 2.703058, 3.70909], [7.025551, 0.383727, 5.265695], [5.96151, 6.160786, 15.046775], [7.945003, 7.988062, 13.761996], [5.954708, 0.854108, 13.048602], [5.955857, 7.09507, 12.09293], [7.944337, -0.024497, 11.152528], [3.960845, 6.208357, 10.304486], [5.947735, 7.984184, 9.370092], [7.898428, 0.854391, 8.449407], [7.930632, 7.107215, 7.537919], [5.918204, -0.070724, 6.518552], [8.00843, 1.855892, 5.590129], [1.968082, 3.526982, 16.325198], [1.972792, 0.860196, 17.032177], [7.960448, 2.630744, 17.966992], [7.963015, -0.018085, 18.915267], [1.975092, 1.748235, 19.771736], [7.960904, 3.543713, 20.675335], [7.986958, 6.307765, 0.950939], [2.015095, 8.073109, 1.7806], [2.010398, 5.480833, 2.741459], [7.931634, 7.214927, 3.709715], [8.015456, 4.523586, 4.342001], [7.956184, 1.694116, 15.047695], [1.960687, 3.520273, 13.771972], [7.950763, 5.319046, 13.060287], [7.955519, 2.614219, 12.119871], [1.965556, 4.438416, 11.173711], [5.953773, 1.738347, 10.293382], [7.951525, 3.49969, 9.450818], [1.974373, 5.351506, 8.509673], [1.970623, 2.630237, 7.592209], [7.983917, 4.427101, 6.882893], [1.980463, 6.304343, 5.605843]]}}, {"cell": "clean Σ9(221) tilt boundary", "dft_version": "0.2.0", "k_mesh": [6, 6, 2], "energy_eV": -51873.95274300951, "stress_GPa": [[0.6653, -0.0, -0.0], [-0.0, 0.4298, -0.0756], [-0.0, -0.0756, -0.1205]], "total_site_moment_bohr_magnetons": 0.0, "start_made_by": "relaxation in the learned potential PET-OMat", "start_angstrom": {"symbols": ["Al", "Al", "Al", "Al", "Al", "Al", "Al", "Al", "Al", "Al", "Al", "Al", "Al", "Al", "Al", "Al", "Al", "Al", "Al", "Al", "Al", "Al", "Al", "Al", "Al", "Al", "Al", "Al", "Al", "Al", "Al", "Al", "Al", "Al", "Al", "Al", "Al", "Al", "Al", "Al", "Al", "Al", "Al", "Al", "Al", "Al", "Al", "Al", "Al", "Al", "Al", "Al", "Al", "Al", "Al", "Al", "Al", "Al", "Al", "Al", "Al", "Al", "Al", "Al", "Al", "Al", "Al", "Al", "Al", "Al", "Al", "Al", "Al", "Al", "Al", "Al", "Al", "Al", "Al", "Al", "Al", "Al", "Al", "Al", "Al", "Al", "Al", "Al", "Al", "Al", "Al", "Al", "Al", "Al", "Al", "Al"], "cell": [[8.470856, 0.0, 0.0], [0.0, 8.470856, 0.0], [-0.0, -1.976533, 22.169873]], "positions": [[0.696981, 6.234235, 17.330133], [2.10879, 0.186205, 16.924385], [0.696981, 1.96728, 18.621892], [2.10879, 4.391044, 18.980704], [0.696981, -1.683618, 19.920353], [2.10879, 0.587889, 20.543976], [0.696981, 2.988031, 21.191383], [2.10879, 5.304702, 21.759375], [0.696981, 1.185464, 0.437215], [2.10879, 3.502134, 1.005208], [0.696981, 5.902277, 1.652615], [2.10879, 8.173784, 2.276238], [0.696981, 2.099122, 3.215887], [2.10879, 4.522885, 3.574698], [0.696981, 6.30396, 5.272205], [2.10879, 0.255931, 4.866457], [0.696981, 2.575184, 16.034259], [2.10879, 4.859469, 15.412936], [0.696981, -1.197228, 14.764753], [2.10879, 1.113983, 14.130154], [0.696981, 3.473735, 13.374828], [2.10879, 5.840253, 12.779496], [0.696981, -0.286709, 12.099228], [2.10879, 2.048191, 11.437266], [0.696981, 4.441974, 10.759324], [2.10879, 6.776875, 10.097363], [0.696981, 0.649913, 9.417095], [2.10879, 3.016431, 8.821762], [0.696981, 5.376183, 8.066436], [2.10879, 7.687393, 7.431838], [0.696981, 1.630697, 6.783655], [2.10879, 3.914982, 6.162332], [3.5206, 6.234235, 17.330133], [4.932409, 0.186205, 16.924385], [3.5206, 1.96728, 18.621892], [4.932409, 4.391044, 18.980704], [3.5206, -1.683618, 19.920353], [4.932409, 0.587889, 20.543976], [3.5206, 2.988031, 21.191383], [4.932409, 5.304702, 21.759375], [3.5206, 1.185464, 0.437215], [4.932409, 3.502134, 1.005208], [3.5206, 5.902277, 1.652615], [4.932409, 8.173784, 2.276238], [3.5206, 2.099122, 3.215887], [4.932409, 4.522885, 3.574698], [3.5206, 6.30396, 5.272205], [4.932409, 0.255931, 4.866457], [3.5206, 2.575184, 16.034259], [4.932409, 4.859469, 15.412936], [3.5206, -1.197228, 14.764753], [4.932409, 1.113983, 14.130154], [3.5206, 3.473735, 13.374828], [4.932409, 5.840253, 12.779496], [3.5206, -0.286709, 12.099228], [4.932409, 2.048191, 11.437266], [3.5206, 4.441974, 10.759324], [4.932409, 6.776875, 10.097363], [3.5206, 0.649913, 9.417095], [4.932409, 3.016431, 8.821762], [3.5206, 5.376183, 8.066436], [4.932409, 7.687393, 7.431838], [3.5206, 1.630697, 6.783655], [4.932409, 3.914982, 6.162332], [6.344218, 6.234235, 17.330133], [7.756028, 0.186205, 16.924385], [6.344218, 1.96728, 18.621892], [7.756028, 4.391044, 18.980704], [6.344218, -1.683618, 19.920353], [7.756028, 0.587889, 20.543976], [6.344218, 2.988031, 21.191383], [7.756028, 5.304702, 21.759375], [6.344218, 1.185464, 0.437215], [7.756028, 3.502134, 1.005208], [6.344218, 5.902277, 1.652615], [7.756028, 8.173784, 2.276238], [6.344218, 2.099122, 3.215887], [7.756028, 4.522885, 3.574698], [6.344218, 6.30396, 5.272205], [7.756028, 0.255931, 4.866457], [6.344218, 2.575184, 16.034259], [7.756028, 4.859469, 15.412936], [6.344218, -1.197228, 14.764753], [7.756028, 1.113983, 14.130154], [6.344218, 3.473735, 13.374828], [7.756028, 5.840253, 12.779496], [6.344218, -0.286709, 12.099228], [7.756028, 2.048191, 11.437266], [6.344218, 4.441974, 10.759324], [7.756028, 6.776875, 10.097363], [6.344218, 0.649913, 9.417095], [7.756028, 3.016431, 8.821762], [6.344218, 5.376183, 8.066436], [7.756028, 7.687393, 7.431838], [6.344218, 1.630697, 6.783655], [7.756028, 3.914982, 6.162332]]}, "relaxed_by_dft_angstrom": {"symbols": ["Al", "Al", "Al", "Al", "Al", "Al", "Al", "Al", "Al", "Al", "Al", "Al", "Al", "Al", "Al", "Al", "Al", "Al", "Al", "Al", "Al", "Al", "Al", "Al", "Al", "Al", "Al", "Al", "Al", "Al", "Al", "Al", "Al", "Al", "Al", "Al", "Al", "Al", "Al", "Al", "Al", "Al", "Al", "Al", "Al", "Al", "Al", "Al", "Al", "Al", "Al", "Al", "Al", "Al", "Al", "Al", "Al", "Al", "Al", "Al", "Al", "Al", "Al", "Al", "Al", "Al", "Al", "Al", "Al", "Al", "Al", "Al", "Al", "Al", "Al", "Al", "Al", "Al", "Al", "Al", "Al", "Al", "Al", "Al", "Al", "Al", "Al", "Al", "Al", "Al", "Al", "Al", "Al", "Al", "Al", "Al"], "cell": [[8.470856, 0.0, 0.0], [0.0, 8.470856, 0.0], [0.0, -1.976533, 22.169873]], "positions": [[0.696981, 6.229001, 17.336479], [2.10879, 0.177222, 16.872557], [0.696981, 1.940327, 18.605692], [2.10879, 4.371226, 19.00581], [0.696981, -1.684727, 19.921226], [2.10879, 0.599334, 20.554629], [0.696981, 2.985345, 21.175423], [2.10879, 5.308832, 21.767718], [0.696981, 1.181334, 0.428872], [2.10879, 3.50482, 1.021167], [0.696981, 5.890831, 1.641961], [2.10879, 8.174893, 2.275364], [0.696981, 2.118939, 3.190781], [2.10879, 4.549839, 3.590899], [0.696981, 6.312944, 5.324033], [2.10879, 0.261165, 4.860111], [0.696981, 2.576846, 16.02574], [2.10879, 4.871409, 15.406802], [0.696981, -1.206397, 14.759712], [2.10879, 1.113511, 14.11714], [0.696981, 3.477314, 13.383515], [2.10879, 5.834682, 12.773413], [0.696981, -0.284554, 12.097152], [2.10879, 2.055143, 11.438552], [0.696981, 4.435023, 10.758039], [2.10879, 6.774719, 10.099438], [0.696981, 0.655483, 9.423177], [2.10879, 3.012851, 8.813076], [0.696981, 5.376655, 8.079451], [2.10879, 7.696562, 7.436878], [0.696981, 1.618757, 6.789789], [2.10879, 3.913319, 6.170851], [3.5206, 6.229001, 17.336479], [4.932409, 0.177222, 16.872557], [3.5206, 1.940327, 18.605692], [4.932409, 4.371226, 19.00581], [3.5206, -1.684727, 19.921226], [4.932409, 0.599334, 20.554629], [3.5206, 2.985345, 21.175423], [4.932409, 5.308832, 21.767718], [3.5206, 1.181334, 0.428872], [4.932409, 3.50482, 1.021167], [3.5206, 5.890831, 1.641961], [4.932409, 8.174893, 2.275364], [3.5206, 2.118939, 3.190781], [4.932409, 4.549839, 3.590899], [3.5206, 6.312944, 5.324033], [4.932409, 0.261165, 4.860111], [3.5206, 2.576846, 16.02574], [4.932409, 4.871409, 15.406802], [3.5206, -1.206397, 14.759712], [4.932409, 1.113511, 14.11714], [3.5206, 3.477314, 13.383515], [4.932409, 5.834682, 12.773413], [3.5206, -0.284554, 12.097152], [4.932409, 2.055143, 11.438552], [3.5206, 4.435023, 10.758039], [4.932409, 6.774719, 10.099438], [3.5206, 0.655483, 9.423177], [4.932409, 3.012851, 8.813076], [3.5206, 5.376655, 8.079451], [4.932409, 7.696562, 7.436878], [3.5206, 1.618757, 6.789789], [4.932409, 3.913319, 6.170851], [6.344218, 6.229001, 17.336479], [7.756028, 0.177222, 16.872557], [6.344218, 1.940327, 18.605692], [7.756028, 4.371226, 19.00581], [6.344218, -1.684727, 19.921226], [7.756028, 0.599334, 20.554629], [6.344218, 2.985345, 21.175423], [7.756028, 5.308832, 21.767718], [6.344218, 1.181334, 0.428872], [7.756028, 3.50482, 1.021167], [6.344218, 5.890831, 1.641961], [7.756028, 8.174893, 2.275364], [6.344218, 2.118939, 3.190781], [7.756028, 4.549839, 3.590899], [6.344218, 6.312944, 5.324033], [7.756028, 0.261165, 4.860111], [6.344218, 2.576846, 16.02574], [7.756028, 4.871409, 15.406802], [6.344218, -1.206397, 14.759712], [7.756028, 1.113511, 14.11714], [6.344218, 3.477314, 13.383515], [7.756028, 5.834682, 12.773413], [6.344218, -0.284554, 12.097152], [7.756028, 2.055143, 11.438552], [6.344218, 4.435023, 10.758039], [7.756028, 6.774719, 10.099438], [6.344218, 0.655483, 9.423177], [7.756028, 3.012851, 8.813076], [6.344218, 5.376655, 8.079451], [7.756028, 7.696562, 7.436878], [6.344218, 1.618757, 6.789789], [7.756028, 3.913319, 6.170851]]}}, {"cell": "Σ9(221) tilt boundary with one H", "site": "interstitial, with like sites only 2.81 Å apart, 3 neighbours at 1.82–1.85 Å and the next at 2.67", "energy_from_the_grain_eV": -0.344, "k_mesh": [6, 6, 2], "energy_eV": -51889.42388208042, "stress_GPa": [[0.5435, -0.0, -0.0], [-0.0, 0.2697, -0.1065], [-0.0, -0.1065, -0.302]], "total_site_moment_bohr_magnetons": 0.0, "start_made_by": "relaxation in the learned potential PET-OMat", "start_angstrom": {"symbols": ["Al", "Al", "Al", "Al", "Al", "Al", "Al", "Al", "Al", "Al", "Al", "Al", "Al", "Al", "Al", "Al", "Al", "Al", "Al", "Al", "Al", "Al", "Al", "Al", "Al", "Al", "Al", "Al", "Al", "Al", "Al", "Al", "Al", "Al", "Al", "Al", "Al", "Al", "Al", "Al", "Al", "Al", "Al", "Al", "Al", "Al", "Al", "Al", "Al", "Al", "Al", "Al", "Al", "Al", "Al", "Al", "Al", "Al", "Al", "Al", "Al", "Al", "Al", "Al", "Al", "Al", "Al", "Al", "Al", "Al", "Al", "Al", "Al", "Al", "Al", "Al", "Al", "Al", "Al", "Al", "Al", "Al", "Al", "Al", "Al", "Al", "Al", "Al", "Al", "Al", "Al", "Al", "Al", "Al", "Al", "Al", "H"], "cell": [[8.470856, 0.0, 0.0], [0.0, 8.470856, 0.0], [0.0, -1.976533, 22.169873]], "positions": [[0.696948, 6.224557, 17.33463], [2.10846, 0.17453, 16.878736], [0.696901, 1.948647, 18.603704], [2.108825, 4.37704, 19.009721], [0.696491, -1.674854, 19.915872], [2.109735, 0.605539, 20.547284], [0.696065, 2.991413, 21.174371], [2.107396, 5.317006, 21.761887], [0.696027, 1.188902, 0.423596], [2.106559, 3.513194, 1.007782], [0.693607, 5.898186, 1.639643], [2.10432, 8.179121, 2.272776], [0.703304, 2.137062, 3.207889], [2.112368, 4.563934, 3.576609], [0.69197, 6.345509, 5.301516], [2.117906, 0.267523, 4.863905], [0.697204, 2.568976, 16.021491], [2.109066, 4.865192, 15.407745], [0.697381, -1.210646, 14.760499], [2.108996, 1.109388, 14.113214], [0.697476, 3.471896, 13.382147], [2.110466, 5.829521, 12.776643], [0.69855, -0.286117, 12.098637], [2.109682, 2.055163, 11.432735], [0.700596, 4.427175, 10.760996], [2.110161, 6.763861, 10.109245], [0.699312, 0.657913, 9.420415], [2.115994, 3.007742, 8.786495], [0.682295, 5.395981, 8.109063], [2.103829, 7.675329, 7.445999], [0.697265, 1.631439, 6.784678], [2.042095, 3.962366, 6.17553], [3.521073, 6.224455, 17.333827], [4.933687, 0.17453, 16.878736], [3.521073, 1.947724, 18.602522], [4.933322, 4.37704, 19.009721], [3.521073, -1.677832, 19.91262], [4.932412, 0.605539, 20.547284], [3.521073, 2.992695, 21.169346], [4.934751, 5.317006, 21.761887], [3.521073, 1.180699, 0.409826], [4.935588, 3.513194, 1.007782], [3.521073, 5.902132, 1.627931], [4.937827, 8.179121, 2.272776], [3.521073, 2.109694, 3.1175], [4.929779, 4.563934, 3.576609], [3.521073, 6.30037, 5.337424], [4.924241, 0.267523, 4.863905], [3.521073, 2.568798, 16.020098], [4.933081, 4.865192, 15.407745], [3.521073, -1.209247, 14.764445], [4.933151, 1.109388, 14.113214], [3.521073, 3.474415, 13.379838], [4.931681, 5.829521, 12.776643], [3.521073, -0.289271, 12.105184], [4.932465, 2.055163, 11.432735], [3.521073, 4.424681, 10.745656], [4.931985, 6.763861, 10.109245], [3.521073, 0.630721, 9.45285], [4.926153, 3.007742, 8.786495], [3.521073, 5.356618, 8.064168], [4.938318, 7.675329, 7.445999], [3.521073, 1.552378, 6.848587], [5.000052, 3.962366, 6.17553], [6.345199, 6.224557, 17.33463], [7.756501, 0.174518, 16.877558], [6.345246, 1.948647, 18.603704], [7.756501, 4.378703, 19.011152], [6.345656, -1.674854, 19.915872], [7.756501, 0.608629, 20.55102], [6.346082, 2.991413, 21.174371], [7.756501, 5.316628, 21.761003], [6.346119, 1.188902, 0.423596], [7.756501, 3.509306, 1.024494], [6.34854, 5.898186, 1.639643], [7.756501, 8.186924, 2.271612], [6.338843, 2.137062, 3.207889], [7.756501, 4.558612, 3.593065], [6.350177, 6.345509, 5.301516], [7.756501, 0.278193, 4.854908], [6.344943, 2.568976, 16.021491], [7.756501, 4.865481, 15.40572], [6.344766, -1.210646, 14.760499], [7.756501, 1.108391, 14.114905], [6.344671, 3.471896, 13.382147], [7.756501, 5.829004, 12.774007], [6.343597, -0.286117, 12.098637], [7.756501, 2.051906, 11.433686], [6.341551, 4.427175, 10.760996], [7.756501, 6.777995, 10.112852], [6.342835, 0.657913, 9.420415], [7.756501, 3.013141, 8.813785], [6.359852, 5.395981, 8.109063], [7.756501, 7.716826, 7.436037], [6.344882, 1.631439, 6.784678], [7.756501, 3.944934, 6.184186], [3.521073, 2.975359, 5.703166]]}, "relaxed_by_dft_angstrom": {"symbols": ["Al", "Al", "Al", "Al", "Al", "Al", "Al", "Al", "Al", "Al", "Al", "Al", "Al", "Al", "Al", "Al", "Al", "Al", "Al", "Al", "Al", "Al", "Al", "Al", "Al", "Al", "Al", "Al", "Al", "Al", "Al", "Al", "Al", "Al", "Al", "Al", "Al", "Al", "Al", "Al", "Al", "Al", "Al", "Al", "Al", "Al", "Al", "Al", "Al", "Al", "Al", "Al", "Al", "Al", "Al", "Al", "Al", "Al", "Al", "Al", "Al", "Al", "Al", "Al", "Al", "Al", "Al", "Al", "Al", "Al", "Al", "Al", "Al", "Al", "Al", "Al", "Al", "Al", "Al", "Al", "Al", "Al", "Al", "Al", "Al", "Al", "Al", "Al", "Al", "Al", "Al", "Al", "Al", "Al", "Al", "Al", "H"], "cell": [[8.470856, 0.0, 0.0], [0.0, 8.470856, 0.0], [0.0, -1.976533, 22.169873]], "positions": [[0.697474, 6.223121, 17.334309], [2.109238, 0.172203, 16.876337], [0.696358, 1.941548, 18.605238], [2.108712, 4.375029, 19.006886], [0.697501, -1.674799, 19.913752], [2.109368, 0.605474, 20.5505], [0.696625, 2.995735, 21.171432], [2.108762, 5.319115, 21.761404], [0.696524, 1.188958, 0.422371], [2.107502, 3.517959, 1.004734], [0.695217, 5.898397, 1.638686], [2.107993, 8.177524, 2.263101], [0.706284, 2.126372, 3.176515], [2.104038, 4.561181, 3.580518], [0.686275, 6.336247, 5.330495], [2.113527, 0.25241, 4.850846], [0.696514, 2.57374, 16.027491], [2.109443, 4.86709, 15.407035], [0.697653, -1.209748, 14.762592], [2.108904, 1.109045, 14.120542], [0.697866, 3.470792, 13.385736], [2.110533, 5.832387, 12.774262], [0.698433, -0.286284, 12.101657], [2.108099, 2.054976, 11.439052], [0.698111, 4.435194, 10.762754], [2.108188, 6.775479, 10.106937], [0.697868, 0.654993, 9.427105], [2.10989, 3.010855, 8.805314], [0.68429, 5.395529, 8.099692], [2.106561, 7.687286, 7.44405], [0.700937, 1.621033, 6.789685], [2.049587, 3.953466, 6.188613], [3.521073, 6.224529, 17.335005], [4.932909, 0.172203, 16.876337], [3.521073, 1.943891, 18.601086], [4.933435, 4.375029, 19.006886], [3.521073, -1.676829, 19.913242], [4.932779, 0.605474, 20.5505], [3.521073, 2.997164, 21.169254], [4.933385, 5.319115, 21.761404], [3.521073, 1.191038, 0.420203], [4.934644, 3.517959, 1.004734], [3.521073, 5.898338, 1.633905], [4.934153, 8.177524, 2.263101], [3.521073, 2.10878, 3.119275], [4.938108, 4.561181, 3.580518], [3.521073, 6.291441, 5.344775], [4.92862, 0.25241, 4.850846], [3.521073, 2.570153, 16.020708], [4.932704, 4.86709, 15.407035], [3.521073, -1.210518, 14.765012], [4.933243, 1.109045, 14.120542], [3.521073, 3.474804, 13.380474], [4.931614, 5.832387, 12.774262], [3.521073, -0.284373, 12.106049], [4.934047, 2.054976, 11.439052], [3.521073, 4.435157, 10.750913], [4.933959, 6.775479, 10.106937], [3.521073, 0.641686, 9.44052], [4.932257, 3.010855, 8.805314], [3.521073, 5.364805, 8.079642], [4.935586, 7.687286, 7.44405], [3.521073, 1.576861, 6.82074], [4.99256, 3.953466, 6.188613], [6.344673, 6.223121, 17.334309], [7.756501, 0.173295, 16.877021], [6.345789, 1.941548, 18.605238], [7.756501, 4.374509, 19.004667], [6.344645, -1.674799, 19.913752], [7.756501, 0.606987, 20.556914], [6.345522, 2.995735, 21.171432], [7.756501, 5.319457, 21.760664], [6.345622, 1.188958, 0.422371], [7.756501, 3.513783, 1.018665], [6.346929, 5.898397, 1.638686], [7.756501, 8.182508, 2.269761], [6.335862, 2.126372, 3.176515], [7.756501, 4.554572, 3.595206], [6.355872, 6.336247, 5.330495], [7.756501, 0.28486, 4.850382], [6.345632, 2.57374, 16.027491], [7.756501, 4.867807, 15.405209], [6.344494, -1.209748, 14.762592], [7.756501, 1.110311, 14.123138], [6.34428, 3.470792, 13.385736], [7.756501, 5.830873, 12.772897], [6.343713, -0.286284, 12.101657], [7.756501, 2.050909, 11.438956], [6.344035, 4.435194, 10.762754], [7.756501, 6.781708, 10.107411], [6.344279, 0.654993, 9.427105], [7.756501, 3.01437, 8.816856], [6.357856, 5.395529, 8.099692], [7.756501, 7.710787, 7.436746], [6.341209, 1.621033, 6.789685], [7.756501, 3.92797, 6.182539], [3.521073, 2.972306, 5.648767]]}}, {"cell": "Σ9(221) tilt boundary with one H", "site": "interstitial, with like sites only 2.81 Å apart, 3 neighbours at 1.80–1.88 Å and the next at 2.64", "energy_from_the_grain_eV": -0.307, "k_mesh": [6, 6, 2], "energy_eV": -51889.38840199693, "stress_GPa": [[0.5477, -0.0, -0.0], [-0.0, 0.2958, 0.0353], [-0.0, 0.0353, -0.222]], "total_site_moment_bohr_magnetons": 0.0, "start_made_by": "relaxation in the learned potential PET-OMat", "start_angstrom": {"symbols": ["Al", "Al", "Al", "Al", "Al", "Al", "Al", "Al", "Al", "Al", "Al", "Al", "Al", "Al", "Al", "Al", "Al", "Al", "Al", "Al", "Al", "Al", "Al", "Al", "Al", "Al", "Al", "Al", "Al", "Al", "Al", "Al", "Al", "Al", "Al", "Al", "Al", "Al", "Al", "Al", "Al", "Al", "Al", "Al", "Al", "Al", "Al", "Al", "Al", "Al", "Al", "Al", "Al", "Al", "Al", "Al", "Al", "Al", "Al", "Al", "Al", "Al", "Al", "Al", "Al", "Al", "Al", "Al", "Al", "Al", "Al", "Al", "Al", "Al", "Al", "Al", "Al", "Al", "Al", "Al", "Al", "Al", "Al", "Al", "Al", "Al", "Al", "Al", "Al", "Al", "Al", "Al", "Al", "Al", "Al", "Al", "H"], "cell": [[8.470856, 0.0, 0.0], [0.0, 8.470856, 0.0], [0.0, -1.976533, 22.169873]], "positions": [[0.651923, 6.256876, 17.36569], [2.109264, 0.330569, 16.720338], [0.697305, 1.851742, 18.62154], [2.109264, 4.306016, 18.918627], [0.688426, -1.815743, 19.987635], [2.109264, 0.496972, 20.576561], [0.698338, 2.900312, 21.172004], [2.109264, 5.198949, 21.809414], [0.698867, 1.087436, 0.462886], [2.109264, 3.426188, 1.027822], [0.695684, 5.799371, 1.662232], [2.109264, 8.075926, 2.319163], [0.698436, 2.06485, 3.170787], [2.109264, 4.485173, 3.612365], [0.697452, 6.32936, 5.293359], [2.109264, 0.283432, 4.882443], [0.690374, 2.700895, 16.072283], [2.109264, 4.973454, 15.43875], [0.699824, -1.138155, 14.779496], [2.109264, 1.227229, 14.10325], [0.698107, 3.55547, 13.399575], [2.109264, 5.906766, 12.791159], [0.698535, -0.214729, 12.119631], [2.109264, 2.122129, 11.446503], [0.698466, 4.495387, 10.771028], [2.109264, 6.835053, 10.119152], [0.69735, 0.706767, 9.436096], [2.109264, 3.062401, 8.829911], [0.697426, 5.429345, 8.097226], [2.109264, 7.73373, 7.444007], [0.697066, 1.660875, 6.805868], [2.109264, 3.96286, 6.204289], [3.566606, 6.256876, 17.36569], [4.939157, 0.211298, 16.814109], [3.521223, 1.851742, 18.62154], [4.936584, 4.286953, 18.967572], [3.530103, -1.815743, 19.987635], [4.930312, 0.496914, 20.5764], [3.520191, 2.900312, 21.172004], [4.939828, 5.203858, 21.804124], [3.519661, 1.087436, 0.462886], [4.932404, 3.424033, 1.026789], [3.522845, 5.799371, 1.662232], [4.933176, 8.079284, 2.316439], [3.520092, 2.06485, 3.170787], [4.932445, 4.481364, 3.612804], [3.521077, 6.32936, 5.293359], [4.933068, 0.283064, 4.881242], [3.528155, 2.700895, 16.072283], [4.944472, 4.938937, 15.390428], [3.518704, -1.138155, 14.779496], [4.930615, 1.197175, 14.139025], [3.520421, 3.55547, 13.399575], [4.931356, 5.904432, 12.77286], [3.519994, -0.214729, 12.119631], [4.931768, 2.117999, 11.454461], [3.520062, 4.495387, 10.771028], [4.932413, 6.837427, 10.115223], [3.521179, 0.706767, 9.436096], [4.933025, 3.062215, 8.833752], [3.521103, 5.429345, 8.097226], [4.932905, 7.734023, 7.442563], [3.521463, 1.660875, 6.805868], [4.93312, 3.963317, 6.205672], [6.344692, 6.249423, 17.352629], [7.750227, 0.211298, 16.814109], [6.344692, 1.850014, 18.628078], [7.7528, 4.286953, 18.967572], [6.344692, -1.798322, 19.957902], [7.759073, 0.496914, 20.5764], [6.344692, 2.893074, 21.181042], [7.749557, 5.203858, 21.804124], [6.344692, 1.085407, 0.455112], [7.756981, 3.424033, 1.026789], [6.344692, 5.799513, 1.667242], [7.756209, 8.079284, 2.316439], [6.344692, 2.06248, 3.166533], [7.756939, 4.481364, 3.612804], [6.344692, 6.328787, 5.291915], [7.756316, 0.283064, 4.881242], [6.344692, 2.6521, 16.075319], [7.744913, 4.938937, 15.390428], [6.344692, -1.147829, 14.757185], [7.758769, 1.197175, 14.139025], [6.344692, 3.541601, 13.39773], [7.758029, 5.904432, 12.77286], [6.344692, -0.212502, 12.119572], [7.757616, 2.117999, 11.454461], [6.344692, 4.495257, 10.772143], [7.756972, 6.837427, 10.115223], [6.344692, 0.707458, 9.435692], [7.756359, 3.062215, 8.833752], [6.344692, 5.429614, 8.098247], [7.75648, 7.734023, 7.442563], [6.344692, 1.660855, 6.806], [7.756264, 3.963317, 6.205672], [2.109264, -1.115677, 17.815623]]}, "relaxed_by_dft_angstrom": {"symbols": ["Al", "Al", "Al", "Al", "Al", "Al", "Al", "Al", "Al", "Al", "Al", "Al", "Al", "Al", "Al", "Al", "Al", "Al", "Al", "Al", "Al", "Al", "Al", "Al", "Al", "Al", "Al", "Al", "Al", "Al", "Al", "Al", "Al", "Al", "Al", "Al", "Al", "Al", "Al", "Al", "Al", "Al", "Al", "Al", "Al", "Al", "Al", "Al", "Al", "Al", "Al", "Al", "Al", "Al", "Al", "Al", "Al", "Al", "Al", "Al", "Al", "Al", "Al", "Al", "Al", "Al", "Al", "Al", "Al", "Al", "Al", "Al", "Al", "Al", "Al", "Al", "Al", "Al", "Al", "Al", "Al", "Al", "Al", "Al", "Al", "Al", "Al", "Al", "Al", "Al", "Al", "Al", "Al", "Al", "Al", "Al", "H"], "cell": [[8.470856, 0.0, 0.0], [0.0, 8.470856, 0.0], [0.0, -1.976533, 22.169873]], "positions": [[0.649522, 6.262406, 17.352326], [2.109264, 0.296574, 16.779217], [0.697254, 1.870985, 18.623751], [2.109264, 4.314564, 18.9274], [0.686005, -1.803579, 19.98352], [2.109264, 0.503007, 20.574179], [0.698655, 2.910485, 21.168338], [2.109264, 5.209497, 21.802121], [0.697029, 1.087261, 0.461815], [2.109264, 3.42511, 1.022208], [0.696726, 5.796919, 1.651185], [2.109264, 8.071711, 2.317141], [0.698317, 2.061987, 3.168966], [2.109264, 4.49093, 3.609507], [0.697303, 6.335346, 5.309641], [2.109264, 0.289883, 4.877618], [0.691789, 2.672166, 16.070969], [2.109264, 4.95024, 15.439009], [0.695851, -1.141021, 14.768169], [2.109264, 1.205872, 14.116565], [0.697284, 3.545108, 13.400947], [2.109264, 5.899909, 12.792577], [0.696841, -0.22113, 12.109588], [2.109264, 2.116657, 11.448257], [0.699596, 4.496503, 10.774806], [2.109264, 6.83284, 10.113644], [0.697664, 0.709038, 9.435288], [2.109264, 3.067086, 8.829334], [0.698029, 5.429806, 8.095169], [2.109264, 7.739645, 7.446216], [0.697136, 1.66104, 6.804376], [2.109264, 3.959151, 6.201543], [3.569006, 6.262406, 17.352326], [4.938814, 0.216142, 16.838175], [3.521275, 1.870985, 18.623751], [4.939074, 4.297576, 18.964885], [3.532524, -1.803579, 19.98352], [4.931501, 0.504957, 20.571576], [3.519873, 2.910485, 21.168338], [4.936791, 5.211354, 21.796731], [3.521499, 1.087261, 0.461815], [4.932043, 3.42487, 1.021345], [3.521803, 5.796919, 1.651185], [4.933159, 8.074697, 2.313904], [3.520211, 2.061987, 3.168966], [4.932343, 4.488395, 3.611515], [3.521225, 6.335346, 5.309641], [4.932769, 0.287962, 4.874957], [3.526739, 2.672166, 16.070969], [4.942804, 4.925932, 15.399306], [3.522677, -1.141021, 14.768169], [4.93351, 1.190646, 14.136051], [3.521244, 3.545108, 13.400947], [4.932377, 5.899099, 12.777139], [3.521687, -0.22113, 12.109588], [4.931453, 2.118017, 11.453386], [3.518933, 4.496503, 10.774806], [4.932361, 6.835789, 10.108183], [3.520865, 0.709038, 9.435288], [4.932085, 3.065845, 8.83359], [3.520499, 5.429806, 8.095169], [4.933692, 7.738043, 7.441422], [3.521392, 1.66104, 6.804376], [4.932559, 3.961365, 6.206242], [6.344692, 6.258579, 17.34569], [7.750571, 0.216142, 16.838175], [6.344692, 1.86095, 18.628266], [7.750311, 4.297576, 18.964885], [6.344692, -1.789128, 19.955651], [7.757884, 0.504957, 20.571576], [6.344692, 2.903732, 21.176825], [7.752594, 5.211354, 21.796731], [6.344692, 1.087623, 0.456195], [7.757341, 3.42487, 1.021345], [6.344692, 5.79738, 1.657592], [7.756225, 8.074697, 2.313904], [6.344692, 2.059964, 3.164892], [7.757041, 4.488395, 3.611515], [6.344692, 6.338398, 5.31041], [7.756616, 0.287962, 4.874957], [6.344692, 2.644519, 16.075418], [7.746581, 4.925932, 15.399306], [6.344692, -1.148123, 14.75756], [7.755874, 1.190646, 14.136051], [6.344692, 3.539232, 13.398601], [7.757007, 5.899099, 12.777139], [6.344692, -0.216874, 12.110679], [7.757931, 2.118017, 11.453386], [6.344692, 4.496876, 10.775362], [7.757024, 6.835789, 10.108183], [6.344692, 0.70868, 9.433226], [7.757299, 3.065845, 8.83359], [6.344692, 5.429107, 8.097355], [7.755693, 7.738043, 7.441422], [6.344692, 1.660532, 6.801579], [7.756826, 3.961365, 6.206242], [2.109264, -1.139337, 17.866955]]}}, {"cell": "Σ9(221) tilt boundary with one H", "site": "interstitial, with like sites only 2.81 Å apart, 3 neighbours at 1.89–1.91 Å and the next at 2.53", "energy_from_the_grain_eV": -0.167, "k_mesh": [6, 6, 2], "energy_eV": -51889.24690957765, "stress_GPa": [[0.5698, -0.0, -0.0], [-0.0, 0.2838, -0.0483], [-0.0, -0.0483, -0.2786]], "total_site_moment_bohr_magnetons": 0.0, "start_made_by": "relaxation in the learned potential PET-OMat", "start_angstrom": {"symbols": ["Al", "Al", "Al", "Al", "Al", "Al", "Al", "Al", "Al", "Al", "Al", "Al", "Al", "Al", "Al", "Al", "Al", "Al", "Al", "Al", "Al", "Al", "Al", "Al", "Al", "Al", "Al", "Al", "Al", "Al", "Al", "Al", "Al", "Al", "Al", "Al", "Al", "Al", "Al", "Al", "Al", "Al", "Al", "Al", "Al", "Al", "Al", "Al", "Al", "Al", "Al", "Al", "Al", "Al", "Al", "Al", "Al", "Al", "Al", "Al", "Al", "Al", "Al", "Al", "Al", "Al", "Al", "Al", "Al", "Al", "Al", "Al", "Al", "Al", "Al", "Al", "Al", "Al", "Al", "Al", "Al", "Al", "Al", "Al", "Al", "Al", "Al", "Al", "Al", "Al", "Al", "Al", "Al", "Al", "Al", "Al", "H"], "cell": [[8.470856, 0.0, 0.0], [0.0, 8.470856, 0.0], [0.0, -1.976533, 22.169873]], "positions": [[0.707152, 6.251576, 17.336192], [2.099659, 0.206189, 16.799415], [0.705734, 1.879659, 18.620893], [2.076931, 4.307322, 19.028767], [0.696699, -1.745318, 19.933782], [2.104413, 0.538351, 20.583529], [0.689769, 2.931038, 21.188442], [2.106398, 5.257595, 21.78788], [0.697466, 1.126519, 0.44779], [2.113881, 3.464392, 1.021016], [0.696757, 5.840923, 1.651852], [2.111477, 8.116027, 2.297314], [0.70069, 2.09028, 3.172179], [2.111386, 4.51928, 3.598677], [0.697388, 6.324761, 5.302261], [2.109166, 0.276818, 4.867358], [0.701718, 2.640698, 16.060362], [2.110109, 4.922698, 15.383073], [0.692671, -1.175134, 14.744335], [2.105849, 1.161776, 14.113536], [0.696461, 3.51134, 13.391601], [2.107096, 5.870888, 12.761544], [0.69558, -0.243558, 12.097813], [2.108388, 2.090414, 11.43733], [0.697482, 4.466463, 10.759371], [2.109461, 6.81017, 10.099262], [0.69723, 0.684951, 9.421488], [2.10905, 3.041374, 8.817134], [0.697414, 5.407137, 8.083423], [2.109046, 7.718628, 7.433003], [0.697483, 1.644765, 6.793264], [2.108702, 3.943262, 6.184253], [3.521073, 6.270196, 17.347631], [4.942487, 0.206189, 16.799415], [3.521073, 1.816902, 18.611973], [4.965216, 4.307322, 19.028767], [3.521073, -1.741165, 19.949697], [4.937733, 0.538351, 20.583529], [3.521073, 2.95533, 21.118186], [4.935748, 5.257595, 21.78788], [3.521073, 1.128738, 0.451084], [4.928265, 3.464392, 1.021016], [3.521073, 5.832831, 1.629718], [4.930669, 8.116027, 2.297314], [3.521073, 2.091504, 3.180403], [4.93076, 4.51928, 3.598677], [3.521073, 6.325451, 5.303188], [4.932981, 0.276818, 4.867358], [3.521073, 2.624012, 16.037122], [4.932037, 4.922698, 15.383073], [3.521073, -1.1713, 14.742048], [4.936297, 1.161776, 14.113536], [3.521073, 3.510797, 13.379827], [4.935051, 5.870888, 12.761544], [3.521073, -0.243822, 12.097933], [4.933759, 2.090414, 11.43733], [3.521073, 4.468552, 10.756655], [4.932685, 6.81017, 10.099262], [3.521073, 0.685571, 9.421419], [4.933096, 3.041374, 8.817134], [3.521073, 5.407268, 8.081944], [4.9331, 7.718628, 7.433003], [3.521073, 1.64535, 6.793496], [4.933444, 3.943262, 6.184253], [6.334994, 6.251576, 17.336192], [7.756501, 0.200016, 16.834615], [6.336412, 1.879659, 18.620893], [7.756501, 4.322092, 18.942982], [6.345448, -1.745318, 19.933782], [7.756501, 0.542596, 20.573719], [6.352377, 2.931038, 21.188442], [7.756501, 5.255319, 21.774034], [6.34468, 1.126519, 0.44779], [7.756501, 3.453164, 1.031505], [6.345389, 5.840923, 1.651852], [7.756501, 8.119338, 2.296217], [6.341456, 2.09028, 3.172179], [7.756501, 4.513879, 3.599487], [6.344758, 6.324761, 5.302261], [7.756501, 0.277048, 4.867085], [6.340428, 2.640698, 16.060362], [7.756501, 4.915832, 15.402647], [6.349476, -1.175134, 14.744335], [7.756501, 1.162868, 14.129367], [6.345686, 3.51134, 13.391601], [7.756501, 5.868437, 12.763404], [6.346567, -0.243558, 12.097813], [7.756501, 2.090774, 11.440112], [6.344665, 4.466463, 10.759371], [7.756501, 6.809043, 10.100495], [6.344916, 0.684951, 9.421488], [7.756501, 3.040396, 8.817527], [6.344732, 5.407137, 8.083423], [7.756501, 7.7184, 7.433242], [6.344663, 1.644765, 6.793264], [7.756501, 3.943113, 6.184906], [3.521073, 4.439021, 17.811757]]}, "relaxed_by_dft_angstrom": {"symbols": ["Al", "Al", "Al", "Al", "Al", "Al", "Al", "Al", "Al", "Al", "Al", "Al", "Al", "Al", "Al", "Al", "Al", "Al", "Al", "Al", "Al", "Al", "Al", "Al", "Al", "Al", "Al", "Al", "Al", "Al", "Al", "Al", "Al", "Al", "Al", "Al", "Al", "Al", "Al", "Al", "Al", "Al", "Al", "Al", "Al", "Al", "Al", "Al", "Al", "Al", "Al", "Al", "Al", "Al", "Al", "Al", "Al", "Al", "Al", "Al", "Al", "Al", "Al", "Al", "Al", "Al", "Al", "Al", "Al", "Al", "Al", "Al", "Al", "Al", "Al", "Al", "Al", "Al", "Al", "Al", "Al", "Al", "Al", "Al", "Al", "Al", "Al", "Al", "Al", "Al", "Al", "Al", "Al", "Al", "Al", "Al", "H"], "cell": [[8.470856, 0.0, 0.0], [0.0, 8.470856, 0.0], [0.0, -1.976533, 22.169873]], "positions": [[0.700688, 6.246832, 17.336798], [2.106299, 0.20279, 16.831977], [0.704821, 1.900677, 18.614516], [2.091681, 4.32994, 19.033438], [0.692535, -1.740082, 19.938818], [2.102412, 0.536809, 20.569208], [0.69147, 2.940948, 21.182289], [2.106674, 5.261239, 21.790243], [0.695329, 1.128601, 0.448127], [2.111783, 3.46065, 1.019201], [0.695997, 5.844745, 1.648311], [2.109922, 8.120243, 2.300752], [0.700119, 2.084898, 3.173201], [2.108142, 4.520001, 3.595836], [0.697794, 6.327693, 5.312573], [2.110825, 0.28085, 4.869408], [0.699794, 2.620895, 16.046185], [2.10228, 4.908038, 15.380114], [0.694329, -1.17139, 14.748507], [2.105048, 1.154051, 14.112548], [0.695021, 3.512694, 13.382869], [2.109432, 5.873621, 12.764618], [0.696806, -0.247293, 12.093317], [2.108829, 2.088809, 11.436013], [0.698171, 4.468876, 10.758632], [2.109691, 6.809619, 10.095786], [0.696161, 0.684705, 9.420758], [2.109177, 3.043572, 8.817963], [0.697478, 5.405143, 8.080333], [2.108695, 7.717847, 7.434113], [0.696343, 1.64399, 6.792982], [2.109336, 3.939113, 6.181041], [3.521073, 6.259214, 17.335404], [4.935847, 0.20279, 16.831977], [3.521073, 1.847188, 18.617377], [4.950465, 4.32994, 19.033438], [3.521073, -1.742455, 19.941486], [4.939734, 0.536809, 20.569208], [3.521073, 2.940283, 21.15452], [4.935472, 5.261239, 21.790243], [3.521073, 1.12461, 0.444414], [4.930363, 3.46065, 1.019201], [3.521073, 5.842032, 1.639886], [4.932224, 8.120243, 2.300752], [3.521073, 2.087058, 3.174422], [4.934004, 4.520001, 3.595836], [3.521073, 6.330472, 5.305148], [4.931322, 0.28085, 4.869408], [3.521073, 2.601747, 16.028637], [4.939867, 4.908038, 15.380114], [3.521073, -1.173713, 14.749811], [4.937099, 1.154051, 14.112548], [3.521073, 3.509491, 13.376291], [4.932714, 5.873621, 12.764618], [3.521073, -0.247327, 12.093629], [4.933318, 2.088809, 11.436013], [3.521073, 4.470756, 10.757217], [4.932455, 6.809619, 10.095786], [3.521073, 0.686223, 9.421886], [4.93297, 3.043572, 8.817963], [3.521073, 5.406298, 8.078091], [4.933451, 7.717847, 7.434113], [3.521073, 1.641774, 6.79676], [4.932811, 3.939113, 6.181041], [6.341458, 6.246832, 17.336798], [7.756501, 0.198695, 16.855871], [6.337325, 1.900677, 18.614516], [7.756501, 4.331033, 18.968995], [6.349612, -1.740082, 19.938818], [7.756501, 0.548831, 20.565431], [6.350676, 2.940948, 21.182289], [7.756501, 5.259955, 21.778359], [6.346817, 1.128601, 0.448127], [7.756501, 3.461457, 1.023453], [6.346149, 5.844745, 1.648311], [7.756501, 8.123336, 2.298294], [6.342027, 2.084898, 3.173201], [7.756501, 4.513234, 3.598], [6.344352, 6.327693, 5.312573], [7.756501, 0.27916, 4.867651], [6.342352, 2.620895, 16.046185], [7.756501, 4.908172, 15.39959], [6.347817, -1.17139, 14.748507], [7.756501, 1.157596, 14.12235], [6.347125, 3.512694, 13.382869], [7.756501, 5.873474, 12.76383], [6.34534, -0.247293, 12.093317], [7.756501, 2.088278, 11.435907], [6.343975, 4.468876, 10.758632], [7.756501, 6.806355, 10.097049], [6.345985, 0.684705, 9.420758], [7.756501, 3.042698, 8.816328], [6.344668, 5.405143, 8.080333], [7.756501, 7.718752, 7.435031], [6.345803, 1.64399, 6.792982], [7.756501, 3.940856, 6.183032], [3.521073, 4.406335, 17.796607]]}}, {"cell": "Σ9(221) tilt boundary with one H", "site": "in place of one Al, with the grains slid, 2 neighbours at 1.75 Å and the next at 2.97", "energy_from_the_grain_eV": 0.132, "k_mesh": [6, 6, 2], "energy_eV": -51348.53894434821, "stress_GPa": [[0.7724, -0.0, -0.0], [-0.0, 0.657, -0.0364], [-0.0, -0.0364, -0.0051]], "total_site_moment_bohr_magnetons": 0.0, "start_made_by": "relaxation in the learned potential PET-OMat", "start_angstrom": {"symbols": ["Al", "Al", "Al", "Al", "Al", "Al", "Al", "Al", "Al", "Al", "Al", "Al", "Al", "Al", "Al", "Al", "Al", "Al", "Al", "Al", "Al", "Al", "Al", "Al", "Al", "Al", "Al", "Al", "Al", "Al", "Al", "Al", "Al", "Al", "Al", "Al", "Al", "Al", "Al", "Al", "Al", "Al", "Al", "Al", "Al", "Al", "Al", "Al", "Al", "Al", "Al", "Al", "Al", "Al", "Al", "Al", "Al", "Al", "Al", "Al", "Al", "Al", "Al", "Al", "Al", "Al", "Al", "H", "Al", "Al", "Al", "Al", "Al", "Al", "Al", "Al", "Al", "Al", "Al", "Al", "Al", "Al", "Al", "Al", "Al", "Al", "Al", "Al", "Al", "Al", "Al", "Al", "Al", "Al", "Al", "Al"], "cell": [[8.470856, 0.0, 0.0], [0.0, 8.470856, 0.0], [0.0, -1.976533, 22.169873]], "positions": [[0.662432, 6.213413, 17.322544], [2.091572, 0.240981, 17.530509], [0.689027, 2.789615, 18.503276], [2.137034, 4.959345, 19.241755], [0.676965, -1.129128, 19.797461], [2.090378, 1.206934, 20.362806], [0.684392, 3.59416, 21.194413], [2.103855, 5.9169, 21.82266], [0.693232, 1.814851, 0.253495], [2.101845, 4.086329, 0.898194], [0.696853, 6.472441, 1.824699], [2.107386, 8.921393, 2.202185], [0.694069, 2.233258, 3.871513], [2.10823, 4.666361, 3.494568], [0.69905, 6.018712, 5.46227], [2.110096, -0.170616, 4.78276], [0.6969, 2.106225, 15.95439], [2.105302, 4.547377, 15.560251], [0.705645, -1.521212, 14.724427], [2.111777, 0.755581, 14.028066], [0.698491, 3.171271, 13.405459], [2.103175, 5.482739, 12.770863], [0.697587, -0.630879, 12.017786], [2.109303, 1.748637, 11.413107], [0.695653, 4.083488, 10.735858], [2.109363, 6.418589, 10.073521], [0.698126, 0.349926, 9.400646], [2.109034, 2.68013, 8.719236], [0.697897, 5.026922, 8.058965], [2.109699, 7.402316, 7.456098], [0.696946, 1.270897, 6.700749], [2.109111, 3.593609, 6.063106], [3.521546, 6.320655, 17.241933], [4.951521, 0.240981, 17.530509], [3.521546, 2.630555, 18.534044], [4.906059, 4.959345, 19.241755], [3.521546, -1.100702, 19.807485], [4.952715, 1.206934, 20.362806], [3.521546, 3.576726, 21.226119], [4.939238, 5.9169, 21.82266], [3.521546, 1.815026, 0.246892], [4.941248, 4.086329, 0.898194], [3.521546, 6.482015, 1.835017], [4.935707, 8.921393, 2.202185], [3.521546, 2.239111, 3.876749], [4.934862, 4.666361, 3.494568], [3.521546, 6.016148, 5.460008], [4.932997, -0.170616, 4.78276], [3.521546, 2.115357, 15.961648], [4.937791, 4.547377, 15.560251], [3.521546, -1.533847, 14.655409], [4.931316, 0.755581, 14.028066], [3.521546, 3.176167, 13.411701], [4.939918, 5.482739, 12.770863], [3.521546, -0.625348, 12.001807], [4.93379, 1.748637, 11.413107], [3.521546, 4.081609, 10.736786], [4.933729, 6.418589, 10.073521], [3.521546, 0.351931, 9.395437], [4.934059, 2.68013, 8.719236], [3.521546, 5.026387, 8.060021], [4.933394, 7.402316, 7.456098], [3.521546, 1.272193, 6.701505], [4.933982, 3.593609, 6.063106], [6.380661, 6.213413, 17.322544], [7.756974, 0.279824, 17.575834], [6.354066, 2.789615, 18.503276], [7.756974, 3.836043, 18.364118], [6.366128, -1.129128, 19.797461], [7.756974, 1.265172, 20.349687], [6.358701, 3.59416, 21.194413], [7.756974, 5.910979, 21.75761], [6.349861, 1.814851, 0.253495], [7.756974, 4.079853, 0.920773], [6.34624, 6.472441, 1.824699], [7.756974, 8.89775, 2.173238], [6.349024, 2.233258, 3.871513], [7.756974, 4.665335, 3.508686], [6.344043, 6.018712, 5.46227], [7.756974, -0.170823, 4.769466], [6.346192, 2.106225, 15.95439], [7.756974, 4.565222, 15.512272], [6.337448, -1.521212, 14.724427], [7.756974, 0.750749, 14.022132], [6.344602, 3.171271, 13.405459], [7.756974, 5.492988, 12.777916], [6.345506, -0.630879, 12.017786], [7.756974, 1.747291, 11.410802], [6.34744, 4.083488, 10.735858], [7.756974, 6.420349, 10.072082], [6.344967, 0.349926, 9.400646], [7.756974, 2.678996, 8.720467], [6.345195, 5.026922, 8.058965], [7.756974, 7.404162, 7.45369], [6.346146, 1.270897, 6.700749], [7.756974, 3.59312, 6.068206]]}, "relaxed_by_dft_angstrom": {"symbols": ["Al", "Al", "Al", "Al", "Al", "Al", "Al", "Al", "Al", "Al", "Al", "Al", "Al", "Al", "Al", "Al", "Al", "Al", "Al", "Al", "Al", "Al", "Al", "Al", "Al", "Al", "Al", "Al", "Al", "Al", "Al", "Al", "Al", "Al", "Al", "Al", "Al", "Al", "Al", "Al", "Al", "Al", "Al", "Al", "Al", "Al", "Al", "Al", "Al", "Al", "Al", "Al", "Al", "Al", "Al", "Al", "Al", "Al", "Al", "Al", "Al", "Al", "Al", "Al", "Al", "Al", "Al", "H", "Al", "Al", "Al", "Al", "Al", "Al", "Al", "Al", "Al", "Al", "Al", "Al", "Al", "Al", "Al", "Al", "Al", "Al", "Al", "Al", "Al", "Al", "Al", "Al", "Al", "Al", "Al", "Al"], "cell": [[8.470856, 0.0, 0.0], [0.0, 8.470856, 0.0], [0.0, -1.976533, 22.169873]], "positions": [[0.671294, 6.246447, 17.284404], [2.099822, 0.254559, 17.614111], [0.691207, 2.765901, 18.546799], [2.119754, 4.983688, 19.204017], [0.679898, -1.142021, 19.789585], [2.095253, 1.193525, 20.376945], [0.686961, 3.595119, 21.216889], [2.108731, 5.910258, 21.82063], [0.700334, 1.800027, 0.257616], [2.103057, 4.08777, 0.882765], [0.699191, 6.499008, 1.821346], [2.107856, 8.933565, 2.214184], [0.696028, 2.217527, 3.947045], [2.10936, 4.636871, 3.475195], [0.69829, 5.998501, 5.408799], [2.109217, -0.175568, 4.797656], [0.703451, 2.118099, 15.965107], [2.107412, 4.545818, 15.512897], [0.705874, -1.513443, 14.694722], [2.111184, 0.773057, 14.036905], [0.697559, 3.166905, 13.391338], [2.105198, 5.491044, 12.755731], [0.69628, -0.622086, 12.023795], [2.10797, 1.73863, 11.405843], [0.69641, 4.094643, 10.73125], [2.109038, 6.429296, 10.070076], [0.698673, 0.340286, 9.389771], [2.109147, 2.682844, 8.728437], [0.697797, 5.033009, 8.050089], [2.110176, 7.388268, 7.441165], [0.696742, 1.282928, 6.711449], [2.108986, 3.602056, 6.059811], [3.521546, 6.32255, 17.22504], [4.94327, 0.254559, 17.614111], [3.521546, 2.656645, 18.551807], [4.923338, 4.983688, 19.204017], [3.521546, -1.107119, 19.807045], [4.94784, 1.193525, 20.376945], [3.521546, 3.577261, 21.228103], [4.934362, 5.910258, 21.82063], [3.521546, 1.80498, 0.259169], [4.940036, 4.08777, 0.882765], [3.521546, 6.504874, 1.814599], [4.935237, 8.933565, 2.214184], [3.521546, 2.22311, 3.940929], [4.933733, 4.636871, 3.475195], [3.521546, 5.995077, 5.409624], [4.933875, -0.175568, 4.797656], [3.521546, 2.129603, 15.966967], [4.935681, 4.545818, 15.512897], [3.521546, -1.517798, 14.64877], [4.931908, 0.773057, 14.036905], [3.521546, 3.172515, 13.393228], [4.937894, 5.491044, 12.755731], [3.521546, -0.619523, 12.01076], [4.935123, 1.73863, 11.405843], [3.521546, 4.09374, 10.732555], [4.934055, 6.429296, 10.070076], [3.521546, 0.34127, 9.386568], [4.933946, 2.682844, 8.728437], [3.521546, 5.032269, 8.050769], [4.932916, 7.388268, 7.441165], [3.521546, 1.284511, 6.708352], [4.934107, 3.602056, 6.059811], [6.371799, 6.246447, 17.284404], [7.756974, 0.280039, 17.650666], [6.351886, 2.765901, 18.546799], [7.756974, 3.790733, 18.362996], [6.363194, -1.142021, 19.789585], [7.756974, 1.221239, 20.371418], [6.356132, 3.595119, 21.216889], [7.756974, 5.897675, 21.75993], [6.342758, 1.800027, 0.257616], [7.756974, 4.075727, 0.903858], [6.343901, 6.499008, 1.821346], [7.756974, 8.908813, 2.188906], [6.347065, 2.217527, 3.947045], [7.756974, 4.634038, 3.485296], [6.344802, 5.998501, 5.408799], [7.756974, -0.175537, 4.788498], [6.339641, 2.118099, 15.965107], [7.756974, 4.555847, 15.489448], [6.337219, -1.513443, 14.694722], [7.756974, 0.766803, 14.042023], [6.345534, 3.166905, 13.391338], [7.756974, 5.496352, 12.762188], [6.346812, -0.622086, 12.023795], [7.756974, 1.737443, 11.407905], [6.346683, 4.094643, 10.73125], [7.756974, 6.432756, 10.069669], [6.34442, 0.340286, 9.389771], [7.756974, 2.680397, 8.732327], [6.345296, 5.033009, 8.050089], [7.756974, 7.389374, 7.438988], [6.346351, 1.282928, 6.711449], [7.756974, 3.603397, 6.06367]]}}, {"cell": "clean Σ5(100) twist boundary", "dft_version": "0.2.0", "k_mesh": [6, 6, 3], "energy_eV": -54036.166328164334, "stress_GPa": [[-0.0822, -0.0, -0.0], [-0.0, -0.0822, -0.0], [-0.0, -0.0, 0.0607]], "total_site_moment_bohr_magnetons": 0.0, "start_made_by": "relaxation in the learned potential PET-OMat", "start_angstrom": {"symbols": ["Al", "Al", "Al", "Al", "Al", "Al", "Al", "Al", "Al", "Al", "Al", "Al", "Al", "Al", "Al", "Al", "Al", "Al", "Al", "Al", "Al", "Al", "Al", "Al", "Al", "Al", "Al", "Al", "Al", "Al", "Al", "Al", "Al", "Al", "Al", "Al", "Al", "Al", "Al", "Al", "Al", "Al", "Al", "Al", "Al", "Al", "Al", "Al", "Al", "Al", "Al", "Al", "Al", "Al", "Al", "Al", "Al", "Al", "Al", "Al", "Al", "Al", "Al", "Al", "Al", "Al", "Al", "Al", "Al", "Al", "Al", "Al", "Al", "Al", "Al", "Al", "Al", "Al", "Al", "Al", "Al", "Al", "Al", "Al", "Al", "Al", "Al", "Al", "Al", "Al", "Al", "Al", "Al", "Al", "Al", "Al", "Al", "Al", "Al", "Al"], "cell": [[8.470856, -2.823619, 0.0], [2.823619, 8.470856, 0.0], [0.0, 0.0, 20.58118]], "positions": [[8.517348, 2.844556, 16.66995], [2.781932, 2.82742, 16.66995], [2.834589, 5.615518, 16.66995], [8.473259, -2.81125, 16.311256], [8.464691, 0.056458, 16.66995], [9.920621, 4.264508, 18.564726], [4.254542, 4.212245, 18.564726], [7.044739, 1.459731, 18.564726], [1.37866, 1.407468, 18.564726], [9.885069, 1.424179, 18.669781], [8.473259, -2.81125, 0.010575], [8.441166, 0.01329, 0.010575], [8.47418, 2.868081, 0.010575], [2.8251, 2.803895, 0.010575], [2.858114, 5.658686, 0.010575], [1.37866, 1.407468, 2.037605], [9.885069, 1.424179, 1.93255], [9.920621, 4.264508, 2.037605], [4.254542, 4.212245, 2.037605], [7.044739, 1.459731, 2.037605], [2.781932, 2.82742, 3.932381], [2.834589, 5.615518, 3.932381], [5.64964, 2.835988, 4.291075], [8.464691, 0.056458, 3.932381], [8.517348, 2.844556, 3.932381], [3.141691, 6.536823, 14.222971], [8.15759, -0.864847, 14.222971], [7.596043, 3.151658, 14.222971], [9.885069, 1.424179, 14.581665], [3.703238, 2.520319, 14.222971], [7.943236, 1.160232, 12.328196], [1.678159, 2.305965, 12.328196], [9.621122, 3.366012, 12.328196], [3.356045, 4.511744, 12.328196], [5.64964, 2.835988, 12.22314], [9.885069, 1.424179, 10.301166], [3.654588, 2.527399, 10.301166], [3.13461, 6.488174, 10.301166], [8.16467, -0.816198, 10.301166], [7.644692, 3.144577, 10.301166], [3.356045, 4.511744, 8.274135], [8.473259, -2.81125, 8.379191], [7.943236, 1.160232, 8.274135], [1.678159, 2.305965, 8.274135], [9.621122, 3.366012, 8.274135], [8.15759, -0.864847, 6.37936], [7.596043, 3.151658, 6.37936], [9.885069, 1.424179, 6.020666], [3.703238, 2.520319, 6.37936], [3.141691, 6.536823, 6.37936], [2.870111, 0.020937, 16.66995], [8.42917, 5.651039, 16.66995], [5.658208, -0.03172, 16.66995], [5.64964, 2.835988, 16.311256], [5.641073, 5.703696, 16.66995], [4.273384, 1.44089, 18.564726], [7.078161, -1.434993, 18.564726], [4.22112, 7.106969, 18.564726], [7.025897, 4.231086, 18.564726], [4.237831, -1.39944, 18.669781], [5.64964, 2.835988, 0.010575], [5.617548, 5.660528, 0.010575], [2.826943, 0.044462, 0.010575], [8.472338, 5.627514, 0.010575], [5.681733, 0.011448, 0.010575], [7.025897, 4.231086, 2.037605], [4.237831, -1.39944, 1.93255], [4.273384, 1.44089, 2.037605], [7.078161, -1.434993, 2.037605], [4.22112, 7.106969, 2.037605], [8.42917, 5.651039, 3.932381], [5.658208, -0.03172, 3.932381], [0.002403, 0.012369, 4.291075], [5.641073, 5.703696, 3.932381], [2.870111, 0.020937, 3.932381], [5.96531, 0.889586, 14.222971], [5.333971, 4.782391, 14.222971], [1.948805, 0.328039, 14.222971], [4.237831, -1.39944, 14.581665], [9.350475, 5.343937, 14.222971], [5.119617, 6.80747, 12.328196], [7.325396, 5.129583, 12.328196], [3.973885, 0.542393, 12.328196], [6.179664, -1.135494, 12.328196], [0.002403, 0.012369, 12.22314], [4.237831, -1.39944, 10.301166], [9.301826, 5.351018, 10.301166], [5.958229, 0.840936, 10.301166], [5.341052, 4.83104, 10.301166], [1.997455, 0.320958, 10.301166], [6.179664, -1.135494, 8.274135], [5.64964, 2.835988, 8.379191], [5.119617, 6.80747, 8.274135], [7.325396, 5.129583, 8.274135], [3.973885, 0.542393, 8.274135], [5.333971, 4.782391, 6.37936], [1.948805, 0.328039, 6.37936], [4.237831, -1.39944, 6.020666], [9.350475, 5.343937, 6.37936], [5.96531, 0.889586, 6.37936]]}, "relaxed_by_dft_angstrom": {"symbols": ["Al", "Al", "Al", "Al", "Al", "Al", "Al", "Al", "Al", "Al", "Al", "Al", "Al", "Al", "Al", "Al", "Al", "Al", "Al", "Al", "Al", "Al", "Al", "Al", "Al", "Al", "Al", "Al", "Al", "Al", "Al", "Al", "Al", "Al", "Al", "Al", "Al", "Al", "Al", "Al", "Al", "Al", "Al", "Al", "Al", "Al", "Al", "Al", "Al", "Al", "Al", "Al", "Al", "Al", "Al", "Al", "Al", "Al", "Al", "Al", "Al", "Al", "Al", "Al", "Al", "Al", "Al", "Al", "Al", "Al", "Al", "Al", "Al", "Al", "Al", "Al", "Al", "Al", "Al", "Al", "Al", "Al", "Al", "Al", "Al", "Al", "Al", "Al", "Al", "Al", "Al", "Al", "Al", "Al", "Al", "Al", "Al", "Al", "Al", "Al"], "cell": [[8.470856, -2.823619, 0.0], [2.823619, 8.470856, 0.0], [0.0, 0.0, 20.58118]], "positions": [[8.516892, 2.835387, 16.662314], [2.782389, 2.836589, 16.662314], [2.825421, 5.615974, 16.662314], [8.473259, -2.811249, 16.359196], [8.47386, 0.056002, 16.662314], [9.909725, 4.260943, 18.573908], [4.250977, 4.223141, 18.573908], [7.048304, 1.448835, 18.573908], [1.389556, 1.411033, 18.573908], [9.885068, 1.424179, 18.658242], [8.473259, -2.811249, 0.010576], [8.453695, 0.012795, 0.010576], [8.473685, 2.855552, 0.010576], [2.825596, 2.816424, 0.010576], [2.845586, 5.659181, 0.010576], [1.389556, 1.411033, 2.028423], [9.885068, 1.424179, 1.944089], [9.909725, 4.260943, 2.028423], [4.250977, 4.223141, 2.028423], [7.048304, 1.448835, 2.028423], [2.782389, 2.836589, 3.940017], [2.825421, 5.615974, 3.940017], [5.64964, 2.835988, 4.243135], [8.47386, 0.056002, 3.940017], [8.516892, 2.835387, 3.940017], [3.134082, 6.541959, 14.230607], [8.165199, -0.869983, 14.230607], [7.590907, 3.144048, 14.230607], [9.885068, 1.424179, 14.533725], [3.708374, 2.527928, 14.230607], [7.933846, 1.153654, 12.319013], [1.684737, 2.296575, 12.319013], [9.614544, 3.375401, 12.319013], [3.365435, 4.518322, 12.319013], [5.64964, 2.835988, 12.234679], [9.885068, 1.424179, 10.301166], [3.66171, 2.53772, 10.301166], [3.12429, 6.495295, 10.301166], [8.174991, -0.823319, 10.301166], [7.637571, 3.134256, 10.301166], [3.365435, 4.518322, 8.283318], [8.473259, -2.811249, 8.367652], [7.933846, 1.153654, 8.283318], [1.684737, 2.296575, 8.283318], [9.614544, 3.375401, 8.283318], [8.165199, -0.869983, 6.371724], [7.590907, 3.144048, 6.371724], [9.885068, 1.424179, 6.068606], [3.708374, 2.527928, 6.371724], [3.134082, 6.541959, 6.371724], [2.869654, 0.011768, 16.662314], [8.429627, 5.660208, 16.662314], [5.649039, -0.031263, 16.662314], [5.64964, 2.835988, 16.359196], [5.650242, 5.703239, 16.662314], [4.262487, 1.437325, 18.573908], [7.074596, -1.424096, 18.573908], [4.224685, 7.096072, 18.573908], [7.036793, 4.234651, 18.573908], [4.237831, -1.39944, 18.658242], [5.64964, 2.835988, 0.010576], [5.630077, 5.660033, 0.010576], [2.826447, 0.031933, 0.010576], [8.472833, 5.640043, 0.010576], [5.669204, 0.011943, 0.010576], [7.036793, 4.234651, 2.028423], [4.237831, -1.39944, 1.944089], [4.262487, 1.437325, 2.028423], [7.074596, -1.424096, 2.028423], [4.224685, 7.096072, 2.028423], [8.429627, 5.660208, 3.940017], [5.649039, -0.031263, 3.940017], [0.002403, 0.01237, 4.243135], [5.650242, 5.703239, 3.940017], [2.869654, 0.011768, 3.940017], [5.957701, 0.894722, 14.230607], [5.34158, 4.777254, 14.230607], [1.943669, 0.32043, 14.230607], [4.237831, -1.39944, 14.533725], [9.355611, 5.351546, 14.230607], [5.110227, 6.800892, 12.319013], [7.331974, 5.120194, 12.319013], [3.967307, 0.551783, 12.319013], [6.189053, -1.128916, 12.319013], [0.002403, 0.01237, 12.234679], [4.237831, -1.39944, 10.301166], [9.308947, 5.361338, 10.301166], [5.947909, 0.848057, 10.301166], [5.351372, 4.823919, 10.301166], [1.990334, 0.310638, 10.301166], [6.189053, -1.128916, 8.283318], [5.64964, 2.835988, 8.367652], [5.110227, 6.800892, 8.283318], [7.331974, 5.120194, 8.283318], [3.967307, 0.551783, 8.283318], [5.34158, 4.777254, 6.371724], [1.943669, 0.32043, 6.371724], [4.237831, -1.39944, 6.068606], [9.355611, 5.351546, 6.371724], [5.957701, 0.894722, 6.371724]]}}, {"cell": "Σ5(100) twist boundary with one H", "site": "interstitial, 4 neighbours at 1.92 Å and the next at 3.29", "energy_from_the_grain_eV": -0.35, "k_mesh": [6, 6, 3], "energy_eV": -54051.643365180265, "stress_GPa": [[-0.3142, 0.0794, -0.0], [0.0794, -0.1025, -0.0], [-0.0, -0.0, -0.1213]], "total_site_moment_bohr_magnetons": 0.0, "start_made_by": "relaxation in the learned potential PET-OMat", "start_angstrom": {"symbols": ["Al", "Al", "Al", "Al", "Al", "Al", "Al", "Al", "Al", "Al", "Al", "Al", "Al", "Al", "Al", "Al", "Al", "Al", "Al", "Al", "Al", "Al", "Al", "Al", "Al", "Al", "Al", "Al", "Al", "Al", "Al", "Al", "Al", "Al", "Al", "Al", "Al", "Al", "Al", "Al", "Al", "Al", "Al", "Al", "Al", "Al", "Al", "Al", "Al", "Al", "Al", "Al", "Al", "Al", "Al", "Al", "Al", "Al", "Al", "Al", "Al", "Al", "Al", "Al", "Al", "Al", "Al", "Al", "Al", "Al", "Al", "Al", "Al", "Al", "Al", "Al", "Al", "Al", "Al", "Al", "Al", "Al", "Al", "Al", "Al", "Al", "Al", "Al", "Al", "Al", "Al", "Al", "Al", "Al", "Al", "Al", "Al", "Al", "Al", "Al", "H"], "cell": [[8.470856, -2.823619, 0.0], [2.823619, 8.470856, 0.0], [0.0, 0.0, 20.58118]], "positions": [[8.493441, 2.840064, 16.678778], [2.783892, 2.85315, 16.664086], [2.765661, 5.638189, 16.68878], [8.464055, -2.810155, 16.366647], [8.479851, 0.058626, 16.666156], [9.894504, 4.265922, 18.614734], [4.253719, 4.237488, 18.563933], [7.042492, 1.445488, 18.586272], [1.395727, 1.410136, 18.575143], [9.870836, 1.422316, 18.679528], [8.481315, -2.808802, 0.017256], [8.455057, 0.012181, 0.025009], [8.469304, 2.854073, 0.037739], [2.828209, 2.820126, 0.014061], [2.847525, 5.660971, 0.016629], [1.392258, 1.413698, 2.033254], [9.889735, 1.42524, 1.954644], [9.91428, 4.263921, 2.039752], [4.25227, 4.226611, 2.031283], [7.048108, 1.451937, 2.040254], [2.785074, 2.838799, 3.944616], [2.829125, 5.617958, 3.94537], [5.650093, 2.838987, 4.247259], [8.476627, 0.059553, 3.946263], [8.519932, 2.838194, 3.946875], [3.074961, 6.566093, 14.212874], [8.170433, -0.869627, 14.235498], [7.613513, 3.133373, 14.222875], [9.879066, 1.434876, 14.535006], [3.718149, 2.541731, 14.237567], [7.937528, 1.147143, 12.315382], [1.692228, 2.299641, 12.32651], [9.601397, 3.3866, 12.28692], [3.372889, 4.531097, 12.337721], [5.660948, 2.825612, 12.222126], [9.892062, 1.423437, 10.303218], [3.662881, 2.541904, 10.306413], [3.126783, 6.49875, 10.303845], [8.178466, -0.817595, 10.295464], [7.641228, 3.130098, 10.282735], [3.367521, 4.521526, 8.28919], [8.478372, -2.808848, 8.36583], [7.936905, 1.155672, 8.280219], [1.687316, 2.298873, 8.28722], [9.618418, 3.376335, 8.280722], [8.167298, -0.868435, 6.374211], [7.591198, 3.147771, 6.373598], [9.887545, 1.426502, 6.073215], [3.708592, 2.53096, 6.375857], [3.137871, 6.544199, 6.375104], [2.871208, 0.00091, 16.664086], [8.456134, 5.661235, 16.678778], [5.646104, -0.028184, 16.666156], [5.661901, 2.840598, 16.366647], [5.713059, 5.686727, 16.68878], [4.259372, 1.443926, 18.575143], [7.083465, -1.415046, 18.586272], [4.225, 7.08743, 18.563933], [7.05507, 4.235376, 18.614734], [4.25512, -1.391874, 18.679528], [5.64464, 2.839244, 0.017256], [5.631195, 5.663947, 0.016629], [2.82689, 0.033934, 0.014061], [8.480271, 5.647225, 0.037739], [5.670898, 0.018261, 0.025009], [7.035293, 4.237376, 2.039752], [4.236221, -1.394798, 1.954644], [4.262842, 1.440364, 2.033254], [7.077849, -1.421495, 2.040254], [4.226448, 7.098306, 2.031283], [8.429643, 5.663105, 3.946875], [5.649328, -0.029111, 3.946263], [0.005007, 0.015075, 4.247259], [5.649595, 5.706958, 3.94537], [2.870026, 0.015261, 3.944616], [5.955523, 0.90007, 14.235498], [5.403757, 4.758824, 14.212874], [1.936951, 0.31233, 14.237567], [4.24689, -1.404434, 14.535006], [9.336061, 5.367925, 14.222875], [5.105829, 6.79382, 12.337721], [7.348178, 5.114698, 12.28692], [3.962871, 0.554421, 12.32651], [6.188428, -1.116701, 12.315382], [-0.005849, 0.028449, 12.222126], [4.233894, -1.392995, 10.303218], [9.308346, 5.371199, 10.282735], [5.947491, 0.848036, 10.295464], [5.351934, 4.826168, 10.303845], [1.99222, 0.312158, 10.306413], [6.189051, -1.12523, 8.280219], [5.647583, 2.839291, 8.36583], [5.111196, 6.803391, 8.28919], [7.331156, 5.124963, 8.280722], [3.967784, 0.555189, 8.28722], [5.340848, 4.780718, 6.375104], [1.946507, 0.323101, 6.375857], [4.23841, -1.39606, 6.073215], [9.358376, 5.353527, 6.373598], [5.958658, 0.898877, 6.374211], [4.239359, 5.662459, 15.450827]]}, "relaxed_by_dft_angstrom": {"symbols": ["Al", "Al", "Al", "Al", "Al", "Al", "Al", "Al", "Al", "Al", "Al", "Al", "Al", "Al", "Al", "Al", "Al", "Al", "Al", "Al", "Al", "Al", "Al", "Al", "Al", "Al", "Al", "Al", "Al", "Al", "Al", "Al", "Al", "Al", "Al", "Al", "Al", "Al", "Al", "Al", "Al", "Al", "Al", "Al", "Al", "Al", "Al", "Al", "Al", "Al", "Al", "Al", "Al", "Al", "Al", "Al", "Al", "Al", "Al", "Al", "Al", "Al", "Al", "Al", "Al", "Al", "Al", "Al", "Al", "Al", "Al", "Al", "Al", "Al", "Al", "Al", "Al", "Al", "Al", "Al", "Al", "Al", "Al", "Al", "Al", "Al", "Al", "Al", "Al", "Al", "Al", "Al", "Al", "Al", "Al", "Al", "Al", "Al", "Al", "Al", "H"], "cell": [[8.470856, -2.823619, 0.0], [2.823619, 8.470856, 0.0], [0.0, 0.0, 20.58118]], "positions": [[8.493441, 2.840064, 16.678778], [2.783891, 2.85315, 16.664086], [2.76566, 5.63819, 16.68878], [8.464055, -2.810156, 16.366647], [8.479851, 0.058626, 16.666156], [9.894504, 4.265922, 18.614734], [4.253719, 4.237487, 18.563933], [7.042491, 1.445488, 18.586272], [1.395727, 1.410136, 18.575143], [9.870836, 1.422316, 18.679528], [8.481315, -2.808802, 0.017256], [8.455057, 0.012181, 0.025009], [8.469304, 2.854073, 0.037739], [2.828209, 2.820127, 0.014061], [2.847524, 5.660971, 0.016629], [1.392258, 1.413698, 2.033254], [9.889735, 1.42524, 1.954644], [9.914281, 4.263922, 2.039752], [4.25227, 4.226611, 2.031283], [7.048107, 1.451938, 2.040254], [2.785074, 2.8388, 3.944616], [2.829124, 5.617959, 3.94537], [5.650093, 2.838987, 4.247259], [8.476627, 0.059553, 3.946263], [8.519932, 2.838193, 3.946875], [3.074961, 6.566093, 14.212874], [8.170433, -0.869627, 14.235498], [7.613513, 3.133373, 14.222875], [9.879066, 1.434876, 14.535006], [3.718149, 2.541731, 14.237567], [7.937528, 1.147143, 12.315382], [1.692229, 2.29964, 12.32651], [9.601397, 3.3866, 12.28692], [3.372889, 4.531097, 12.337721], [5.660948, 2.825612, 12.222126], [9.892062, 1.423437, 10.303218], [3.66288, 2.541903, 10.306413], [3.126784, 6.49875, 10.303845], [8.178465, -0.817595, 10.295464], [7.641228, 3.130098, 10.282735], [3.367522, 4.521527, 8.28919], [8.478372, -2.808848, 8.36583], [7.936904, 1.155672, 8.280219], [1.687316, 2.298872, 8.28722], [9.618418, 3.376335, 8.280722], [8.167298, -0.868435, 6.374211], [7.591198, 3.147771, 6.373598], [9.887545, 1.426502, 6.073215], [3.708592, 2.53096, 6.375857], [3.137871, 6.544199, 6.375104], [2.871208, 0.000911, 16.664086], [8.456134, 5.661234, 16.678778], [5.646105, -0.028184, 16.666156], [5.661901, 2.840598, 16.366647], [5.713058, 5.686727, 16.68878], [4.259373, 1.443926, 18.575143], [7.083464, -1.415046, 18.586272], [4.225, 7.08743, 18.563933], [7.05507, 4.235376, 18.614734], [4.25512, -1.391874, 18.679528], [5.64464, 2.839244, 0.017256], [5.631194, 5.663946, 0.016629], [2.82689, 0.033934, 0.014061], [8.480271, 5.647225, 0.037739], [5.670898, 0.018261, 0.025009], [7.035294, 4.237377, 2.039752], [4.236221, -1.394798, 1.954644], [4.262842, 1.440364, 2.033254], [7.077849, -1.421495, 2.040254], [4.226449, 7.098307, 2.031283], [8.429643, 5.663105, 3.946875], [5.649328, -0.029111, 3.946263], [0.005007, 0.015075, 4.247259], [5.649594, 5.706958, 3.94537], [2.870026, 0.015262, 3.944616], [5.955522, 0.900069, 14.235498], [5.403757, 4.758824, 14.212874], [1.936951, 0.31233, 14.237567], [4.24689, -1.404434, 14.535006], [9.336061, 5.367925, 14.222875], [5.105829, 6.79382, 12.337721], [7.348178, 5.114698, 12.28692], [3.962871, 0.554421, 12.32651], [6.188428, -1.116701, 12.315382], [-0.005849, 0.028449, 12.222126], [4.233894, -1.392995, 10.303218], [9.308346, 5.3712, 10.282735], [5.94749, 0.848037, 10.295464], [5.351935, 4.826167, 10.303845], [1.99222, 0.312158, 10.306413], [6.189051, -1.12523, 8.280219], [5.647584, 2.839291, 8.36583], [5.111197, 6.80339, 8.28919], [7.331156, 5.124963, 8.280722], [3.967784, 0.555189, 8.28722], [5.340848, 4.780718, 6.375104], [1.946507, 0.323101, 6.375857], [4.23841, -1.39606, 6.073215], [9.358376, 5.353527, 6.373598], [5.958658, 0.898877, 6.374211], [4.239359, 5.662459, 15.450827]]}}, {"cell": "Σ5(100) twist boundary with one H", "site": "interstitial, with like sites only 2.71 Å apart, 4 neighbours at 1.86–1.91 Å and the next at 3.20", "energy_from_the_grain_eV": -0.137, "k_mesh": [6, 6, 3], "energy_eV": -54051.42984894641, "stress_GPa": [[-0.3183, 0.0165, 0.1187], [0.0165, -0.2136, -0.0062], [0.1187, -0.0062, -0.1647]], "total_site_moment_bohr_magnetons": 0.0, "start_made_by": "relaxation in the learned potential PET-OMat", "start_angstrom": {"symbols": ["Al", "Al", "Al", "Al", "Al", "Al", "Al", "Al", "Al", "Al", "Al", "Al", "Al", "Al", "Al", "Al", "Al", "Al", "Al", "Al", "Al", "Al", "Al", "Al", "Al", "Al", "Al", "Al", "Al", "Al", "Al", "Al", "Al", "Al", "Al", "Al", "Al", "Al", "Al", "Al", "Al", "Al", "Al", "Al", "Al", "Al", "Al", "Al", "Al", "Al", "Al", "Al", "Al", "Al", "Al", "Al", "Al", "Al", "Al", "Al", "Al", "Al", "Al", "Al", "Al", "Al", "Al", "Al", "Al", "Al", "Al", "Al", "Al", "Al", "Al", "Al", "Al", "Al", "Al", "Al", "Al", "Al", "Al", "Al", "Al", "Al", "Al", "Al", "Al", "Al", "Al", "Al", "Al", "Al", "Al", "Al", "Al", "Al", "Al", "Al", "H"], "cell": [[8.470856, -2.823619, 0.0], [2.823619, 8.470856, 0.0], [0.0, 0.0, 20.58118]], "positions": [[8.548482, 2.846408, 16.655166], [2.812104, 2.848728, 16.675252], [2.865137, 5.616997, 16.654896], [8.484849, -2.814091, 16.358072], [8.515437, 0.06209, 16.66705], [9.948591, 4.261089, 18.570022], [4.288608, 4.227549, 18.581242], [7.089391, 1.458518, 18.568613], [1.433977, 1.413503, 18.570613], [9.926691, 1.438679, 18.661542], [8.521791, -2.820269, 0.005999], [8.517377, -0.00191, -0.016825], [8.518444, 2.858047, 0.019259], [2.871747, 2.828099, 0.022149], [2.88763, 5.659174, 0.018329], [1.435077, 1.41285, 2.025834], [9.923001, 1.444111, 1.965629], [9.963935, 4.249151, 2.039176], [4.319489, 4.216002, 2.031031], [7.115336, 1.380139, 1.963282], [2.775439, 2.838523, 3.946195], [2.958829, 5.599774, 3.96862], [5.533539, 2.820212, 4.326943], [8.504919, 0.075583, 3.946737], [8.701677, 2.884523, 4.047869], [3.09832, 6.550131, 14.222191], [8.12907, -0.86084, 14.245127], [7.564736, 3.146403, 14.238116], [9.876191, 1.42132, 14.531187], [3.682015, 2.52701, 14.232787], [7.898084, 1.157556, 12.323948], [1.647239, 2.298904, 12.328745], [9.576444, 3.377922, 12.31885], [3.330837, 4.521479, 12.324283], [5.612658, 2.845342, 12.240906], [9.842628, 1.422625, 10.311526], [3.615121, 2.538957, 10.312155], [3.080145, 6.501753, 10.310568], [8.129853, -0.819477, 10.310259], [7.591336, 3.135549, 10.307269], [3.316366, 4.523834, 8.30687], [8.424209, -2.803399, 8.376342], [7.8831, 1.148285, 8.291108], [1.627623, 2.28636, 8.299411], [9.555098, 3.373008, 8.303243], [8.106227, -0.873955, 6.362285], [7.530768, 3.137207, 6.382624], [9.865399, 1.387129, 6.127867], [3.643069, 2.525827, 6.409604], [3.058061, 6.550763, 6.401923], [2.900889, 0.024278, 16.647951], [8.456503, 5.667136, 16.669328], [5.68826, -0.028273, 16.652791], [5.662242, 2.833281, 16.364496], [5.687174, 5.703252, 16.667415], [4.302021, 1.444533, 18.57169], [7.120194, -1.419975, 18.560761], [4.258124, 7.104572, 18.562706], [7.074433, 4.235911, 18.577872], [4.271516, -1.386397, 18.641524], [5.695936, 2.837988, 0.023559], [5.665848, 5.685796, -0.014702], [2.872137, 0.047867, 0.001933], [8.529493, 5.660059, -0.02427], [5.715044, 0.009707, -0.022605], [7.116939, 4.308674, 1.952105], [4.290564, -1.355779, 1.925314], [4.313749, 1.4455, 2.045266], [7.128818, -1.44308, 2.011147], [4.282844, 7.092763, 2.025415], [8.482385, 5.684775, 3.928066], [5.69878, -0.02439, 3.945753], [0.018347, -0.002305, 4.237106], [5.742312, 5.685524, 3.92372], [2.898316, 0.009227, 3.956014], [5.922726, 0.903283, 14.222008], [5.305423, 4.784815, 14.244966], [1.91649, 0.321079, 14.233279], [4.227761, -1.402773, 14.529867], [9.329422, 5.353555, 14.228883], [5.075294, 6.803297, 12.324452], [7.295471, 5.121611, 12.326637], [3.930426, 0.553445, 12.319529], [6.154583, -1.125324, 12.322154], [-0.035695, 0.021982, 12.239897], [4.197416, -1.401389, 10.308513], [9.262516, 5.3641, 10.30546], [5.903611, 0.853289, 10.307666], [5.308979, 4.829941, 10.310952], [1.946162, 0.309518, 10.31118], [6.141706, -1.12981, 8.291423], [5.596316, 2.846647, 8.379671], [5.059775, 6.80228, 8.291667], [7.275383, 5.119797, 8.282832], [3.916044, 0.546935, 8.303044], [5.265577, 4.80093, 6.35973], [1.899603, 0.311184, 6.373878], [4.218723, -1.411727, 6.072286], [9.306903, 5.344887, 6.384011], [5.896266, 0.897778, 6.391443], [7.036145, 2.843422, 3.181484]]}, "relaxed_by_dft_angstrom": {"symbols": ["Al", "Al", "Al", "Al", "Al", "Al", "Al", "Al", "Al", "Al", "Al", "Al", "Al", "Al", "Al", "Al", "Al", "Al", "Al", "Al", "Al", "Al", "Al", "Al", "Al", "Al", "Al", "Al", "Al", "Al", "Al", "Al", "Al", "Al", "Al", "Al", "Al", "Al", "Al", "Al", "Al", "Al", "Al", "Al", "Al", "Al", "Al", "Al", "Al", "Al", "Al", "Al", "Al", "Al", "Al", "Al", "Al", "Al", "Al", "Al", "Al", "Al", "Al", "Al", "Al", "Al", "Al", "Al", "Al", "Al", "Al", "Al", "Al", "Al", "Al", "Al", "Al", "Al", "Al", "Al", "Al", "Al", "Al", "Al", "Al", "Al", "Al", "Al", "Al", "Al", "Al", "Al", "Al", "Al", "Al", "Al", "Al", "Al", "Al", "Al", "H"], "cell": [[8.470856, -2.823619, 0.0], [2.823619, 8.470856, 0.0], [0.0, 0.0, 20.58118]], "positions": [[8.551919, 2.843625, 16.654667], [2.813364, 2.846548, 16.668713], [2.864753, 5.615726, 16.656748], [8.495263, -2.813155, 16.362056], [8.510421, 0.0577, 16.664283], [9.94979, 4.26328, 18.572902], [4.293665, 4.228396, 18.575197], [7.090496, 1.454018, 18.569303], [1.432251, 1.414115, 18.569031], [9.926824, 1.430838, 18.657839], [8.521286, -2.810314, 0.004484], [8.510607, 0.008986, 1.1e-05], [8.520347, 2.860774, 0.015662], [2.876226, 2.822934, 0.016368], [2.891688, 5.663111, 0.014699], [1.43103, 1.410233, 2.02916], [9.930746, 1.434437, 1.956394], [9.965858, 4.253318, 2.031897], [4.308319, 4.220853, 2.031988], [7.111018, 1.400103, 1.977689], [2.769694, 2.837036, 3.951586], [2.942714, 5.606463, 3.961486], [5.512194, 2.834099, 4.360105], [8.499238, 0.065296, 3.937028], [8.686213, 2.863543, 4.017573], [3.099485, 6.54872, 14.224343], [8.125932, -0.866473, 14.243104], [7.563335, 3.145086, 14.237597], [9.869432, 1.422494, 14.533549], [3.682586, 2.52678, 14.228134], [7.897613, 1.15477, 12.325244], [1.64553, 2.297562, 12.328351], [9.575818, 3.374466, 12.320513], [3.32729, 4.520174, 12.320667], [5.613185, 2.841018, 12.238747], [9.839695, 1.423398, 10.307532], [3.618364, 2.536219, 10.307759], [3.081101, 6.499265, 10.306733], [8.128819, -0.820322, 10.310533], [7.595055, 3.13601, 10.307734], [3.318541, 4.524255, 8.302079], [8.429457, -2.805202, 8.374022], [7.888056, 1.153234, 8.286513], [1.630313, 2.290522, 8.299514], [9.565016, 3.374762, 8.293824], [8.114865, -0.86948, 6.363981], [7.543707, 3.141633, 6.373754], [9.860843, 1.406968, 6.103534], [3.644712, 2.529073, 6.412391], [3.077585, 6.551086, 6.396523], [2.905062, 0.024529, 16.652485], [8.459973, 5.667381, 16.670633], [5.690061, -0.02755, 16.656196], [5.670289, 2.840027, 16.363158], [5.688876, 5.70824, 16.664139], [4.304611, 1.443368, 18.572619], [7.120804, -1.419047, 18.56794], [4.262181, 7.101643, 18.56489], [7.076024, 4.236272, 18.572876], [4.274981, -1.389176, 18.651238], [5.700146, 2.839959, 0.017838], [5.671129, 5.675262, -0.002298], [2.868223, 0.045038, 0.004053], [8.523469, 5.653246, -0.00562], [5.714392, 0.015212, -0.005099], [7.103533, 4.294157, 1.967495], [4.283025, -1.369199, 1.928755], [4.30968, 1.448638, 2.039771], [7.119846, -1.436544, 2.010827], [4.279178, 7.103168, 2.030373], [8.476317, 5.669149, 3.918434], [5.690931, -0.022631, 3.936769], [0.025019, 0.012253, 4.245452], [5.719531, 5.689667, 3.928717], [2.908025, 0.013974, 3.953492], [5.922773, 0.901107, 14.222639], [5.302763, 4.782118, 14.242879], [1.91786, 0.322481, 14.234588], [4.222236, -1.400813, 14.538255], [9.327421, 5.348595, 14.229773], [5.074674, 6.802314, 12.326595], [7.292707, 5.119907, 12.327884], [3.929138, 0.550583, 12.320556], [6.148949, -1.128138, 12.325643], [-0.03637, 0.017934, 12.239528], [4.196394, -1.402277, 10.309247], [9.264455, 5.361353, 10.306596], [5.905724, 0.850165, 10.30638], [5.309374, 4.82819, 10.306914], [1.947652, 0.309722, 10.30961], [6.147037, -1.131646, 8.289989], [5.605084, 2.844041, 8.37603], [5.068727, 6.805347, 8.289697], [7.286702, 5.11997, 8.28154], [3.92404, 0.546376, 8.296039], [5.279558, 4.797263, 6.370364], [1.907754, 0.317946, 6.37187], [4.214877, -1.406873, 6.064771], [9.314822, 5.348281, 6.375607], [5.904797, 0.893691, 6.386503], [7.005267, 2.843918, 3.210976]]}}, {"cell": "Σ5(100) twist boundary with one H", "site": "interstitial, with like sites only 2.04 Å apart, 4 neighbours at 1.84–1.87 Å and the next at 3.22", "energy_from_the_grain_eV": -0.062, "k_mesh": [6, 6, 3], "energy_eV": -54051.35410732161, "stress_GPa": [[-0.2551, -0.0151, -0.0], [-0.0151, -0.311, -0.0], [-0.0, -0.0, -0.1962]], "total_site_moment_bohr_magnetons": 0.0, "start_made_by": "relaxation in the learned potential PET-OMat", "start_angstrom": {"symbols": ["Al", "Al", "Al", "Al", "Al", "Al", "Al", "Al", "Al", "Al", "Al", "Al", "Al", "Al", "Al", "Al", "Al", "Al", "Al", "Al", "Al", "Al", "Al", "Al", "Al", "Al", "Al", "Al", "Al", "Al", "Al", "Al", "Al", "Al", "Al", "Al", "Al", "Al", "Al", "Al", "Al", "Al", "Al", "Al", "Al", "Al", "Al", "Al", "Al", "Al", "Al", "Al", "Al", "Al", "Al", "Al", "Al", "Al", "Al", "Al", "Al", "Al", "Al", "Al", "Al", "Al", "Al", "Al", "Al", "Al", "Al", "Al", "Al", "Al", "Al", "Al", "Al", "Al", "Al", "Al", "Al", "Al", "Al", "Al", "Al", "Al", "Al", "Al", "Al", "Al", "Al", "Al", "Al", "Al", "Al", "Al", "Al", "Al", "Al", "Al", "H"], "cell": [[8.470856, -2.823619, 0.0], [2.823619, 8.470856, 0.0], [0.0, 0.0, 20.58118]], "positions": [[8.52103, 2.83912, 16.678729], [2.782488, 2.83917, 16.666399], [2.827515, 5.618428, 16.66844], [8.481383, -2.803939, 16.373688], [8.475973, 0.062179, 16.674791], [9.914594, 4.264014, 18.580941], [4.251454, 4.226097, 18.577769], [7.04823, 1.452282, 18.581123], [1.392607, 1.41322, 18.579174], [9.888112, 1.426326, 18.664364], [8.474307, -2.810388, 0.013371], [8.4547, 0.015169, 0.012353], [8.47443, 2.859397, 0.012043], [2.827581, 2.819573, 0.012677], [2.847181, 5.662282, 0.013007], [1.385931, 1.412308, 2.022017], [9.883828, 1.430188, 1.941073], [9.909976, 4.262725, 2.03197], [4.254382, 4.2296, 2.02687], [7.053155, 1.452664, 2.028148], [2.779815, 2.839758, 3.917453], [2.826744, 5.617265, 3.942813], [5.658089, 2.839867, 4.234678], [8.472693, 0.056764, 3.938742], [8.517397, 2.839562, 3.945873], [3.138605, 6.547518, 14.241373], [8.173776, -0.856357, 14.246033], [7.58481, 3.139671, 14.260203], [9.887977, 1.431107, 14.537001], [3.703706, 2.531902, 14.23277], [7.940773, 1.147968, 12.330987], [1.693059, 2.298022, 12.312323], [9.598969, 3.378182, 12.363924], [3.374188, 4.525575, 12.314105], [5.662348, 2.80571, 12.268553], [9.906021, 1.419348, 10.298366], [3.671757, 2.553811, 10.295553], [3.0436, 6.544203, 10.391761], [8.174238, -0.822147, 10.302849], [7.668496, 3.111982, 10.326433], [3.287638, 4.451092, 8.189747], [8.475167, -2.832164, 8.378938], [7.942783, 1.154462, 8.288758], [1.666026, 2.255577, 8.276573], [9.623076, 3.386297, 8.307266], [8.151609, -0.876893, 6.371549], [7.598641, 3.149488, 6.383746], [9.869476, 1.408241, 6.046497], [3.717014, 2.505731, 6.326993], [3.135289, 6.547317, 6.37328], [2.872611, 0.01489, 16.666399], [8.428545, 5.66218, 16.678729], [5.649982, -0.031737, 16.674791], [5.644573, 2.834381, 16.373688], [5.651204, 5.706488, 16.66844], [4.262493, 1.440842, 18.579174], [7.077726, -1.42184, 18.581123], [4.227264, 7.09882, 18.577769], [7.034979, 4.237283, 18.580941], [4.237844, -1.395883, 18.664364], [5.651648, 2.84083, 0.013371], [5.631539, 5.662636, 0.013007], [2.827518, 0.034487, 0.012677], [8.475144, 5.641902, 0.012043], [5.671256, 0.015272, 0.012353], [7.039597, 4.238572, 2.03197], [4.242127, -1.399746, 1.941073], [4.269168, 1.441754, 2.022017], [7.072802, -1.422222, 2.028148], [4.224337, 7.095317, 2.02687], [8.432179, 5.661737, 3.945873], [5.653262, -0.026322, 3.938742], [-0.002989, 0.014194, 4.234678], [5.651975, 5.707651, 3.942813], [2.875285, 0.014302, 3.917453], [5.952179, 0.886799, 14.246033], [5.340114, 4.777399, 14.241373], [1.951393, 0.322159, 14.23277], [4.237978, -1.400665, 14.537001], [9.364763, 5.361627, 14.260203], [5.104529, 6.799342, 12.314105], [7.350605, 5.123116, 12.363924], [3.96204, 0.55604, 12.312323], [6.185182, -1.117526, 12.330987], [-0.007249, 0.048351, 12.268553], [4.219935, -1.388906, 10.298366], [9.281078, 5.389315, 10.326433], [5.951718, 0.852588, 10.302849], [5.435118, 4.780715, 10.391761], [1.983343, 0.300252, 10.295553], [6.183172, -1.12402, 8.288758], [5.650788, 2.862606, 8.378938], [5.191079, 6.873825, 8.189747], [7.326498, 5.115001, 8.307266], [3.989074, 0.598485, 8.276573], [5.34343, 4.777601, 6.37328], [1.938085, 0.34833, 6.326993], [4.25648, -1.377799, 6.046497], [9.350932, 5.35181, 6.383746], [5.974347, 0.907335, 6.371549], [4.239359, 5.662459, 9.283895]]}, "relaxed_by_dft_angstrom": {"symbols": ["Al", "Al", "Al", "Al", "Al", "Al", "Al", "Al", "Al", "Al", "Al", "Al", "Al", "Al", "Al", "Al", "Al", "Al", "Al", "Al", "Al", "Al", "Al", "Al", "Al", "Al", "Al", "Al", "Al", "Al", "Al", "Al", "Al", "Al", "Al", "Al", "Al", "Al", "Al", "Al", "Al", "Al", "Al", "Al", "Al", "Al", "Al", "Al", "Al", "Al", "Al", "Al", "Al", "Al", "Al", "Al", "Al", "Al", "Al", "Al", "Al", "Al", "Al", "Al", "Al", "Al", "Al", "Al", "Al", "Al", "Al", "Al", "Al", "Al", "Al", "Al", "Al", "Al", "Al", "Al", "Al", "Al", "Al", "Al", "Al", "Al", "Al", "Al", "Al", "Al", "Al", "Al", "Al", "Al", "Al", "Al", "Al", "Al", "Al", "Al", "H"], "cell": [[8.470856, -2.823619, 0.0], [2.823619, 8.470856, 0.0], [0.0, 0.0, 20.58118]], "positions": [[8.521278, 2.83784, 16.674961], [2.784354, 2.837533, 16.669994], [2.828124, 5.616583, 16.670413], [8.475106, -2.808967, 16.368696], [8.476127, 0.060907, 16.671502], [9.912475, 4.264523, 18.578252], [4.253354, 4.225249, 18.578374], [7.04881, 1.452687, 18.577971], [1.391192, 1.413555, 18.580642], [9.887326, 1.426437, 18.665413], [8.474442, -2.810666, 0.012849], [8.453884, 0.015985, 0.015086], [8.474574, 2.86061, 0.011775], [2.827239, 2.818823, 0.015513], [2.848497, 5.66086, 0.012182], [1.388126, 1.412567, 2.025381], [9.885437, 1.430391, 1.943315], [9.911705, 4.262081, 2.031012], [4.254374, 4.227806, 2.029782], [7.049694, 1.455285, 2.028281], [2.779801, 2.840978, 3.923682], [2.826342, 5.61996, 3.944964], [5.649866, 2.83852, 4.244196], [8.471857, 0.060204, 3.935067], [8.514207, 2.841077, 3.9431], [3.136243, 6.545344, 14.241688], [8.166707, -0.862338, 14.241805], [7.591134, 3.143639, 14.251161], [9.888172, 1.425582, 14.542739], [3.709618, 2.528241, 14.23865], [7.941648, 1.1534, 12.332469], [1.691655, 2.305028, 12.322357], [9.60494, 3.376391, 12.35065], [3.370451, 4.524118, 12.323804], [5.657159, 2.816706, 12.262752], [9.89413, 1.423859, 10.301771], [3.667195, 2.5455, 10.299703], [3.058089, 6.542372, 10.373729], [8.17384, -0.820676, 10.307879], [7.658606, 3.121684, 10.315461], [3.299746, 4.445995, 8.209239], [8.473296, -2.818792, 8.376382], [7.937407, 1.154728, 8.282887], [1.668745, 2.271278, 8.275841], [9.619668, 3.374016, 8.293556], [8.153527, -0.872697, 6.364629], [7.588449, 3.154851, 6.379591], [9.870839, 1.415154, 6.050666], [3.714207, 2.506628, 6.338023], [3.139859, 6.543254, 6.380089], [2.870746, 0.016528, 16.669994], [8.428297, 5.663458, 16.674961], [5.649828, -0.030465, 16.671502], [5.650849, 2.839409, 16.368696], [5.650594, 5.708334, 16.670413], [4.263907, 1.440506, 18.580642], [7.077145, -1.422245, 18.577971], [4.225364, 7.099668, 18.578374], [7.037099, 4.236775, 18.578252], [4.238629, -1.395995, 18.665413], [5.651513, 2.841108, 0.012849], [5.630221, 5.664057, 0.012182], [2.82786, 0.035238, 0.015513], [8.475001, 5.640688, 0.011775], [5.672072, 0.014457, 0.015086], [7.037869, 4.239217, 2.031012], [4.240518, -1.399949, 1.943315], [4.266974, 1.441494, 2.025381], [7.076262, -1.424843, 2.028281], [4.224345, 7.097111, 2.029782], [8.435367, 5.660221, 3.9431], [5.654099, -0.029762, 3.935067], [0.005233, 0.015542, 4.244196], [5.652376, 5.704957, 3.944964], [2.875298, 0.013083, 3.923682], [5.959249, 0.89278, 14.241805], [5.342476, 4.779573, 14.241688], [1.945481, 0.32582, 14.23865], [4.237784, -1.39514, 14.542739], [9.35844, 5.357659, 14.251161], [5.108268, 6.800799, 12.323804], [7.344634, 5.124907, 12.35065], [3.963444, 0.549033, 12.322357], [6.184307, -1.122958, 12.332469], [-0.002059, 0.037355, 12.262752], [4.231826, -1.393417, 10.301771], [9.290968, 5.379614, 10.315461], [5.952115, 0.851118, 10.307879], [5.42063, 4.782545, 10.373729], [1.987904, 0.308561, 10.299703], [6.188548, -1.124286, 8.282887], [5.65266, 2.849234, 8.376382], [5.178972, 6.878922, 8.209239], [7.329906, 5.127282, 8.293556], [3.986355, 0.582784, 8.275841], [5.338859, 4.781663, 6.380089], [1.940892, 0.347434, 6.338023], [4.255116, -1.384712, 6.050666], [9.361126, 5.346447, 6.379591], [5.972428, 0.903139, 6.364629], [4.239359, 5.662459, 9.272219]]}}, {"cell": "Σ5(100) twist boundary with one H", "site": "in place of one Al, 1.3 Å from site 1, with like sites only 2.62 Å apart, 2 neighbours at 1.79–1.80 Å and the next at 2.29", "energy_from_the_grain_eV": -0.009, "k_mesh": [6, 6, 3], "energy_eV": -53510.8853921506, "stress_GPa": [[0.0887, 0.0038, -0.1722], [0.0038, 0.2187, 0.1031], [-0.1722, 0.1031, 0.4825]], "total_site_moment_bohr_magnetons": 0.0, "start_made_by": "relaxation in the learned potential PET-OMat", "start_angstrom": {"symbols": ["Al", "Al", "Al", "Al", "Al", "Al", "Al", "Al", "Al", "Al", "Al", "Al", "Al", "Al", "Al", "Al", "Al", "Al", "Al", "Al", "Al", "Al", "Al", "Al", "Al", "Al", "Al", "Al", "Al", "Al", "Al", "Al", "Al", "Al", "Al", "Al", "Al", "Al", "Al", "Al", "Al", "Al", "Al", "Al", "Al", "Al", "H", "Al", "Al", "Al", "Al", "Al", "Al", "Al", "Al", "Al", "Al", "Al", "Al", "Al", "Al", "Al", "Al", "Al", "Al", "Al", "Al", "Al", "Al", "Al", "Al", "Al", "Al", "Al", "Al", "Al", "Al", "Al", "Al", "Al", "Al", "Al", "Al", "Al", "Al", "Al", "Al", "Al", "Al", "Al", "Al", "Al", "Al", "Al", "Al", "Al", "Al", "Al", "Al", "Al"], "cell": [[8.470856, -2.823619, 0.0], [2.823619, 8.470856, 0.0], [0.0, 0.0, 20.58118]], "positions": [[8.490929, 2.885226, 16.683176], [2.759853, 2.885316, 16.678688], [2.780507, 5.661908, 16.696821], [8.475249, -2.78195, 16.374714], [8.426588, 0.10052, 16.653552], [9.867826, 4.316313, 18.603637], [4.214073, 4.277613, 18.595789], [7.010413, 1.502448, 18.600754], [1.345939, 1.468485, 18.589586], [9.832004, 1.47179, 18.678496], [8.423067, -2.76358, 0.041047], [8.399543, 0.072744, 0.042907], [8.416003, 2.918349, 0.044771], [2.760495, 2.886875, 0.041462], [2.788733, 5.713013, 0.029039], [1.323742, 1.478626, 2.056852], [9.796509, 1.505831, 1.99779], [9.832007, 4.312648, 2.063291], [4.184935, 4.302783, 2.037855], [7.014183, 1.544327, 2.108071], [2.706435, 2.900544, 3.955503], [2.722478, 5.675329, 3.948926], [5.536404, 2.906668, 4.177795], [8.405645, 0.150325, 4.021469], [8.427646, 2.969792, 4.266267], [3.19086, 6.504616, 14.249478], [8.226734, -0.902112, 14.22567], [7.628036, 3.10358, 14.225099], [9.91789, 1.421982, 14.540466], [3.745416, 2.490865, 14.257925], [7.987748, 1.110654, 12.314553], [1.746431, 2.256156, 12.313347], [9.671093, 3.340376, 12.328417], [3.424644, 4.478296, 12.32647], [5.701121, 2.787603, 12.235703], [9.959414, 1.380296, 10.313791], [3.742135, 2.485194, 10.285476], [3.177756, 6.444784, 10.294704], [8.245176, -0.867931, 10.285756], [7.70806, 3.082891, 10.304097], [3.446296, 4.459227, 8.287701], [8.525773, -2.882863, 8.359793], [8.011612, 1.118249, 8.276882], [1.760244, 2.237699, 8.290534], [9.664254, 3.312293, 8.246182], [8.211291, -0.945854, 6.392997], [6.980346, 2.690344, 5.303997], [9.926148, 1.403665, 6.143721], [3.786207, 2.473596, 6.33317], [3.243093, 6.471302, 6.369], [2.845537, 0.06183, 16.681282], [8.411238, 5.710209, 16.679809], [5.603907, 0.017167, 16.700452], [5.651277, 2.864088, 16.374784], [5.609717, 5.746433, 16.655683], [4.221862, 1.496998, 18.606176], [7.036219, -1.368268, 18.60114], [4.187701, 7.147493, 18.592615], [6.997803, 4.290988, 18.591222], [4.192236, -1.350209, 18.681065], [5.609605, 2.901841, 0.044702], [5.586324, 5.711831, 0.038244], [2.77033, 0.092199, 0.030482], [8.420261, 5.703259, 0.040639], [5.620838, 0.079328, 0.050056], [6.99677, 4.286973, 2.11815], [4.166806, -1.352625, 1.969993], [4.190392, 1.502843, 2.022893], [7.025986, -1.349386, 2.058263], [4.170556, 7.150552, 2.049985], [8.393097, 5.749056, 3.964168], [5.568155, 0.042793, 3.945575], [-0.005729, 0.051707, 4.241519], [5.563569, 5.754476, 4.018455], [2.825772, 0.069272, 3.952405], [6.014277, 0.855407, 14.250857], [5.402846, 4.745033, 14.228952], [1.983632, 0.279619, 14.223886], [4.272838, -1.402749, 14.538018], [9.392133, 5.316768, 14.259901], [5.167319, 6.760858, 12.313998], [7.394252, 5.080922, 12.316123], [4.025929, 0.516085, 12.321786], [6.248213, -1.170368, 12.31999], [0.054527, -0.03557, 12.23542], [4.304396, -1.454352, 10.293487], [9.377918, 5.321449, 10.300146], [6.010471, 0.78888, 10.296317], [5.415079, 4.769551, 10.30581], [2.057776, 0.262649, 10.294659], [6.244549, -1.182598, 8.252495], [5.760142, 2.780574, 8.335275], [5.190357, 6.751192, 8.305577], [7.431236, 5.018849, 8.273014], [4.057554, 0.511795, 8.256767], [5.475374, 4.711345, 6.420077], [1.989452, 0.265159, 6.403355], [4.308643, -1.389726, 6.109048], [9.366728, 5.201302, 6.319929], [6.155358, 0.990758, 6.307019]]}, "relaxed_by_dft_angstrom": {"symbols": ["Al", "Al", "Al", "Al", "Al", "Al", "Al", "Al", "Al", "Al", "Al", "Al", "Al", "Al", "Al", "Al", "Al", "Al", "Al", "Al", "Al", "Al", "Al", "Al", "Al", "Al", "Al", "Al", "Al", "Al", "Al", "Al", "Al", "Al", "Al", "Al", "Al", "Al", "Al", "Al", "Al", "Al", "Al", "Al", "Al", "Al", "H", "Al", "Al", "Al", "Al", "Al", "Al", "Al", "Al", "Al", "Al", "Al", "Al", "Al", "Al", "Al", "Al", "Al", "Al", "Al", "Al", "Al", "Al", "Al", "Al", "Al", "Al", "Al", "Al", "Al", "Al", "Al", "Al", "Al", "Al", "Al", "Al", "Al", "Al", "Al", "Al", "Al", "Al", "Al", "Al", "Al", "Al", "Al", "Al", "Al", "Al", "Al", "Al", "Al"], "cell": [[8.470856, -2.823619, 0.0], [2.823619, 8.470856, 0.0], [0.0, 0.0, 20.58118]], "positions": [[8.486764, 2.88177, 16.687877], [2.75453, 2.87828, 16.67505], [2.781322, 5.659681, 16.692568], [8.461587, -2.778197, 16.380219], [8.425989, 0.10117, 16.659118], [9.866014, 4.312815, 18.599542], [4.210439, 4.270974, 18.594134], [7.00694, 1.496956, 18.600177], [1.34549, 1.463479, 18.59009], [9.835419, 1.468102, 18.677195], [8.423075, -2.761234, 0.040033], [8.402768, 0.066476, 0.042195], [8.422418, 2.911027, 0.040069], [2.764772, 2.877359, 0.039001], [2.791878, 5.709236, 0.03323], [1.331145, 1.469204, 2.053734], [9.81059, 1.494223, 1.993703], [9.847427, 4.308992, 2.065126], [4.189104, 4.286545, 2.045764], [7.008809, 1.5231, 2.078158], [2.721794, 2.880219, 3.960593], [2.735703, 5.668904, 3.952364], [5.551086, 2.894359, 4.200125], [8.415697, 0.134954, 4.000124], [8.4346, 2.943998, 4.182234], [3.194681, 6.508516, 14.247121], [8.223124, -0.899689, 14.232149], [7.633747, 3.108504, 14.231098], [9.91942, 1.414838, 14.542668], [3.746375, 2.493836, 14.257312], [7.991936, 1.113965, 12.320502], [1.744101, 2.259764, 12.315615], [9.673448, 3.342366, 12.329549], [3.423619, 4.479793, 12.328812], [5.701812, 2.793942, 12.244886], [9.952775, 1.385174, 10.307891], [3.740188, 2.494922, 10.293581], [3.175313, 6.451017, 10.298413], [8.236366, -0.856379, 10.291209], [7.703871, 3.093095, 10.312528], [3.43791, 4.475688, 8.286909], [8.526369, -2.869889, 8.365916], [7.999203, 1.134978, 8.268308], [1.746428, 2.257631, 8.291259], [9.656468, 3.317708, 8.242816], [8.208337, -0.930011, 6.390717], [7.014272, 2.731117, 5.242324], [9.930814, 1.406647, 6.113771], [3.777881, 2.498569, 6.35464], [3.242716, 6.494449, 6.371673], [2.841522, 0.054353, 16.686224], [8.404137, 5.703209, 16.674926], [5.604234, 0.014537, 16.696087], [5.640477, 2.866486, 16.376621], [5.607757, 5.743138, 16.66291], [4.219093, 1.490641, 18.602964], [7.034866, -1.375932, 18.59506], [4.182917, 7.143497, 18.596867], [6.996527, 4.286241, 18.59403], [4.192677, -1.35549, 18.680323], [5.603961, 2.893346, 0.040974], [5.583133, 5.707474, 0.038544], [2.774182, 0.085023, 0.034989], [8.42571, 5.693759, 0.043056], [5.622389, 0.065106, 0.044306], [6.993915, 4.281111, 2.087239], [4.17931, -1.359853, 1.973092], [4.200926, 1.492954, 2.031204], [7.027845, -1.364243, 2.066785], [4.173805, 7.143994, 2.049269], [8.390957, 5.72486, 3.967654], [5.585692, 0.030165, 3.956758], [-0.005588, 0.059418, 4.252919], [5.573186, 5.748605, 4.005022], [2.832787, 0.057781, 3.949904], [6.014695, 0.862104, 14.251224], [5.401606, 4.747065, 14.235839], [1.98775, 0.285192, 14.227848], [4.27671, -1.407167, 14.541744], [9.396997, 5.318123, 14.259395], [5.167553, 6.763219, 12.316017], [7.391979, 5.086405, 12.327544], [4.024927, 0.516417, 12.324459], [6.246369, -1.167149, 12.325727], [0.054317, -0.027058, 12.236605], [4.303072, -1.452828, 10.293278], [9.372922, 5.321374, 10.303111], [6.010641, 0.800347, 10.303956], [5.414353, 4.779923, 10.307947], [2.053443, 0.272043, 10.302126], [6.243493, -1.177723, 8.266525], [5.757618, 2.796202, 8.339917], [5.190177, 6.760832, 8.298782], [7.420484, 5.0311, 8.258611], [4.044423, 0.521049, 8.275758], [5.45785, 4.725789, 6.417181], [2.001128, 0.291514, 6.40335], [4.299934, -1.399103, 6.097013], [9.382638, 5.234216, 6.342546], [6.10218, 0.94552, 6.356529]]}}], "run_times": ["r²SCAN equation of state in the DFT code (1 atoms): 5 s on 16 vCPUs (AMD EPYC).", "vibrations with the learned potential PET-OMat (108 atoms): 67 s on 16 vCPUs (Intel Xeon).", "search for sites, and vibrations, with the learned potential PET-OMat, 4 runs (88 to 108 atoms): 149 to 294 s each on 16 vCPUs (Intel Xeon).", "r²SCAN relaxation, 18 runs (88 to 109 atoms): 35 to 1,566 s each on 16 vCPUs (AMD EPYC, Intel Xeon).", "r²SCAN relaxation (109 atoms): 503 s on 60 vCPUs (AMD EPYC).", "search for the boundary's structure with the learned potential PET-OMat, 3 runs (88 to 100 atoms): 37 to 52 s each on 16 vCPUs (Intel Xeon)."]}